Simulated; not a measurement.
{"series": "Single H atoms in oxygen vacancies in amorphous indium oxides in which a sixth of the In is replaced", "what_changes": "the cation that replaces it, with the O that keeps every cation fully oxidised, and the cells' size and rate of cooling where the members' names differ in them. Size alone can do as much as a cation, since In-rich cells of 60 metal atoms quenched 2 to 3% denser than those of 72. Films of In, Ga and Zn alone, but for In₂O₃ in its smaller cells, were quenched by another version of the learned potential", "about": "These values are gathered from the members' own records, and the series may have further members that aren't given here. A pair of members is compared in the methods that have both. The methods disagree on it if two put it in opposite orders, each by more than any stated margin, and it's otherwise too close to tell if one is within that margin. Signs are counted likewise. A percentage is null where the mean size is within the margin. Agreement between methods doesn't show that they're right.", "quantities": [{"quantity": "the share of sites that aren't at charge +1 with the Fermi level at the conduction edge, before any hop, in %", "methods_and_checks": [{"for": ["In₂O₃, in cells of 150 atoms, cooled at 30 K/ps", "In:Mg = 5:1, in cells of 145 atoms, cooled at 30 K/ps", "In:Sc = 5:1, in cells of 150 atoms, cooled at 30 K/ps", "In:Y = 5:1, in cells of 150 atoms, cooled at 30 K/ps", "In:La = 5:1, in cells of 150 atoms, cooled at 30 K/ps", "In:Si = 5:1, in cells of 155 atoms, cooled at 30 K/ps", "In:Ge = 5:1, in cells of 155 atoms, cooled at 30 K/ps", "In:Sn = 5:1, in cells of 155 atoms, cooled at 30 K/ps", "In:Hf = 5:1, in cells of 155 atoms, cooled at 30 K/ps", "In:Sb = 5:1, in cells of 160 atoms, cooled at 30 K/ps"], "about": "Plane-wave PAW DFT, in periodic amorphous cells of 52 to 72 metal atoms that a learned potential quenched and r²SCAN relaxed. r²SCAN found the structures, and the hybrids are single points there. DD-PBE0 has 1/ε∞ of exact exchange, and HISS is a double range-separated hybrid. \"HSE06, relaxed\" is no single point, but has each structure converged again in HSE06. At each charge DFT relaxed starting structures about the site, and for a full shell that stayed there a learned potential proposed more. The lowest form at the site was taken, which needn't be the lowest in the cell. Where hops were searched, it then settled, step by step, into any lower minimum that it reaches with its electrons kept, either over less than 0.2 eV or, if that minimum is no hop away, by a way no higher than its lowest hop. Values are for the settled form unless they say otherwise. Only forms with the H on metal were searched, and a hydroxyl beside trapped electrons may lie lower, as one did by 1.1 eV in r²SCAN in a cell of amorphous SnO₂. Further electrons count as the defect's if a metal within 4.2 Å of the H has a good share of them, so their trap may be a new bond beside it. Some starts at −1 moved metals, an O or the H by 1 to 3 Å to make room for one, and how fast such a form arises is unknown. The learned potential followed up only the first round of those starts, and only where that gave a new or lower form. A formation energy has the Fermi level at the conduction edge, counts O from ½O₂ and H from ½H₂ at rest, and has Kumagai and Oba's correction for a charge's images. A level (q/q′) is the Fermi level at which those charges tie. Levels are counted from the same method's conduction edge in the perfect cell, with its atoms at rest, so a negative one is in the gap and a positive one in the band. A site that traps nothing in r²SCAN counts as a donor in the hybrids too, in which no search was made. A random sample of defects was repeated, across some tens of amorphous oxides of In or Sn with various other cations. From each method's conduction edge, 136 levels lay on average 0.53 eV higher in r²SCAN than in the RPA with G₀W₀'s edge, and 0.38 higher in HSE06 (20 and 14% of G₀W₀'s gap). DD-PBE0's and HISS's differed from the RPA's by 2 and 4% of it (root mean squares), though their gaps are 19 and 23% wider. None of those was a one-electron level, or that of a hydroxyl's own search. Shallow forms may ionise in a larger cell. Nothing that this method gives for defects in this film has been checked against measurements. Against six measured amorphous oxides with Sn or Mg, HSE06's gaps were on average 31% too narrow, and HISS's and DD-PBE0's 12 and 15% off (root mean squares). What follows is of the same method in oxides of In, Ga and Zn alone. We found no measured thermodynamic level or formation energy of this defect in an amorphous film, so those and their trends with composition are unchecked. In crystalline ZnO, r²SCAN makes H on an O site a shallow donor, as is observed. Five of hydrogen's harmonic wavenumbers in crystalline ZnO and In₂O₃ were 5.3% from measured ones in r²SCAN (root mean square, with the stretches' anharmonicity taken out), which just misses our bar of 5%. This defect's two were 8% low and 5% high. HSE06's gap of amorphous InGaZnO₄ is 21% under measured ones, and DD-PBE0's and HISS's are 8 to 9% over."}, {"for": ["In:Zn = 5:1, in cells of 174 atoms, cooled at 30 K/ps"], "about": "Plane-wave PAW DFT, in periodic amorphous cells of about 72 metal atoms that a learned potential quenched and r²SCAN relaxed. r²SCAN found the structures, and the hybrids are single points there. DD-PBE0 has 1/ε∞ of exact exchange, and HISS is a double range-separated hybrid. \"HSE06, relaxed\" is no single point, but has each structure converged again in HSE06. At each charge DFT relaxed starting structures about the site, and for a full shell that stayed there a learned potential proposed more. The lowest form at the site was taken, which needn't be the lowest in the cell. Where hops were searched, it then settled, step by step, into any lower minimum that it reaches with its electrons kept, either over less than 0.2 eV or, if that minimum is no hop away, by a way no higher than its lowest hop. Values are for the settled form unless they say otherwise. Only forms with the H on metal were searched, and a hydroxyl beside trapped electrons may lie lower. Further electrons count as the defect's if a metal within 4.2 Å of the H has a good share of them, so their trap may be a new bond beside it. Some starts at −1 moved metals or an O by 1 to 3 Å to make room for one, and how fast such a form arises is unknown. The learned potential followed up only the first round of those starts, and only where that gave a new or lower form. A formation energy has the Fermi level at the conduction edge, counts O from ½O₂ and H from ½H₂ at rest, and has Kumagai and Oba's correction for a charge's images. A level (q/q′) is the Fermi level at which those charges tie. Levels are counted from the same method's conduction edge in the perfect cell, with its atoms at rest, so a negative one is in the gap and a positive one in the band. A site that traps nothing in r²SCAN counts as a donor in the hybrids too, in which no search was made. From each method's conduction edge, 29 levels lay on average 0.57 eV higher in r²SCAN than in the RPA with G₀W₀'s edge, and 0.40 higher in HSE06 (19 and 14% of G₀W₀'s gap). DD-PBE0's and HISS's differed from the RPA's by 2 and 5% of it (root mean squares), though their gaps are 17% wider. In a larger sample r²SCAN's offset from the RPA was about 60% greater in Ga₂O₃ than in In-rich films, and HSE06's 35% (from seven and eight levels), so both probably understate a fall in levels with Ga. Shallow forms may ionise in a larger cell, and are commonest in films with little Ga. We found no measured thermodynamic level or formation energy of this defect in an amorphous film, so those and their trends with composition are unchecked. In crystalline ZnO, r²SCAN makes H on an O site a shallow donor, as is observed. Five of hydrogen's harmonic wavenumbers in crystalline ZnO and In₂O₃ were 5.3% from measured ones in r²SCAN (root mean square, with the stretches' anharmonicity taken out), which just misses our bar of 5%. This defect's two were 8% low and 5% high. HSE06's gap of amorphous InGaZnO₄ is 21% under measured ones, and DD-PBE0's and HISS's are 8 to 9% over."}, {"for": ["In:Ti = 5:1, in cells of 155 atoms, cooled at 30 K/ps"], "about": "Plane-wave PAW DFT, in periodic amorphous cells of 52 to 72 metal atoms that a learned potential quenched and r²SCAN relaxed. r²SCAN found the structures, and the hybrids are single points there. DD-PBE0 has 1/ε∞ of exact exchange, and HISS is a double range-separated hybrid. \"HSE06, relaxed\" is no single point, but has each structure converged again in HSE06. At each charge DFT relaxed starting structures about the site, and for a full shell that stayed there a learned potential proposed more. The lowest form at the site was taken, which needn't be the lowest in the cell. Where hops were searched, it then settled, step by step, into any lower minimum that it reaches with its electrons kept, either over less than 0.2 eV or, if that minimum is no hop away, by a way no higher than its lowest hop. Values are for the settled form unless they say otherwise. No search was made for single electrons on one or two Ti ions, which r²SCAN may not hold. Only forms with the H on metal were searched, and a hydroxyl beside trapped electrons may lie lower, as one did by 1.1 eV in r²SCAN in a cell of amorphous SnO₂. Further electrons count as the defect's if a metal within 4.2 Å of the H has a good share of them, so their trap may be a new bond beside it. Some starts at −1 moved metals, an O or the H by 1 to 3 Å to make room for one, and how fast such a form arises is unknown. The learned potential followed up only the first round of those starts, and only where that gave a new or lower form. A formation energy has the Fermi level at the conduction edge, counts O from ½O₂ and H from ½H₂ at rest, and has Kumagai and Oba's correction for a charge's images. A level (q/q′) is the Fermi level at which those charges tie. Levels are counted from the same method's conduction edge in the perfect cell, with its atoms at rest, so a negative one is in the gap and a positive one in the band. A site that traps nothing in r²SCAN counts as a donor in the hybrids too, in which no search was made. A random sample of defects was repeated, across some tens of amorphous oxides of In or Sn with various other cations. From each method's conduction edge, 136 levels lay on average 0.53 eV higher in r²SCAN than in the RPA with G₀W₀'s edge, and 0.38 higher in HSE06 (20 and 14% of G₀W₀'s gap). DD-PBE0's and HISS's differed from the RPA's by 2 and 4% of it (root mean squares), though their gaps are 19 and 23% wider. None of those was a one-electron level, or that of a hydroxyl's own search. Shallow forms may ionise in a larger cell. Nothing that this method gives for defects in this film has been checked against measurements. Against six measured amorphous oxides with Sn or Mg, HSE06's gaps were on average 31% too narrow, and HISS's and DD-PBE0's 12 and 15% off (root mean squares). What follows is of the same method in oxides of In, Ga and Zn alone. We found no measured thermodynamic level or formation energy of this defect in an amorphous film, so those and their trends with composition are unchecked. In crystalline ZnO, r²SCAN makes H on an O site a shallow donor, as is observed. Five of hydrogen's harmonic wavenumbers in crystalline ZnO and In₂O₃ were 5.3% from measured ones in r²SCAN (root mean square, with the stretches' anharmonicity taken out), which just misses our bar of 5%. This defect's two were 8% low and 5% high. HSE06's gap of amorphous InGaZnO₄ is 21% under measured ones, and DD-PBE0's and HISS's are 8 to 9% over."}, {"for": ["In:Nb = 5:1, in cells of 160 atoms, cooled at 30 K/ps"], "about": "Plane-wave PAW DFT, in periodic amorphous cells of 52 to 72 metal atoms that a learned potential quenched and r²SCAN relaxed. r²SCAN found the structures, and the hybrids are single points there. DD-PBE0 has 1/ε∞ of exact exchange, and HISS is a double range-separated hybrid. \"HSE06, relaxed\" is no single point, but has each structure converged again in HSE06. At each charge DFT relaxed starting structures about the site, and for a full shell that stayed there a learned potential proposed more. The lowest form at the site was taken, which needn't be the lowest in the cell. Where hops were searched, it then settled, step by step, into any lower minimum that it reaches with its electrons kept, either over less than 0.2 eV or, if that minimum is no hop away, by a way no higher than its lowest hop. Values are for the settled form unless they say otherwise. No search was made for single electrons on one or two Nb ions, which r²SCAN may not hold. Only forms with the H on metal were searched, and a hydroxyl beside trapped electrons may lie lower, as one did by 1.1 eV in r²SCAN in a cell of amorphous SnO₂. Further electrons count as the defect's if a metal within 4.2 Å of the H has a good share of them, so their trap may be a new bond beside it. Some starts at −1 moved metals, an O or the H by 1 to 3 Å to make room for one, and how fast such a form arises is unknown. The learned potential followed up only the first round of those starts, and only where that gave a new or lower form. A formation energy has the Fermi level at the conduction edge, counts O from ½O₂ and H from ½H₂ at rest, and has Kumagai and Oba's correction for a charge's images. A level (q/q′) is the Fermi level at which those charges tie. Levels are counted from the same method's conduction edge in the perfect cell, with its atoms at rest, so a negative one is in the gap and a positive one in the band. A site that traps nothing in r²SCAN counts as a donor in the hybrids too, in which no search was made. A random sample of defects was repeated, across some tens of amorphous oxides of In or Sn with various other cations. From each method's conduction edge, 136 levels lay on average 0.53 eV higher in r²SCAN than in the RPA with G₀W₀'s edge, and 0.38 higher in HSE06 (20 and 14% of G₀W₀'s gap). DD-PBE0's and HISS's differed from the RPA's by 2 and 4% of it (root mean squares), though their gaps are 19 and 23% wider. None of those was a one-electron level, or that of a hydroxyl's own search. Shallow forms may ionise in a larger cell. Nothing that this method gives for defects in this film has been checked against measurements. Against six measured amorphous oxides with Sn or Mg, HSE06's gaps were on average 31% too narrow, and HISS's and DD-PBE0's 12 and 15% off (root mean squares). What follows is of the same method in oxides of In, Ga and Zn alone. We found no measured thermodynamic level or formation energy of this defect in an amorphous film, so those and their trends with composition are unchecked. In crystalline ZnO, r²SCAN makes H on an O site a shallow donor, as is observed. Five of hydrogen's harmonic wavenumbers in crystalline ZnO and In₂O₃ were 5.3% from measured ones in r²SCAN (root mean square, with the stretches' anharmonicity taken out), which just misses our bar of 5%. This defect's two were 8% low and 5% high. HSE06's gap of amorphous InGaZnO₄ is 21% under measured ones, and DD-PBE0's and HISS's are 8 to 9% over."}, {"for": ["In:Ta = 5:1, in cells of 160 atoms, cooled at 30 K/ps"], "about": "Plane-wave PAW DFT, in periodic amorphous cells of 52 to 72 metal atoms that a learned potential quenched and r²SCAN relaxed. r²SCAN found the structures, and the hybrids are single points there. DD-PBE0 has 1/ε∞ of exact exchange, and HISS is a double range-separated hybrid. \"HSE06, relaxed\" is no single point, but has each structure converged again in HSE06. At each charge DFT relaxed starting structures about the site, and for a full shell that stayed there a learned potential proposed more. The lowest form at the site was taken, which needn't be the lowest in the cell. Where hops were searched, it then settled, step by step, into any lower minimum that it reaches with its electrons kept, either over less than 0.2 eV or, if that minimum is no hop away, by a way no higher than its lowest hop. Values are for the settled form unless they say otherwise. No search was made for single electrons on one or two Ta ions, which r²SCAN may not hold. Only forms with the H on metal were searched, and a hydroxyl beside trapped electrons may lie lower, as one did by 1.1 eV in r²SCAN in a cell of amorphous SnO₂. Further electrons count as the defect's if a metal within 4.2 Å of the H has a good share of them, so their trap may be a new bond beside it. Some starts at −1 moved metals, an O or the H by 1 to 3 Å to make room for one, and how fast such a form arises is unknown. The learned potential followed up only the first round of those starts, and only where that gave a new or lower form. A formation energy has the Fermi level at the conduction edge, counts O from ½O₂ and H from ½H₂ at rest, and has Kumagai and Oba's correction for a charge's images. A level (q/q′) is the Fermi level at which those charges tie. Levels are counted from the same method's conduction edge in the perfect cell, with its atoms at rest, so a negative one is in the gap and a positive one in the band. A site that traps nothing in r²SCAN counts as a donor in the hybrids too, in which no search was made. A random sample of defects was repeated, across some tens of amorphous oxides of In or Sn with various other cations. From each method's conduction edge, 136 levels lay on average 0.53 eV higher in r²SCAN than in the RPA with G₀W₀'s edge, and 0.38 higher in HSE06 (20 and 14% of G₀W₀'s gap). DD-PBE0's and HISS's differed from the RPA's by 2 and 4% of it (root mean squares), though their gaps are 19 and 23% wider. None of those was a one-electron level, or that of a hydroxyl's own search. Shallow forms may ionise in a larger cell. Nothing that this method gives for defects in this film has been checked against measurements. Against six measured amorphous oxides with Sn or Mg, HSE06's gaps were on average 31% too narrow, and HISS's and DD-PBE0's 12 and 15% off (root mean squares). What follows is of the same method in oxides of In, Ga and Zn alone. We found no measured thermodynamic level or formation energy of this defect in an amorphous film, so those and their trends with composition are unchecked. In crystalline ZnO, r²SCAN makes H on an O site a shallow donor, as is observed. Five of hydrogen's harmonic wavenumbers in crystalline ZnO and In₂O₃ were 5.3% from measured ones in r²SCAN (root mean square, with the stretches' anharmonicity taken out), which just misses our bar of 5%. This defect's two were 8% low and 5% high. HSE06's gap of amorphous InGaZnO₄ is 21% under measured ones, and DD-PBE0's and HISS's are 8 to 9% over."}, {"for": ["In:W = 5:1, in cells of 165 atoms, cooled at 30 K/ps"], "about": "Plane-wave PAW DFT, in periodic amorphous cells of 52 to 72 metal atoms that a learned potential quenched and r²SCAN relaxed. r²SCAN found the structures, and the hybrids are single points there. DD-PBE0 has 1/ε∞ of exact exchange, and HISS is a double range-separated hybrid. \"HSE06, relaxed\" is no single point, but has each structure converged again in HSE06. At each charge DFT relaxed starting structures about the site, and for a full shell that stayed there a learned potential proposed more. The lowest form at the site was taken, which needn't be the lowest in the cell. Where hops were searched, it then settled, step by step, into any lower minimum that it reaches with its electrons kept, either over less than 0.2 eV or, if that minimum is no hop away, by a way no higher than its lowest hop. Values are for the settled form unless they say otherwise. No search was made for single electrons on one or two W ions, which r²SCAN may not hold. Only forms with the H on metal were searched, and a hydroxyl beside trapped electrons may lie lower, as one did by 1.1 eV in r²SCAN in a cell of amorphous SnO₂. Further electrons count as the defect's if a metal within 4.2 Å of the H has a good share of them, so their trap may be a new bond beside it. Some starts at −1 moved metals, an O or the H by 1 to 3 Å to make room for one, and how fast such a form arises is unknown. The learned potential followed up only the first round of those starts, and only where that gave a new or lower form. A formation energy has the Fermi level at the conduction edge, counts O from ½O₂ and H from ½H₂ at rest, and has Kumagai and Oba's correction for a charge's images. A level (q/q′) is the Fermi level at which those charges tie. Levels are counted from the same method's conduction edge in the perfect cell, with its atoms at rest, so a negative one is in the gap and a positive one in the band. A site that traps nothing in r²SCAN counts as a donor in the hybrids too, in which no search was made. A random sample of defects was repeated, across some tens of amorphous oxides of In or Sn with various other cations. From each method's conduction edge, 136 levels lay on average 0.53 eV higher in r²SCAN than in the RPA with G₀W₀'s edge, and 0.38 higher in HSE06 (20 and 14% of G₀W₀'s gap). DD-PBE0's and HISS's differed from the RPA's by 2 and 4% of it (root mean squares), though their gaps are 19 and 23% wider. None of those was a one-electron level, or that of a hydroxyl's own search. Shallow forms may ionise in a larger cell. Nothing that this method gives for defects in this film has been checked against measurements. Against six measured amorphous oxides with Sn or Mg, HSE06's gaps were on average 31% too narrow, and HISS's and DD-PBE0's 12 and 15% off (root mean squares). What follows is of the same method in oxides of In, Ga and Zn alone. We found no measured thermodynamic level or formation energy of this defect in an amorphous film, so those and their trends with composition are unchecked. In crystalline ZnO, r²SCAN makes H on an O site a shallow donor, as is observed. Five of hydrogen's harmonic wavenumbers in crystalline ZnO and In₂O₃ were 5.3% from measured ones in r²SCAN (root mean square, with the stretches' anharmonicity taken out), which just misses our bar of 5%. This defect's two were 8% low and 5% high. HSE06's gap of amorphous InGaZnO₄ is 21% under measured ones, and DD-PBE0's and HISS's are 8 to 9% over."}], "members": [{"member": "In₂O₃, in cells of 150 atoms, cooled at 30 K/ps", "note": "Of 12 sites.", "r²SCAN": 0.0, "HSE06": 0.0, "DD-PBE0": 0.0, "HISS": 0.0}, {"member": "In:Mg = 5:1, in cells of 145 atoms, cooled at 30 K/ps", "note": "Of 12 sites.", "r²SCAN": 0.0, "HSE06": 0.0, "DD-PBE0": 0.0, "HISS": 0.0}, {"member": "In:Zn = 5:1, in cells of 174 atoms, cooled at 30 K/ps", "note": "Of 21 sites.", "r²SCAN": 0.0, "HSE06": 0.0, "DD-PBE0": 0.0, "HISS": 0.0}, {"member": "In:Sc = 5:1, in cells of 150 atoms, cooled at 30 K/ps", "note": "Of 6 sites.", "r²SCAN": 0.0, "HSE06": 0.0, "DD-PBE0": 0.0, "HISS": 0.0}, {"member": "In:Y = 5:1, in cells of 150 atoms, cooled at 30 K/ps", "note": "Of 6 sites.", "r²SCAN": 0.0, "HSE06": 0.0, "DD-PBE0": 0.0, "HISS": 0.0}, {"member": "In:La = 5:1, in cells of 150 atoms, cooled at 30 K/ps", "note": "Of 6 sites.", "r²SCAN": 0.0, "HSE06": 0.0, "DD-PBE0": 0.0, "HISS": 0.0}, {"member": "In:Si = 5:1, in cells of 155 atoms, cooled at 30 K/ps", "note": "Of 12 sites.", "r²SCAN": 0.0, "HSE06": 0.0, "DD-PBE0": 0.0, "HISS": 0.0}, {"member": "In:Ge = 5:1, in cells of 155 atoms, cooled at 30 K/ps", "note": "Of 12 sites.", "r²SCAN": 0.0, "HSE06": 0.0, "DD-PBE0": 0.0, "HISS": 0.0}, {"member": "In:Sn = 5:1, in cells of 155 atoms, cooled at 30 K/ps", "note": "Of 12 sites.", "r²SCAN": 0.0, "HSE06": 0.0, "DD-PBE0": 0.0, "HISS": 0.0}, {"member": "In:Ti = 5:1, in cells of 155 atoms, cooled at 30 K/ps", "note": "Of 12 sites.", "r²SCAN": 0.0, "HSE06": 0.0, "DD-PBE0": 0.0, "HISS": 0.0}, {"member": "In:Hf = 5:1, in cells of 155 atoms, cooled at 30 K/ps", "note": "Of 12 sites.", "r²SCAN": 0.0, "HSE06": 0.0, "DD-PBE0": 8.0, "HISS": 17.0}, {"member": "In:Sb = 5:1, in cells of 160 atoms, cooled at 30 K/ps", "note": "Of 6 sites.", "r²SCAN": 0.0, "HSE06": 0.0, "DD-PBE0": 0.0, "HISS": 0.0}, {"member": "In:Nb = 5:1, in cells of 160 atoms, cooled at 30 K/ps", "note": "Of 6 sites.", "r²SCAN": 0.0, "HSE06": 0.0, "DD-PBE0": 0.0, "HISS": 0.0}, {"member": "In:Ta = 5:1, in cells of 160 atoms, cooled at 30 K/ps", "note": "Of 6 sites.", "r²SCAN": 0.0, "HSE06": 0.0, "DD-PBE0": 0.0, "HISS": 0.0}, {"member": "In:W = 5:1, in cells of 165 atoms, cooled at 30 K/ps", "note": "Of 12 sites.", "r²SCAN": 0.0, "HSE06": 0.0, "DD-PBE0": 42.0}]}, {"quantity": "the mean over sites of the formation energy at charge +1, in eV", "methods_and_checks": [{"for": ["In₂O₃, in cells of 150 atoms, cooled at 30 K/ps", "In:Mg = 5:1, in cells of 145 atoms, cooled at 30 K/ps", "In:Sc = 5:1, in cells of 150 atoms, cooled at 30 K/ps", "In:Y = 5:1, in cells of 150 atoms, cooled at 30 K/ps", "In:La = 5:1, in cells of 150 atoms, cooled at 30 K/ps", "In:Si = 5:1, in cells of 155 atoms, cooled at 30 K/ps", "In:Ge = 5:1, in cells of 155 atoms, cooled at 30 K/ps", "In:Sn = 5:1, in cells of 155 atoms, cooled at 30 K/ps", "In:Hf = 5:1, in cells of 155 atoms, cooled at 30 K/ps", "In:Sb = 5:1, in cells of 160 atoms, cooled at 30 K/ps"], "about": "Plane-wave PAW DFT, in periodic amorphous cells of 52 to 72 metal atoms that a learned potential quenched and r²SCAN relaxed. r²SCAN found the structures, and the hybrids are single points there. DD-PBE0 has 1/ε∞ of exact exchange, and HISS is a double range-separated hybrid. \"HSE06, relaxed\" is no single point, but has each structure converged again in HSE06. At each charge DFT relaxed starting structures about the site, and for a full shell that stayed there a learned potential proposed more. The lowest form at the site was taken, which needn't be the lowest in the cell. Where hops were searched, it then settled, step by step, into any lower minimum that it reaches with its electrons kept, either over less than 0.2 eV or, if that minimum is no hop away, by a way no higher than its lowest hop. Values are for the settled form unless they say otherwise. Only forms with the H on metal were searched, and a hydroxyl beside trapped electrons may lie lower, as one did by 1.1 eV in r²SCAN in a cell of amorphous SnO₂. Further electrons count as the defect's if a metal within 4.2 Å of the H has a good share of them, so their trap may be a new bond beside it. Some starts at −1 moved metals, an O or the H by 1 to 3 Å to make room for one, and how fast such a form arises is unknown. The learned potential followed up only the first round of those starts, and only where that gave a new or lower form. A formation energy has the Fermi level at the conduction edge, counts O from ½O₂ and H from ½H₂ at rest, and has Kumagai and Oba's correction for a charge's images. A level (q/q′) is the Fermi level at which those charges tie. Levels are counted from the same method's conduction edge in the perfect cell, with its atoms at rest, so a negative one is in the gap and a positive one in the band. A site that has no such form, as one that traps nothing, has no value. Two sites of a cell that give the same values, as where they lead to one form, count once. The methods share their sites, so they can agree on a difference that is only the sites' scatter, and the margin is only about one standard error of a difference. A random sample of defects was repeated, across some tens of amorphous oxides of In or Sn with various other cations. From each method's conduction edge, 136 levels lay on average 0.53 eV higher in r²SCAN than in the RPA with G₀W₀'s edge, and 0.38 higher in HSE06 (20 and 14% of G₀W₀'s gap). DD-PBE0's and HISS's differed from the RPA's by 2 and 4% of it (root mean squares), though their gaps are 19 and 23% wider. None of those was a one-electron level, or that of a hydroxyl's own search. Shallow forms may ionise in a larger cell. Nothing that this method gives for defects in this film has been checked against measurements. Against six measured amorphous oxides with Sn or Mg, HSE06's gaps were on average 31% too narrow, and HISS's and DD-PBE0's 12 and 15% off (root mean squares). What follows is of the same method in oxides of In, Ga and Zn alone. We found no measured thermodynamic level or formation energy of this defect in an amorphous film, so those and their trends with composition are unchecked. In crystalline ZnO, r²SCAN makes H on an O site a shallow donor, as is observed. Five of hydrogen's harmonic wavenumbers in crystalline ZnO and In₂O₃ were 5.3% from measured ones in r²SCAN (root mean square, with the stretches' anharmonicity taken out), which just misses our bar of 5%. This defect's two were 8% low and 5% high. HSE06's gap of amorphous InGaZnO₄ is 21% under measured ones, and DD-PBE0's and HISS's are 8 to 9% over."}, {"for": ["In:Zn = 5:1, in cells of 174 atoms, cooled at 30 K/ps"], "about": "Plane-wave PAW DFT, in periodic amorphous cells of about 72 metal atoms that a learned potential quenched and r²SCAN relaxed. r²SCAN found the structures, and the hybrids are single points there. DD-PBE0 has 1/ε∞ of exact exchange, and HISS is a double range-separated hybrid. \"HSE06, relaxed\" is no single point, but has each structure converged again in HSE06. At each charge DFT relaxed starting structures about the site, and for a full shell that stayed there a learned potential proposed more. The lowest form at the site was taken, which needn't be the lowest in the cell. Where hops were searched, it then settled, step by step, into any lower minimum that it reaches with its electrons kept, either over less than 0.2 eV or, if that minimum is no hop away, by a way no higher than its lowest hop. Values are for the settled form unless they say otherwise. Only forms with the H on metal were searched, and a hydroxyl beside trapped electrons may lie lower. Further electrons count as the defect's if a metal within 4.2 Å of the H has a good share of them, so their trap may be a new bond beside it. Some starts at −1 moved metals or an O by 1 to 3 Å to make room for one, and how fast such a form arises is unknown. The learned potential followed up only the first round of those starts, and only where that gave a new or lower form. A formation energy has the Fermi level at the conduction edge, counts O from ½O₂ and H from ½H₂ at rest, and has Kumagai and Oba's correction for a charge's images. A level (q/q′) is the Fermi level at which those charges tie. Levels are counted from the same method's conduction edge in the perfect cell, with its atoms at rest, so a negative one is in the gap and a positive one in the band. A site that has no such form, as one that traps nothing, has no value. Two sites of a cell that give the same values, as where they lead to one form, count once. The methods share their sites, so they can agree on a difference that is only the sites' scatter, and the margin is only about one standard error of a difference. From each method's conduction edge, 29 levels lay on average 0.57 eV higher in r²SCAN than in the RPA with G₀W₀'s edge, and 0.40 higher in HSE06 (19 and 14% of G₀W₀'s gap). DD-PBE0's and HISS's differed from the RPA's by 2 and 5% of it (root mean squares), though their gaps are 17% wider. In a larger sample r²SCAN's offset from the RPA was about 60% greater in Ga₂O₃ than in In-rich films, and HSE06's 35% (from seven and eight levels), so both probably understate a fall in levels with Ga. Shallow forms may ionise in a larger cell, and are commonest in films with little Ga. We found no measured thermodynamic level or formation energy of this defect in an amorphous film, so those and their trends with composition are unchecked. In crystalline ZnO, r²SCAN makes H on an O site a shallow donor, as is observed. Five of hydrogen's harmonic wavenumbers in crystalline ZnO and In₂O₃ were 5.3% from measured ones in r²SCAN (root mean square, with the stretches' anharmonicity taken out), which just misses our bar of 5%. This defect's two were 8% low and 5% high. HSE06's gap of amorphous InGaZnO₄ is 21% under measured ones, and DD-PBE0's and HISS's are 8 to 9% over."}, {"for": ["In:Ti = 5:1, in cells of 155 atoms, cooled at 30 K/ps"], "about": "Plane-wave PAW DFT, in periodic amorphous cells of 52 to 72 metal atoms that a learned potential quenched and r²SCAN relaxed. r²SCAN found the structures, and the hybrids are single points there. DD-PBE0 has 1/ε∞ of exact exchange, and HISS is a double range-separated hybrid. \"HSE06, relaxed\" is no single point, but has each structure converged again in HSE06. At each charge DFT relaxed starting structures about the site, and for a full shell that stayed there a learned potential proposed more. The lowest form at the site was taken, which needn't be the lowest in the cell. Where hops were searched, it then settled, step by step, into any lower minimum that it reaches with its electrons kept, either over less than 0.2 eV or, if that minimum is no hop away, by a way no higher than its lowest hop. Values are for the settled form unless they say otherwise. No search was made for single electrons on one or two Ti ions, which r²SCAN may not hold. Only forms with the H on metal were searched, and a hydroxyl beside trapped electrons may lie lower, as one did by 1.1 eV in r²SCAN in a cell of amorphous SnO₂. Further electrons count as the defect's if a metal within 4.2 Å of the H has a good share of them, so their trap may be a new bond beside it. Some starts at −1 moved metals, an O or the H by 1 to 3 Å to make room for one, and how fast such a form arises is unknown. The learned potential followed up only the first round of those starts, and only where that gave a new or lower form. A formation energy has the Fermi level at the conduction edge, counts O from ½O₂ and H from ½H₂ at rest, and has Kumagai and Oba's correction for a charge's images. A level (q/q′) is the Fermi level at which those charges tie. Levels are counted from the same method's conduction edge in the perfect cell, with its atoms at rest, so a negative one is in the gap and a positive one in the band. A site that has no such form, as one that traps nothing, has no value. Two sites of a cell that give the same values, as where they lead to one form, count once. The methods share their sites, so they can agree on a difference that is only the sites' scatter, and the margin is only about one standard error of a difference. A random sample of defects was repeated, across some tens of amorphous oxides of In or Sn with various other cations. From each method's conduction edge, 136 levels lay on average 0.53 eV higher in r²SCAN than in the RPA with G₀W₀'s edge, and 0.38 higher in HSE06 (20 and 14% of G₀W₀'s gap). DD-PBE0's and HISS's differed from the RPA's by 2 and 4% of it (root mean squares), though their gaps are 19 and 23% wider. None of those was a one-electron level, or that of a hydroxyl's own search. Shallow forms may ionise in a larger cell. Nothing that this method gives for defects in this film has been checked against measurements. Against six measured amorphous oxides with Sn or Mg, HSE06's gaps were on average 31% too narrow, and HISS's and DD-PBE0's 12 and 15% off (root mean squares). What follows is of the same method in oxides of In, Ga and Zn alone. We found no measured thermodynamic level or formation energy of this defect in an amorphous film, so those and their trends with composition are unchecked. In crystalline ZnO, r²SCAN makes H on an O site a shallow donor, as is observed. Five of hydrogen's harmonic wavenumbers in crystalline ZnO and In₂O₃ were 5.3% from measured ones in r²SCAN (root mean square, with the stretches' anharmonicity taken out), which just misses our bar of 5%. This defect's two were 8% low and 5% high. HSE06's gap of amorphous InGaZnO₄ is 21% under measured ones, and DD-PBE0's and HISS's are 8 to 9% over."}, {"for": ["In:Nb = 5:1, in cells of 160 atoms, cooled at 30 K/ps"], "about": "Plane-wave PAW DFT, in periodic amorphous cells of 52 to 72 metal atoms that a learned potential quenched and r²SCAN relaxed. r²SCAN found the structures, and the hybrids are single points there. DD-PBE0 has 1/ε∞ of exact exchange, and HISS is a double range-separated hybrid. \"HSE06, relaxed\" is no single point, but has each structure converged again in HSE06. At each charge DFT relaxed starting structures about the site, and for a full shell that stayed there a learned potential proposed more. The lowest form at the site was taken, which needn't be the lowest in the cell. Where hops were searched, it then settled, step by step, into any lower minimum that it reaches with its electrons kept, either over less than 0.2 eV or, if that minimum is no hop away, by a way no higher than its lowest hop. Values are for the settled form unless they say otherwise. No search was made for single electrons on one or two Nb ions, which r²SCAN may not hold. Only forms with the H on metal were searched, and a hydroxyl beside trapped electrons may lie lower, as one did by 1.1 eV in r²SCAN in a cell of amorphous SnO₂. Further electrons count as the defect's if a metal within 4.2 Å of the H has a good share of them, so their trap may be a new bond beside it. Some starts at −1 moved metals, an O or the H by 1 to 3 Å to make room for one, and how fast such a form arises is unknown. The learned potential followed up only the first round of those starts, and only where that gave a new or lower form. A formation energy has the Fermi level at the conduction edge, counts O from ½O₂ and H from ½H₂ at rest, and has Kumagai and Oba's correction for a charge's images. A level (q/q′) is the Fermi level at which those charges tie. Levels are counted from the same method's conduction edge in the perfect cell, with its atoms at rest, so a negative one is in the gap and a positive one in the band. A site that has no such form, as one that traps nothing, has no value. Two sites of a cell that give the same values, as where they lead to one form, count once. The methods share their sites, so they can agree on a difference that is only the sites' scatter, and the margin is only about one standard error of a difference. A random sample of defects was repeated, across some tens of amorphous oxides of In or Sn with various other cations. From each method's conduction edge, 136 levels lay on average 0.53 eV higher in r²SCAN than in the RPA with G₀W₀'s edge, and 0.38 higher in HSE06 (20 and 14% of G₀W₀'s gap). DD-PBE0's and HISS's differed from the RPA's by 2 and 4% of it (root mean squares), though their gaps are 19 and 23% wider. None of those was a one-electron level, or that of a hydroxyl's own search. Shallow forms may ionise in a larger cell. Nothing that this method gives for defects in this film has been checked against measurements. Against six measured amorphous oxides with Sn or Mg, HSE06's gaps were on average 31% too narrow, and HISS's and DD-PBE0's 12 and 15% off (root mean squares). What follows is of the same method in oxides of In, Ga and Zn alone. We found no measured thermodynamic level or formation energy of this defect in an amorphous film, so those and their trends with composition are unchecked. In crystalline ZnO, r²SCAN makes H on an O site a shallow donor, as is observed. Five of hydrogen's harmonic wavenumbers in crystalline ZnO and In₂O₃ were 5.3% from measured ones in r²SCAN (root mean square, with the stretches' anharmonicity taken out), which just misses our bar of 5%. This defect's two were 8% low and 5% high. HSE06's gap of amorphous InGaZnO₄ is 21% under measured ones, and DD-PBE0's and HISS's are 8 to 9% over."}, {"for": ["In:Ta = 5:1, in cells of 160 atoms, cooled at 30 K/ps"], "about": "Plane-wave PAW DFT, in periodic amorphous cells of 52 to 72 metal atoms that a learned potential quenched and r²SCAN relaxed. r²SCAN found the structures, and the hybrids are single points there. DD-PBE0 has 1/ε∞ of exact exchange, and HISS is a double range-separated hybrid. \"HSE06, relaxed\" is no single point, but has each structure converged again in HSE06. At each charge DFT relaxed starting structures about the site, and for a full shell that stayed there a learned potential proposed more. The lowest form at the site was taken, which needn't be the lowest in the cell. Where hops were searched, it then settled, step by step, into any lower minimum that it reaches with its electrons kept, either over less than 0.2 eV or, if that minimum is no hop away, by a way no higher than its lowest hop. Values are for the settled form unless they say otherwise. No search was made for single electrons on one or two Ta ions, which r²SCAN may not hold. Only forms with the H on metal were searched, and a hydroxyl beside trapped electrons may lie lower, as one did by 1.1 eV in r²SCAN in a cell of amorphous SnO₂. Further electrons count as the defect's if a metal within 4.2 Å of the H has a good share of them, so their trap may be a new bond beside it. Some starts at −1 moved metals, an O or the H by 1 to 3 Å to make room for one, and how fast such a form arises is unknown. The learned potential followed up only the first round of those starts, and only where that gave a new or lower form. A formation energy has the Fermi level at the conduction edge, counts O from ½O₂ and H from ½H₂ at rest, and has Kumagai and Oba's correction for a charge's images. A level (q/q′) is the Fermi level at which those charges tie. Levels are counted from the same method's conduction edge in the perfect cell, with its atoms at rest, so a negative one is in the gap and a positive one in the band. A site that has no such form, as one that traps nothing, has no value. Two sites of a cell that give the same values, as where they lead to one form, count once. The methods share their sites, so they can agree on a difference that is only the sites' scatter, and the margin is only about one standard error of a difference. A random sample of defects was repeated, across some tens of amorphous oxides of In or Sn with various other cations. From each method's conduction edge, 136 levels lay on average 0.53 eV higher in r²SCAN than in the RPA with G₀W₀'s edge, and 0.38 higher in HSE06 (20 and 14% of G₀W₀'s gap). DD-PBE0's and HISS's differed from the RPA's by 2 and 4% of it (root mean squares), though their gaps are 19 and 23% wider. None of those was a one-electron level, or that of a hydroxyl's own search. Shallow forms may ionise in a larger cell. Nothing that this method gives for defects in this film has been checked against measurements. Against six measured amorphous oxides with Sn or Mg, HSE06's gaps were on average 31% too narrow, and HISS's and DD-PBE0's 12 and 15% off (root mean squares). What follows is of the same method in oxides of In, Ga and Zn alone. We found no measured thermodynamic level or formation energy of this defect in an amorphous film, so those and their trends with composition are unchecked. In crystalline ZnO, r²SCAN makes H on an O site a shallow donor, as is observed. Five of hydrogen's harmonic wavenumbers in crystalline ZnO and In₂O₃ were 5.3% from measured ones in r²SCAN (root mean square, with the stretches' anharmonicity taken out), which just misses our bar of 5%. This defect's two were 8% low and 5% high. HSE06's gap of amorphous InGaZnO₄ is 21% under measured ones, and DD-PBE0's and HISS's are 8 to 9% over."}, {"for": ["In:W = 5:1, in cells of 165 atoms, cooled at 30 K/ps"], "about": "Plane-wave PAW DFT, in periodic amorphous cells of 52 to 72 metal atoms that a learned potential quenched and r²SCAN relaxed. r²SCAN found the structures, and the hybrids are single points there. DD-PBE0 has 1/ε∞ of exact exchange, and HISS is a double range-separated hybrid. \"HSE06, relaxed\" is no single point, but has each structure converged again in HSE06. At each charge DFT relaxed starting structures about the site, and for a full shell that stayed there a learned potential proposed more. The lowest form at the site was taken, which needn't be the lowest in the cell. Where hops were searched, it then settled, step by step, into any lower minimum that it reaches with its electrons kept, either over less than 0.2 eV or, if that minimum is no hop away, by a way no higher than its lowest hop. Values are for the settled form unless they say otherwise. No search was made for single electrons on one or two W ions, which r²SCAN may not hold. Only forms with the H on metal were searched, and a hydroxyl beside trapped electrons may lie lower, as one did by 1.1 eV in r²SCAN in a cell of amorphous SnO₂. Further electrons count as the defect's if a metal within 4.2 Å of the H has a good share of them, so their trap may be a new bond beside it. Some starts at −1 moved metals, an O or the H by 1 to 3 Å to make room for one, and how fast such a form arises is unknown. The learned potential followed up only the first round of those starts, and only where that gave a new or lower form. A formation energy has the Fermi level at the conduction edge, counts O from ½O₂ and H from ½H₂ at rest, and has Kumagai and Oba's correction for a charge's images. A level (q/q′) is the Fermi level at which those charges tie. Levels are counted from the same method's conduction edge in the perfect cell, with its atoms at rest, so a negative one is in the gap and a positive one in the band. A site that has no such form, as one that traps nothing, has no value. Two sites of a cell that give the same values, as where they lead to one form, count once. The methods share their sites, so they can agree on a difference that is only the sites' scatter, and the margin is only about one standard error of a difference. A random sample of defects was repeated, across some tens of amorphous oxides of In or Sn with various other cations. From each method's conduction edge, 136 levels lay on average 0.53 eV higher in r²SCAN than in the RPA with G₀W₀'s edge, and 0.38 higher in HSE06 (20 and 14% of G₀W₀'s gap). DD-PBE0's and HISS's differed from the RPA's by 2 and 4% of it (root mean squares), though their gaps are 19 and 23% wider. None of those was a one-electron level, or that of a hydroxyl's own search. Shallow forms may ionise in a larger cell. Nothing that this method gives for defects in this film has been checked against measurements. Against six measured amorphous oxides with Sn or Mg, HSE06's gaps were on average 31% too narrow, and HISS's and DD-PBE0's 12 and 15% off (root mean squares). What follows is of the same method in oxides of In, Ga and Zn alone. We found no measured thermodynamic level or formation energy of this defect in an amorphous film, so those and their trends with composition are unchecked. In crystalline ZnO, r²SCAN makes H on an O site a shallow donor, as is observed. Five of hydrogen's harmonic wavenumbers in crystalline ZnO and In₂O₃ were 5.3% from measured ones in r²SCAN (root mean square, with the stretches' anharmonicity taken out), which just misses our bar of 5%. This defect's two were 8% low and 5% high. HSE06's gap of amorphous InGaZnO₄ is 21% under measured ones, and DD-PBE0's and HISS's are 8 to 9% over."}], "members": [{"member": "In₂O₃, in cells of 150 atoms, cooled at 30 K/ps", "note": "Over 12 of 12 sites, with a standard error of about 0.08.", "r²SCAN": 2.37, "HSE06": 2.27, "DD-PBE0": 2.53, "HISS": 2.9, "HSE06, relaxed": 2.3}, {"member": "In:Mg = 5:1, in cells of 145 atoms, cooled at 30 K/ps", "note": "Over 12 of 12 sites, with a standard error of about 0.10.", "r²SCAN": 2.77, "HSE06": 2.69, "DD-PBE0": 3.01, "HISS": 3.29, "HSE06, relaxed": 2.71}, {"member": "In:Zn = 5:1, in cells of 174 atoms, cooled at 30 K/ps", "note": "Over 21 of 21 sites, with a standard error of about 0.07.", "r²SCAN": 2.45, "HSE06": 2.41, "DD-PBE0": 2.7, "HISS": 3.03, "HSE06, relaxed": 2.46}, {"member": "In:Sc = 5:1, in cells of 150 atoms, cooled at 30 K/ps", "note": "Over 6 of 6 sites, with a standard error of about 0.10.", "r²SCAN": 3.18, "HSE06": 3.09, "DD-PBE0": 3.4, "HISS": 3.67, "HSE06, relaxed": 3.12}, {"member": "In:Y = 5:1, in cells of 150 atoms, cooled at 30 K/ps", "note": "Over 6 of 6 sites, with a standard error of about 0.09.", "r²SCAN": 3.26, "HSE06": 3.22, "DD-PBE0": 3.53, "HISS": 3.85, "HSE06, relaxed": 3.24}, {"member": "In:La = 5:1, in cells of 150 atoms, cooled at 30 K/ps", "note": "Over 6 of 6 sites, with a standard error of about 0.11.", "r²SCAN": 3.04, "HSE06": 2.97, "DD-PBE0": 3.27, "HISS": 3.51, "HSE06, relaxed": 2.99}, {"member": "In:Si = 5:1, in cells of 155 atoms, cooled at 30 K/ps", "note": "Over 12 of 12 sites, with a standard error of about 0.12.", "r²SCAN": 2.98, "HSE06": 2.93, "DD-PBE0": 3.34, "HISS": 3.54, "HSE06, relaxed": 2.97}, {"member": "In:Ge = 5:1, in cells of 155 atoms, cooled at 30 K/ps", "note": "Over 12 of 12 sites, with a standard error of about 0.07.", "r²SCAN": 2.73, "HSE06": 2.73, "DD-PBE0": 3.08, "HISS": 3.38, "HSE06, relaxed": 2.76}, {"member": "In:Sn = 5:1, in cells of 155 atoms, cooled at 30 K/ps", "note": "Over 12 of 12 sites, with a standard error of about 0.14.", "r²SCAN": 2.55, "HSE06": 2.44, "DD-PBE0": 2.72, "HISS": 3.06, "HSE06, relaxed": 2.48}, {"member": "In:Ti = 5:1, in cells of 155 atoms, cooled at 30 K/ps", "note": "Over 12 of 12 sites, with a standard error of about 0.09.", "r²SCAN": 3.11, "HSE06": 3.04, "DD-PBE0": 3.32, "HISS": 3.62, "HSE06, relaxed": 3.06}, {"member": "In:Hf = 5:1, in cells of 155 atoms, cooled at 30 K/ps", "note": "Over 10 of 12 sites, with a standard error of about 0.12.", "r²SCAN": 3.06, "HSE06": 3.0, "DD-PBE0": 3.29, "HISS": 3.61, "HSE06, relaxed": 3.03}, {"member": "In:Sb = 5:1, in cells of 160 atoms, cooled at 30 K/ps", "note": "Over 6 of 6 sites, with a standard error of about 0.14.", "r²SCAN": 2.63, "HSE06": 2.62, "DD-PBE0": 2.94, "HISS": 3.31, "HSE06, relaxed": 2.69}, {"member": "In:Nb = 5:1, in cells of 160 atoms, cooled at 30 K/ps", "note": "Over 6 of 6 sites, with a standard error of about 0.09.", "r²SCAN": 2.99, "HSE06": 3.04, "DD-PBE0": 3.33, "HISS": 3.64, "HSE06, relaxed": 3.07}, {"member": "In:Ta = 5:1, in cells of 160 atoms, cooled at 30 K/ps", "note": "Over 6 of 6 sites, with a standard error of about 0.21.", "r²SCAN": 3.28, "HSE06": 3.25, "DD-PBE0": 3.55, "HISS": 3.86, "HSE06, relaxed": 3.28}, {"member": "In:W = 5:1, in cells of 165 atoms, cooled at 30 K/ps", "note": "Over 12 of 12 sites, with a standard error of about 0.12.", "r²SCAN": 3.27, "HSE06": 3.26, "DD-PBE0": 3.63, "HISS": 3.88, "HSE06, relaxed": 3.3}], "agreement": {"margin": 0.3, "all methods": {"on_each_member's_sign": {"agree": 15, "disagree": 0}, "on_each_pair's_order": {"agree": 43, "disagree": 0, "too_close_to_tell": 62}}, "HSE06 against r²SCAN": {"on_each_member's_sign": {"agree": 15, "disagree": 0}, "on_each_pair's_order": {"agree": 48, "disagree": 0, "too_close_to_tell": 57}, "mean_difference": -0.0473, "mean_absolute_difference_as_percent_of_the_mean_size": 1.9, "mean_absolute_difference_in_changes_between_members_as_percent_of_their_mean_size": 13.8}, "DD-PBE0 against r²SCAN": {"on_each_member's_sign": {"agree": 15, "disagree": 0}, "on_each_pair's_order": {"agree": 48, "disagree": 0, "too_close_to_tell": 57}, "mean_difference": 0.265, "mean_absolute_difference_as_percent_of_the_mean_size": 9.1, "mean_absolute_difference_in_changes_between_members_as_percent_of_their_mean_size": 21.6}, "HISS against r²SCAN": {"on_each_member's_sign": {"agree": 15, "disagree": 0}, "on_each_pair's_order": {"agree": 43, "disagree": 0, "too_close_to_tell": 62}, "mean_difference": 0.565, "mean_absolute_difference_as_percent_of_the_mean_size": 19.4, "mean_absolute_difference_in_changes_between_members_as_percent_of_their_mean_size": 20.6}, "HSE06, relaxed against r²SCAN": {"on_each_member's_sign": {"agree": 15, "disagree": 0}, "on_each_pair's_order": {"agree": 45, "disagree": 0, "too_close_to_tell": 60}, "mean_difference": -0.014, "mean_absolute_difference_as_percent_of_the_mean_size": 1.4, "mean_absolute_difference_in_changes_between_members_as_percent_of_their_mean_size": 15.6}}}, {"quantity": "the mean over sites of the energy of filling the same site's vacancy from H₂, from charge 0 to +1, for each H and with electrons at the conduction edge, in eV", "methods_and_checks": [{"for": ["In₂O₃, in cells of 150 atoms, cooled at 30 K/ps", "In:Mg = 5:1, in cells of 145 atoms, cooled at 30 K/ps", "In:Y = 5:1, in cells of 150 atoms, cooled at 30 K/ps", "In:La = 5:1, in cells of 150 atoms, cooled at 30 K/ps", "In:Si = 5:1, in cells of 155 atoms, cooled at 30 K/ps", "In:Ge = 5:1, in cells of 155 atoms, cooled at 30 K/ps", "In:Sn = 5:1, in cells of 155 atoms, cooled at 30 K/ps", "In:Hf = 5:1, in cells of 155 atoms, cooled at 30 K/ps", "In:Sb = 5:1, in cells of 160 atoms, cooled at 30 K/ps"], "about": "Plane-wave PAW DFT, in periodic amorphous cells of 52 to 72 metal atoms that a learned potential quenched and r²SCAN relaxed. r²SCAN found the structures, and the hybrids are single points there. DD-PBE0 has 1/ε∞ of exact exchange, and HISS is a double range-separated hybrid. \"HSE06, relaxed\" is no single point, but has each structure converged again in HSE06. At each charge DFT relaxed starting structures about the site, and for a full shell that stayed there a learned potential proposed more. The lowest form at the site was taken, which needn't be the lowest in the cell. Where hops were searched, it then settled, step by step, into any lower minimum that it reaches with its electrons kept, either over less than 0.2 eV or, if that minimum is no hop away, by a way no higher than its lowest hop. Values are for the settled form unless they say otherwise. Only forms with the H on metal were searched, and a hydroxyl beside trapped electrons may lie lower, as one did by 1.1 eV in r²SCAN in a cell of amorphous SnO₂. Further electrons count as the defect's if a metal within 4.2 Å of the H has a good share of them, so their trap may be a new bond beside it. Some starts at −1 moved metals, an O or the H by 1 to 3 Å to make room for one, and how fast such a form arises is unknown. The learned potential followed up only the first round of those starts, and only where that gave a new or lower form. A formation energy has the Fermi level at the conduction edge, counts O from ½O₂ and H from ½H₂ at rest, and has Kumagai and Oba's correction for a charge's images. A level (q/q′) is the Fermi level at which those charges tie. Levels are counted from the same method's conduction edge in the perfect cell, with its atoms at rest, so a negative one is in the gap and a positive one in the band. A site that has no such form, as one that traps nothing, has no value. Two sites of a cell that give the same values, as where they lead to one form, count once. The methods share their sites, so they can agree on a difference that is only the sites' scatter, and the margin is only about one standard error of a difference. A random sample of defects was repeated, across some tens of amorphous oxides of In or Sn with various other cations. From each method's conduction edge, 136 levels lay on average 0.53 eV higher in r²SCAN than in the RPA with G₀W₀'s edge, and 0.38 higher in HSE06 (20 and 14% of G₀W₀'s gap). DD-PBE0's and HISS's differed from the RPA's by 2 and 4% of it (root mean squares), though their gaps are 19 and 23% wider. None of those was a one-electron level, or that of a hydroxyl's own search. Shallow forms may ionise in a larger cell. Nothing that this method gives for defects in this film has been checked against measurements. Against six measured amorphous oxides with Sn or Mg, HSE06's gaps were on average 31% too narrow, and HISS's and DD-PBE0's 12 and 15% off (root mean squares). What follows is of the same method in oxides of In, Ga and Zn alone. We found no measured thermodynamic level or formation energy of this defect in an amorphous film, so those and their trends with composition are unchecked. In crystalline ZnO, r²SCAN makes H on an O site a shallow donor, as is observed. Five of hydrogen's harmonic wavenumbers in crystalline ZnO and In₂O₃ were 5.3% from measured ones in r²SCAN (root mean square, with the stretches' anharmonicity taken out), which just misses our bar of 5%. This defect's two were 8% low and 5% high. HSE06's gap of amorphous InGaZnO₄ is 21% under measured ones, and DD-PBE0's and HISS's are 8 to 9% over."}, {"for": ["In:Zn = 5:1, in cells of 174 atoms, cooled at 30 K/ps"], "about": "Plane-wave PAW DFT, in periodic amorphous cells of about 72 metal atoms that a learned potential quenched and r²SCAN relaxed. r²SCAN found the structures, and the hybrids are single points there. DD-PBE0 has 1/ε∞ of exact exchange, and HISS is a double range-separated hybrid. \"HSE06, relaxed\" is no single point, but has each structure converged again in HSE06. At each charge DFT relaxed starting structures about the site, and for a full shell that stayed there a learned potential proposed more. The lowest form at the site was taken, which needn't be the lowest in the cell. Where hops were searched, it then settled, step by step, into any lower minimum that it reaches with its electrons kept, either over less than 0.2 eV or, if that minimum is no hop away, by a way no higher than its lowest hop. Values are for the settled form unless they say otherwise. Only forms with the H on metal were searched, and a hydroxyl beside trapped electrons may lie lower. Further electrons count as the defect's if a metal within 4.2 Å of the H has a good share of them, so their trap may be a new bond beside it. Some starts at −1 moved metals or an O by 1 to 3 Å to make room for one, and how fast such a form arises is unknown. The learned potential followed up only the first round of those starts, and only where that gave a new or lower form. A formation energy has the Fermi level at the conduction edge, counts O from ½O₂ and H from ½H₂ at rest, and has Kumagai and Oba's correction for a charge's images. A level (q/q′) is the Fermi level at which those charges tie. Levels are counted from the same method's conduction edge in the perfect cell, with its atoms at rest, so a negative one is in the gap and a positive one in the band. A site that has no such form, as one that traps nothing, has no value. Two sites of a cell that give the same values, as where they lead to one form, count once. The methods share their sites, so they can agree on a difference that is only the sites' scatter, and the margin is only about one standard error of a difference. From each method's conduction edge, 29 levels lay on average 0.57 eV higher in r²SCAN than in the RPA with G₀W₀'s edge, and 0.40 higher in HSE06 (19 and 14% of G₀W₀'s gap). DD-PBE0's and HISS's differed from the RPA's by 2 and 5% of it (root mean squares), though their gaps are 17% wider. In a larger sample r²SCAN's offset from the RPA was about 60% greater in Ga₂O₃ than in In-rich films, and HSE06's 35% (from seven and eight levels), so both probably understate a fall in levels with Ga. Shallow forms may ionise in a larger cell, and are commonest in films with little Ga. We found no measured thermodynamic level or formation energy of this defect in an amorphous film, so those and their trends with composition are unchecked. In crystalline ZnO, r²SCAN makes H on an O site a shallow donor, as is observed. Five of hydrogen's harmonic wavenumbers in crystalline ZnO and In₂O₃ were 5.3% from measured ones in r²SCAN (root mean square, with the stretches' anharmonicity taken out), which just misses our bar of 5%. This defect's two were 8% low and 5% high. HSE06's gap of amorphous InGaZnO₄ is 21% under measured ones, and DD-PBE0's and HISS's are 8 to 9% over."}, {"for": ["In:Ti = 5:1, in cells of 155 atoms, cooled at 30 K/ps"], "about": "Plane-wave PAW DFT, in periodic amorphous cells of 52 to 72 metal atoms that a learned potential quenched and r²SCAN relaxed. r²SCAN found the structures, and the hybrids are single points there. DD-PBE0 has 1/ε∞ of exact exchange, and HISS is a double range-separated hybrid. \"HSE06, relaxed\" is no single point, but has each structure converged again in HSE06. At each charge DFT relaxed starting structures about the site, and for a full shell that stayed there a learned potential proposed more. The lowest form at the site was taken, which needn't be the lowest in the cell. Where hops were searched, it then settled, step by step, into any lower minimum that it reaches with its electrons kept, either over less than 0.2 eV or, if that minimum is no hop away, by a way no higher than its lowest hop. Values are for the settled form unless they say otherwise. No search was made for single electrons on one or two Ti ions, which r²SCAN may not hold. Only forms with the H on metal were searched, and a hydroxyl beside trapped electrons may lie lower, as one did by 1.1 eV in r²SCAN in a cell of amorphous SnO₂. Further electrons count as the defect's if a metal within 4.2 Å of the H has a good share of them, so their trap may be a new bond beside it. Some starts at −1 moved metals, an O or the H by 1 to 3 Å to make room for one, and how fast such a form arises is unknown. The learned potential followed up only the first round of those starts, and only where that gave a new or lower form. A formation energy has the Fermi level at the conduction edge, counts O from ½O₂ and H from ½H₂ at rest, and has Kumagai and Oba's correction for a charge's images. A level (q/q′) is the Fermi level at which those charges tie. Levels are counted from the same method's conduction edge in the perfect cell, with its atoms at rest, so a negative one is in the gap and a positive one in the band. A site that has no such form, as one that traps nothing, has no value. Two sites of a cell that give the same values, as where they lead to one form, count once. The methods share their sites, so they can agree on a difference that is only the sites' scatter, and the margin is only about one standard error of a difference. A random sample of defects was repeated, across some tens of amorphous oxides of In or Sn with various other cations. From each method's conduction edge, 136 levels lay on average 0.53 eV higher in r²SCAN than in the RPA with G₀W₀'s edge, and 0.38 higher in HSE06 (20 and 14% of G₀W₀'s gap). DD-PBE0's and HISS's differed from the RPA's by 2 and 4% of it (root mean squares), though their gaps are 19 and 23% wider. None of those was a one-electron level, or that of a hydroxyl's own search. Shallow forms may ionise in a larger cell. Nothing that this method gives for defects in this film has been checked against measurements. Against six measured amorphous oxides with Sn or Mg, HSE06's gaps were on average 31% too narrow, and HISS's and DD-PBE0's 12 and 15% off (root mean squares). What follows is of the same method in oxides of In, Ga and Zn alone. We found no measured thermodynamic level or formation energy of this defect in an amorphous film, so those and their trends with composition are unchecked. In crystalline ZnO, r²SCAN makes H on an O site a shallow donor, as is observed. Five of hydrogen's harmonic wavenumbers in crystalline ZnO and In₂O₃ were 5.3% from measured ones in r²SCAN (root mean square, with the stretches' anharmonicity taken out), which just misses our bar of 5%. This defect's two were 8% low and 5% high. HSE06's gap of amorphous InGaZnO₄ is 21% under measured ones, and DD-PBE0's and HISS's are 8 to 9% over."}, {"for": ["In:Nb = 5:1, in cells of 160 atoms, cooled at 30 K/ps"], "about": "Plane-wave PAW DFT, in periodic amorphous cells of 52 to 72 metal atoms that a learned potential quenched and r²SCAN relaxed. r²SCAN found the structures, and the hybrids are single points there. DD-PBE0 has 1/ε∞ of exact exchange, and HISS is a double range-separated hybrid. \"HSE06, relaxed\" is no single point, but has each structure converged again in HSE06. At each charge DFT relaxed starting structures about the site, and for a full shell that stayed there a learned potential proposed more. The lowest form at the site was taken, which needn't be the lowest in the cell. Where hops were searched, it then settled, step by step, into any lower minimum that it reaches with its electrons kept, either over less than 0.2 eV or, if that minimum is no hop away, by a way no higher than its lowest hop. Values are for the settled form unless they say otherwise. No search was made for single electrons on one or two Nb ions, which r²SCAN may not hold. Only forms with the H on metal were searched, and a hydroxyl beside trapped electrons may lie lower, as one did by 1.1 eV in r²SCAN in a cell of amorphous SnO₂. Further electrons count as the defect's if a metal within 4.2 Å of the H has a good share of them, so their trap may be a new bond beside it. Some starts at −1 moved metals, an O or the H by 1 to 3 Å to make room for one, and how fast such a form arises is unknown. The learned potential followed up only the first round of those starts, and only where that gave a new or lower form. A formation energy has the Fermi level at the conduction edge, counts O from ½O₂ and H from ½H₂ at rest, and has Kumagai and Oba's correction for a charge's images. A level (q/q′) is the Fermi level at which those charges tie. Levels are counted from the same method's conduction edge in the perfect cell, with its atoms at rest, so a negative one is in the gap and a positive one in the band. A site that has no such form, as one that traps nothing, has no value. Two sites of a cell that give the same values, as where they lead to one form, count once. The methods share their sites, so they can agree on a difference that is only the sites' scatter, and the margin is only about one standard error of a difference. A random sample of defects was repeated, across some tens of amorphous oxides of In or Sn with various other cations. From each method's conduction edge, 136 levels lay on average 0.53 eV higher in r²SCAN than in the RPA with G₀W₀'s edge, and 0.38 higher in HSE06 (20 and 14% of G₀W₀'s gap). DD-PBE0's and HISS's differed from the RPA's by 2 and 4% of it (root mean squares), though their gaps are 19 and 23% wider. None of those was a one-electron level, or that of a hydroxyl's own search. Shallow forms may ionise in a larger cell. Nothing that this method gives for defects in this film has been checked against measurements. Against six measured amorphous oxides with Sn or Mg, HSE06's gaps were on average 31% too narrow, and HISS's and DD-PBE0's 12 and 15% off (root mean squares). What follows is of the same method in oxides of In, Ga and Zn alone. We found no measured thermodynamic level or formation energy of this defect in an amorphous film, so those and their trends with composition are unchecked. In crystalline ZnO, r²SCAN makes H on an O site a shallow donor, as is observed. Five of hydrogen's harmonic wavenumbers in crystalline ZnO and In₂O₃ were 5.3% from measured ones in r²SCAN (root mean square, with the stretches' anharmonicity taken out), which just misses our bar of 5%. This defect's two were 8% low and 5% high. HSE06's gap of amorphous InGaZnO₄ is 21% under measured ones, and DD-PBE0's and HISS's are 8 to 9% over."}, {"for": ["In:W = 5:1, in cells of 165 atoms, cooled at 30 K/ps"], "about": "Plane-wave PAW DFT, in periodic amorphous cells of 52 to 72 metal atoms that a learned potential quenched and r²SCAN relaxed. r²SCAN found the structures, and the hybrids are single points there. DD-PBE0 has 1/ε∞ of exact exchange, and HISS is a double range-separated hybrid. \"HSE06, relaxed\" is no single point, but has each structure converged again in HSE06. At each charge DFT relaxed starting structures about the site, and for a full shell that stayed there a learned potential proposed more. The lowest form at the site was taken, which needn't be the lowest in the cell. Where hops were searched, it then settled, step by step, into any lower minimum that it reaches with its electrons kept, either over less than 0.2 eV or, if that minimum is no hop away, by a way no higher than its lowest hop. Values are for the settled form unless they say otherwise. No search was made for single electrons on one or two W ions, which r²SCAN may not hold. Only forms with the H on metal were searched, and a hydroxyl beside trapped electrons may lie lower, as one did by 1.1 eV in r²SCAN in a cell of amorphous SnO₂. Further electrons count as the defect's if a metal within 4.2 Å of the H has a good share of them, so their trap may be a new bond beside it. Some starts at −1 moved metals, an O or the H by 1 to 3 Å to make room for one, and how fast such a form arises is unknown. The learned potential followed up only the first round of those starts, and only where that gave a new or lower form. A formation energy has the Fermi level at the conduction edge, counts O from ½O₂ and H from ½H₂ at rest, and has Kumagai and Oba's correction for a charge's images. A level (q/q′) is the Fermi level at which those charges tie. Levels are counted from the same method's conduction edge in the perfect cell, with its atoms at rest, so a negative one is in the gap and a positive one in the band. A site that has no such form, as one that traps nothing, has no value. Two sites of a cell that give the same values, as where they lead to one form, count once. The methods share their sites, so they can agree on a difference that is only the sites' scatter, and the margin is only about one standard error of a difference. A random sample of defects was repeated, across some tens of amorphous oxides of In or Sn with various other cations. From each method's conduction edge, 136 levels lay on average 0.53 eV higher in r²SCAN than in the RPA with G₀W₀'s edge, and 0.38 higher in HSE06 (20 and 14% of G₀W₀'s gap). DD-PBE0's and HISS's differed from the RPA's by 2 and 4% of it (root mean squares), though their gaps are 19 and 23% wider. None of those was a one-electron level, or that of a hydroxyl's own search. Shallow forms may ionise in a larger cell. Nothing that this method gives for defects in this film has been checked against measurements. Against six measured amorphous oxides with Sn or Mg, HSE06's gaps were on average 31% too narrow, and HISS's and DD-PBE0's 12 and 15% off (root mean squares). What follows is of the same method in oxides of In, Ga and Zn alone. We found no measured thermodynamic level or formation energy of this defect in an amorphous film, so those and their trends with composition are unchecked. In crystalline ZnO, r²SCAN makes H on an O site a shallow donor, as is observed. Five of hydrogen's harmonic wavenumbers in crystalline ZnO and In₂O₃ were 5.3% from measured ones in r²SCAN (root mean square, with the stretches' anharmonicity taken out), which just misses our bar of 5%. This defect's two were 8% low and 5% high. HSE06's gap of amorphous InGaZnO₄ is 21% under measured ones, and DD-PBE0's and HISS's are 8 to 9% over."}], "members": [{"member": "In₂O₃, in cells of 150 atoms, cooled at 30 K/ps", "note": "Over 8 of 12 sites, with a standard error of about 0.09.", "r²SCAN": -0.86, "HSE06": -0.7, "DD-PBE0": -0.44, "HISS": -0.55, "HSE06, relaxed": -0.65}, {"member": "In:Mg = 5:1, in cells of 145 atoms, cooled at 30 K/ps", "note": "Over 8 of 12 sites, with a standard error of about 0.08.", "r²SCAN": -0.76, "HSE06": -0.61, "DD-PBE0": -0.32, "HISS": -0.53, "HSE06, relaxed": -0.56}, {"member": "In:Zn = 5:1, in cells of 174 atoms, cooled at 30 K/ps", "note": "Over 14 of 21 sites, with a standard error of about 0.16.", "r²SCAN": -1.01, "HSE06": -0.86, "DD-PBE0": -0.6, "HISS": -0.78, "HSE06, relaxed": -0.81}, {"member": "In:Y = 5:1, in cells of 150 atoms, cooled at 30 K/ps", "note": "Over 4 of 6 sites, with a standard error of about 0.20.", "r²SCAN": -0.57, "HSE06": -0.38, "DD-PBE0": -0.09, "HISS": -0.26}, {"member": "In:La = 5:1, in cells of 150 atoms, cooled at 30 K/ps", "note": "Over 5 of 6 sites, with a standard error of about 0.15.", "r²SCAN": -0.45, "HSE06": -0.26, "DD-PBE0": 0.03, "HISS": -0.15, "HSE06, relaxed": -0.23}, {"member": "In:Si = 5:1, in cells of 155 atoms, cooled at 30 K/ps", "note": "Over 12 of 12 sites, with a standard error of about 0.16.", "r²SCAN": -0.83, "HSE06": -0.66, "DD-PBE0": -0.33, "HISS": -0.57, "HSE06, relaxed": -0.61}, {"member": "In:Ge = 5:1, in cells of 155 atoms, cooled at 30 K/ps", "note": "Over 9 of 12 sites, with a standard error of about 0.10.", "r²SCAN": -0.66, "HSE06": -0.48, "DD-PBE0": -0.17, "HISS": -0.34, "HSE06, relaxed": -0.43}, {"member": "In:Sn = 5:1, in cells of 155 atoms, cooled at 30 K/ps", "note": "Over 9 of 12 sites, with a standard error of about 0.30.", "r²SCAN": -1.02, "HSE06": -0.93, "DD-PBE0": -0.66, "HISS": -0.85, "HSE06, relaxed": -0.88}, {"member": "In:Ti = 5:1, in cells of 155 atoms, cooled at 30 K/ps", "note": "Over 9 of 12 sites, with a standard error of about 0.14.", "r²SCAN": -0.6, "HSE06": -0.43, "DD-PBE0": -0.14, "HISS": -0.32, "HSE06, relaxed": -0.38}, {"member": "In:Hf = 5:1, in cells of 155 atoms, cooled at 30 K/ps", "note": "Over 9 of 12 sites, with a standard error of about 0.13.", "r²SCAN": -0.46, "HSE06": -0.25, "DD-PBE0": 0.03, "HISS": -0.09, "HSE06, relaxed": -0.21}, {"member": "In:Sb = 5:1, in cells of 160 atoms, cooled at 30 K/ps", "note": "Over 4 of 6 sites, with a standard error of about 0.17.", "r²SCAN": -0.48, "HSE06": -0.33, "DD-PBE0": -0.04, "HISS": -0.13}, {"member": "In:Nb = 5:1, in cells of 160 atoms, cooled at 30 K/ps", "note": "Over 4 of 6 sites, with a standard error of about 0.20.", "r²SCAN": -0.44, "HSE06": -0.18, "DD-PBE0": 0.1, "HISS": -0.01, "HSE06, relaxed": -0.15}, {"member": "In:W = 5:1, in cells of 165 atoms, cooled at 30 K/ps", "note": "Over 7 of 12 sites, with a standard error of about 0.39.", "r²SCAN": -0.58, "HSE06": -0.32, "DD-PBE0": 0.0, "HISS": -0.17, "HSE06, relaxed": -0.29}], "agreement": {"margin": 0.56, "all methods": {"on_each_member's_sign": {"agree": 2, "disagree": 0, "too_close_to_tell": 11}, "on_each_pair's_order": {"agree": 3, "disagree": 0, "too_close_to_tell": 75}}, "HSE06 against r²SCAN": {"on_each_member's_sign": {"agree": 5, "disagree": 0, "too_close_to_tell": 8}, "on_each_pair's_order": {"agree": 3, "disagree": 0, "too_close_to_tell": 75}, "mean_difference": 0.179, "mean_absolute_difference_as_percent_of_the_mean_size": 26.7, "mean_absolute_difference_in_changes_between_members_as_percent_of_their_mean_size": null}, "DD-PBE0 against r²SCAN": {"on_each_member's_sign": {"agree": 2, "disagree": 0, "too_close_to_tell": 11}, "on_each_pair's_order": {"agree": 3, "disagree": 0, "too_close_to_tell": 75}, "mean_difference": 0.468, "mean_absolute_difference_as_percent_of_the_mean_size": 69.8, "mean_absolute_difference_in_changes_between_members_as_percent_of_their_mean_size": null}, "HISS against r²SCAN": {"on_each_member's_sign": {"agree": 3, "disagree": 0, "too_close_to_tell": 10}, "on_each_pair's_order": {"agree": 3, "disagree": 0, "too_close_to_tell": 75}, "mean_difference": 0.305, "mean_absolute_difference_as_percent_of_the_mean_size": 45.5, "mean_absolute_difference_in_changes_between_members_as_percent_of_their_mean_size": null}, "HSE06, relaxed against r²SCAN": {"on_each_member's_sign": {"agree": 4, "disagree": 0, "too_close_to_tell": 7}, "on_each_pair's_order": {"agree": 3, "disagree": 0, "too_close_to_tell": 52}, "mean_difference": 0.225, "mean_absolute_difference_as_percent_of_the_mean_size": 32.2, "mean_absolute_difference_in_changes_between_members_as_percent_of_their_mean_size": null}}}, {"quantity": "the mean over sites of the energy of filling the same site's vacancy from H₂, from charge +2 to +1, for each H and with electrons at the conduction edge, in eV", "methods_and_checks": [{"for": ["In₂O₃, in cells of 150 atoms, cooled at 30 K/ps", "In:Mg = 5:1, in cells of 145 atoms, cooled at 30 K/ps", "In:Y = 5:1, in cells of 150 atoms, cooled at 30 K/ps", "In:La = 5:1, in cells of 150 atoms, cooled at 30 K/ps", "In:Si = 5:1, in cells of 155 atoms, cooled at 30 K/ps", "In:Ge = 5:1, in cells of 155 atoms, cooled at 30 K/ps", "In:Sn = 5:1, in cells of 155 atoms, cooled at 30 K/ps", "In:Hf = 5:1, in cells of 155 atoms, cooled at 30 K/ps", "In:Sb = 5:1, in cells of 160 atoms, cooled at 30 K/ps"], "about": "Plane-wave PAW DFT, in periodic amorphous cells of 52 to 72 metal atoms that a learned potential quenched and r²SCAN relaxed. r²SCAN found the structures, and the hybrids are single points there. DD-PBE0 has 1/ε∞ of exact exchange, and HISS is a double range-separated hybrid. \"HSE06, relaxed\" is no single point, but has each structure converged again in HSE06. At each charge DFT relaxed starting structures about the site, and for a full shell that stayed there a learned potential proposed more. The lowest form at the site was taken, which needn't be the lowest in the cell. Where hops were searched, it then settled, step by step, into any lower minimum that it reaches with its electrons kept, either over less than 0.2 eV or, if that minimum is no hop away, by a way no higher than its lowest hop. Values are for the settled form unless they say otherwise. Only forms with the H on metal were searched, and a hydroxyl beside trapped electrons may lie lower, as one did by 1.1 eV in r²SCAN in a cell of amorphous SnO₂. Further electrons count as the defect's if a metal within 4.2 Å of the H has a good share of them, so their trap may be a new bond beside it. Some starts at −1 moved metals, an O or the H by 1 to 3 Å to make room for one, and how fast such a form arises is unknown. The learned potential followed up only the first round of those starts, and only where that gave a new or lower form. A formation energy has the Fermi level at the conduction edge, counts O from ½O₂ and H from ½H₂ at rest, and has Kumagai and Oba's correction for a charge's images. A level (q/q′) is the Fermi level at which those charges tie. Levels are counted from the same method's conduction edge in the perfect cell, with its atoms at rest, so a negative one is in the gap and a positive one in the band. A site that has no such form, as one that traps nothing, has no value. Two sites of a cell that give the same values, as where they lead to one form, count once. The methods share their sites, so they can agree on a difference that is only the sites' scatter, and the margin is only about one standard error of a difference. A random sample of defects was repeated, across some tens of amorphous oxides of In or Sn with various other cations. From each method's conduction edge, 136 levels lay on average 0.53 eV higher in r²SCAN than in the RPA with G₀W₀'s edge, and 0.38 higher in HSE06 (20 and 14% of G₀W₀'s gap). DD-PBE0's and HISS's differed from the RPA's by 2 and 4% of it (root mean squares), though their gaps are 19 and 23% wider. None of those was a one-electron level, or that of a hydroxyl's own search. Shallow forms may ionise in a larger cell. Nothing that this method gives for defects in this film has been checked against measurements. Against six measured amorphous oxides with Sn or Mg, HSE06's gaps were on average 31% too narrow, and HISS's and DD-PBE0's 12 and 15% off (root mean squares). What follows is of the same method in oxides of In, Ga and Zn alone. We found no measured thermodynamic level or formation energy of this defect in an amorphous film, so those and their trends with composition are unchecked. In crystalline ZnO, r²SCAN makes H on an O site a shallow donor, as is observed. Five of hydrogen's harmonic wavenumbers in crystalline ZnO and In₂O₃ were 5.3% from measured ones in r²SCAN (root mean square, with the stretches' anharmonicity taken out), which just misses our bar of 5%. This defect's two were 8% low and 5% high. HSE06's gap of amorphous InGaZnO₄ is 21% under measured ones, and DD-PBE0's and HISS's are 8 to 9% over."}, {"for": ["In:Zn = 5:1, in cells of 174 atoms, cooled at 30 K/ps"], "about": "Plane-wave PAW DFT, in periodic amorphous cells of about 72 metal atoms that a learned potential quenched and r²SCAN relaxed. r²SCAN found the structures, and the hybrids are single points there. DD-PBE0 has 1/ε∞ of exact exchange, and HISS is a double range-separated hybrid. \"HSE06, relaxed\" is no single point, but has each structure converged again in HSE06. At each charge DFT relaxed starting structures about the site, and for a full shell that stayed there a learned potential proposed more. The lowest form at the site was taken, which needn't be the lowest in the cell. Where hops were searched, it then settled, step by step, into any lower minimum that it reaches with its electrons kept, either over less than 0.2 eV or, if that minimum is no hop away, by a way no higher than its lowest hop. Values are for the settled form unless they say otherwise. Only forms with the H on metal were searched, and a hydroxyl beside trapped electrons may lie lower. Further electrons count as the defect's if a metal within 4.2 Å of the H has a good share of them, so their trap may be a new bond beside it. Some starts at −1 moved metals or an O by 1 to 3 Å to make room for one, and how fast such a form arises is unknown. The learned potential followed up only the first round of those starts, and only where that gave a new or lower form. A formation energy has the Fermi level at the conduction edge, counts O from ½O₂ and H from ½H₂ at rest, and has Kumagai and Oba's correction for a charge's images. A level (q/q′) is the Fermi level at which those charges tie. Levels are counted from the same method's conduction edge in the perfect cell, with its atoms at rest, so a negative one is in the gap and a positive one in the band. A site that has no such form, as one that traps nothing, has no value. Two sites of a cell that give the same values, as where they lead to one form, count once. The methods share their sites, so they can agree on a difference that is only the sites' scatter, and the margin is only about one standard error of a difference. From each method's conduction edge, 29 levels lay on average 0.57 eV higher in r²SCAN than in the RPA with G₀W₀'s edge, and 0.40 higher in HSE06 (19 and 14% of G₀W₀'s gap). DD-PBE0's and HISS's differed from the RPA's by 2 and 5% of it (root mean squares), though their gaps are 17% wider. In a larger sample r²SCAN's offset from the RPA was about 60% greater in Ga₂O₃ than in In-rich films, and HSE06's 35% (from seven and eight levels), so both probably understate a fall in levels with Ga. Shallow forms may ionise in a larger cell, and are commonest in films with little Ga. We found no measured thermodynamic level or formation energy of this defect in an amorphous film, so those and their trends with composition are unchecked. In crystalline ZnO, r²SCAN makes H on an O site a shallow donor, as is observed. Five of hydrogen's harmonic wavenumbers in crystalline ZnO and In₂O₃ were 5.3% from measured ones in r²SCAN (root mean square, with the stretches' anharmonicity taken out), which just misses our bar of 5%. This defect's two were 8% low and 5% high. HSE06's gap of amorphous InGaZnO₄ is 21% under measured ones, and DD-PBE0's and HISS's are 8 to 9% over."}, {"for": ["In:Ti = 5:1, in cells of 155 atoms, cooled at 30 K/ps"], "about": "Plane-wave PAW DFT, in periodic amorphous cells of 52 to 72 metal atoms that a learned potential quenched and r²SCAN relaxed. r²SCAN found the structures, and the hybrids are single points there. DD-PBE0 has 1/ε∞ of exact exchange, and HISS is a double range-separated hybrid. \"HSE06, relaxed\" is no single point, but has each structure converged again in HSE06. At each charge DFT relaxed starting structures about the site, and for a full shell that stayed there a learned potential proposed more. The lowest form at the site was taken, which needn't be the lowest in the cell. Where hops were searched, it then settled, step by step, into any lower minimum that it reaches with its electrons kept, either over less than 0.2 eV or, if that minimum is no hop away, by a way no higher than its lowest hop. Values are for the settled form unless they say otherwise. No search was made for single electrons on one or two Ti ions, which r²SCAN may not hold. Only forms with the H on metal were searched, and a hydroxyl beside trapped electrons may lie lower, as one did by 1.1 eV in r²SCAN in a cell of amorphous SnO₂. Further electrons count as the defect's if a metal within 4.2 Å of the H has a good share of them, so their trap may be a new bond beside it. Some starts at −1 moved metals, an O or the H by 1 to 3 Å to make room for one, and how fast such a form arises is unknown. The learned potential followed up only the first round of those starts, and only where that gave a new or lower form. A formation energy has the Fermi level at the conduction edge, counts O from ½O₂ and H from ½H₂ at rest, and has Kumagai and Oba's correction for a charge's images. A level (q/q′) is the Fermi level at which those charges tie. Levels are counted from the same method's conduction edge in the perfect cell, with its atoms at rest, so a negative one is in the gap and a positive one in the band. A site that has no such form, as one that traps nothing, has no value. Two sites of a cell that give the same values, as where they lead to one form, count once. The methods share their sites, so they can agree on a difference that is only the sites' scatter, and the margin is only about one standard error of a difference. A random sample of defects was repeated, across some tens of amorphous oxides of In or Sn with various other cations. From each method's conduction edge, 136 levels lay on average 0.53 eV higher in r²SCAN than in the RPA with G₀W₀'s edge, and 0.38 higher in HSE06 (20 and 14% of G₀W₀'s gap). DD-PBE0's and HISS's differed from the RPA's by 2 and 4% of it (root mean squares), though their gaps are 19 and 23% wider. None of those was a one-electron level, or that of a hydroxyl's own search. Shallow forms may ionise in a larger cell. Nothing that this method gives for defects in this film has been checked against measurements. Against six measured amorphous oxides with Sn or Mg, HSE06's gaps were on average 31% too narrow, and HISS's and DD-PBE0's 12 and 15% off (root mean squares). What follows is of the same method in oxides of In, Ga and Zn alone. We found no measured thermodynamic level or formation energy of this defect in an amorphous film, so those and their trends with composition are unchecked. In crystalline ZnO, r²SCAN makes H on an O site a shallow donor, as is observed. Five of hydrogen's harmonic wavenumbers in crystalline ZnO and In₂O₃ were 5.3% from measured ones in r²SCAN (root mean square, with the stretches' anharmonicity taken out), which just misses our bar of 5%. This defect's two were 8% low and 5% high. HSE06's gap of amorphous InGaZnO₄ is 21% under measured ones, and DD-PBE0's and HISS's are 8 to 9% over."}, {"for": ["In:Nb = 5:1, in cells of 160 atoms, cooled at 30 K/ps"], "about": "Plane-wave PAW DFT, in periodic amorphous cells of 52 to 72 metal atoms that a learned potential quenched and r²SCAN relaxed. r²SCAN found the structures, and the hybrids are single points there. DD-PBE0 has 1/ε∞ of exact exchange, and HISS is a double range-separated hybrid. \"HSE06, relaxed\" is no single point, but has each structure converged again in HSE06. At each charge DFT relaxed starting structures about the site, and for a full shell that stayed there a learned potential proposed more. The lowest form at the site was taken, which needn't be the lowest in the cell. Where hops were searched, it then settled, step by step, into any lower minimum that it reaches with its electrons kept, either over less than 0.2 eV or, if that minimum is no hop away, by a way no higher than its lowest hop. Values are for the settled form unless they say otherwise. No search was made for single electrons on one or two Nb ions, which r²SCAN may not hold. Only forms with the H on metal were searched, and a hydroxyl beside trapped electrons may lie lower, as one did by 1.1 eV in r²SCAN in a cell of amorphous SnO₂. Further electrons count as the defect's if a metal within 4.2 Å of the H has a good share of them, so their trap may be a new bond beside it. Some starts at −1 moved metals, an O or the H by 1 to 3 Å to make room for one, and how fast such a form arises is unknown. The learned potential followed up only the first round of those starts, and only where that gave a new or lower form. A formation energy has the Fermi level at the conduction edge, counts O from ½O₂ and H from ½H₂ at rest, and has Kumagai and Oba's correction for a charge's images. A level (q/q′) is the Fermi level at which those charges tie. Levels are counted from the same method's conduction edge in the perfect cell, with its atoms at rest, so a negative one is in the gap and a positive one in the band. A site that has no such form, as one that traps nothing, has no value. Two sites of a cell that give the same values, as where they lead to one form, count once. The methods share their sites, so they can agree on a difference that is only the sites' scatter, and the margin is only about one standard error of a difference. A random sample of defects was repeated, across some tens of amorphous oxides of In or Sn with various other cations. From each method's conduction edge, 136 levels lay on average 0.53 eV higher in r²SCAN than in the RPA with G₀W₀'s edge, and 0.38 higher in HSE06 (20 and 14% of G₀W₀'s gap). DD-PBE0's and HISS's differed from the RPA's by 2 and 4% of it (root mean squares), though their gaps are 19 and 23% wider. None of those was a one-electron level, or that of a hydroxyl's own search. Shallow forms may ionise in a larger cell. Nothing that this method gives for defects in this film has been checked against measurements. Against six measured amorphous oxides with Sn or Mg, HSE06's gaps were on average 31% too narrow, and HISS's and DD-PBE0's 12 and 15% off (root mean squares). What follows is of the same method in oxides of In, Ga and Zn alone. We found no measured thermodynamic level or formation energy of this defect in an amorphous film, so those and their trends with composition are unchecked. In crystalline ZnO, r²SCAN makes H on an O site a shallow donor, as is observed. Five of hydrogen's harmonic wavenumbers in crystalline ZnO and In₂O₃ were 5.3% from measured ones in r²SCAN (root mean square, with the stretches' anharmonicity taken out), which just misses our bar of 5%. This defect's two were 8% low and 5% high. HSE06's gap of amorphous InGaZnO₄ is 21% under measured ones, and DD-PBE0's and HISS's are 8 to 9% over."}, {"for": ["In:W = 5:1, in cells of 165 atoms, cooled at 30 K/ps"], "about": "Plane-wave PAW DFT, in periodic amorphous cells of 52 to 72 metal atoms that a learned potential quenched and r²SCAN relaxed. r²SCAN found the structures, and the hybrids are single points there. DD-PBE0 has 1/ε∞ of exact exchange, and HISS is a double range-separated hybrid. \"HSE06, relaxed\" is no single point, but has each structure converged again in HSE06. At each charge DFT relaxed starting structures about the site, and for a full shell that stayed there a learned potential proposed more. The lowest form at the site was taken, which needn't be the lowest in the cell. Where hops were searched, it then settled, step by step, into any lower minimum that it reaches with its electrons kept, either over less than 0.2 eV or, if that minimum is no hop away, by a way no higher than its lowest hop. Values are for the settled form unless they say otherwise. No search was made for single electrons on one or two W ions, which r²SCAN may not hold. Only forms with the H on metal were searched, and a hydroxyl beside trapped electrons may lie lower, as one did by 1.1 eV in r²SCAN in a cell of amorphous SnO₂. Further electrons count as the defect's if a metal within 4.2 Å of the H has a good share of them, so their trap may be a new bond beside it. Some starts at −1 moved metals, an O or the H by 1 to 3 Å to make room for one, and how fast such a form arises is unknown. The learned potential followed up only the first round of those starts, and only where that gave a new or lower form. A formation energy has the Fermi level at the conduction edge, counts O from ½O₂ and H from ½H₂ at rest, and has Kumagai and Oba's correction for a charge's images. A level (q/q′) is the Fermi level at which those charges tie. Levels are counted from the same method's conduction edge in the perfect cell, with its atoms at rest, so a negative one is in the gap and a positive one in the band. A site that has no such form, as one that traps nothing, has no value. Two sites of a cell that give the same values, as where they lead to one form, count once. The methods share their sites, so they can agree on a difference that is only the sites' scatter, and the margin is only about one standard error of a difference. A random sample of defects was repeated, across some tens of amorphous oxides of In or Sn with various other cations. From each method's conduction edge, 136 levels lay on average 0.53 eV higher in r²SCAN than in the RPA with G₀W₀'s edge, and 0.38 higher in HSE06 (20 and 14% of G₀W₀'s gap). DD-PBE0's and HISS's differed from the RPA's by 2 and 4% of it (root mean squares), though their gaps are 19 and 23% wider. None of those was a one-electron level, or that of a hydroxyl's own search. Shallow forms may ionise in a larger cell. Nothing that this method gives for defects in this film has been checked against measurements. Against six measured amorphous oxides with Sn or Mg, HSE06's gaps were on average 31% too narrow, and HISS's and DD-PBE0's 12 and 15% off (root mean squares). What follows is of the same method in oxides of In, Ga and Zn alone. We found no measured thermodynamic level or formation energy of this defect in an amorphous film, so those and their trends with composition are unchecked. In crystalline ZnO, r²SCAN makes H on an O site a shallow donor, as is observed. Five of hydrogen's harmonic wavenumbers in crystalline ZnO and In₂O₃ were 5.3% from measured ones in r²SCAN (root mean square, with the stretches' anharmonicity taken out), which just misses our bar of 5%. This defect's two were 8% low and 5% high. HSE06's gap of amorphous InGaZnO₄ is 21% under measured ones, and DD-PBE0's and HISS's are 8 to 9% over."}], "members": [{"member": "In₂O₃, in cells of 150 atoms, cooled at 30 K/ps", "note": "Over 7 of 12 sites, with a standard error of about 0.10.", "r²SCAN": 0.6, "HSE06": 0.51, "DD-PBE0": 0.25, "HISS": 0.03, "HSE06, relaxed": 0.47}, {"member": "In:Mg = 5:1, in cells of 145 atoms, cooled at 30 K/ps", "note": "Over 10 of 12 sites, with a standard error of about 0.15.", "r²SCAN": 0.08, "HSE06": 0.02, "DD-PBE0": -0.3, "HISS": -0.38, "HSE06, relaxed": -0.01}, {"member": "In:Zn = 5:1, in cells of 174 atoms, cooled at 30 K/ps", "note": "Over 15 of 21 sites, with a standard error of about 0.13.", "r²SCAN": 0.13, "HSE06": 0.01, "DD-PBE0": -0.28, "HISS": -0.45, "HSE06, relaxed": -0.02}, {"member": "In:Y = 5:1, in cells of 150 atoms, cooled at 30 K/ps", "note": "Over 4 of 6 sites, with a standard error of about 0.13.", "r²SCAN": 0.02, "HSE06": -0.11, "DD-PBE0": -0.42, "HISS": -0.52, "HSE06, relaxed": -0.14}, {"member": "In:La = 5:1, in cells of 150 atoms, cooled at 30 K/ps", "note": "Over 4 of 6 sites, with a standard error of about 0.08.", "r²SCAN": -0.09, "HSE06": -0.19, "DD-PBE0": -0.5, "HISS": -0.61, "HSE06, relaxed": -0.2}, {"member": "In:Si = 5:1, in cells of 155 atoms, cooled at 30 K/ps", "note": "Over 9 of 12 sites, with a standard error of about 0.20.", "r²SCAN": 0.04, "HSE06": -0.09, "DD-PBE0": -0.51, "HISS": -0.54, "HSE06, relaxed": -0.14}, {"member": "In:Ge = 5:1, in cells of 155 atoms, cooled at 30 K/ps", "note": "Over 9 of 12 sites, with a standard error of about 0.14.", "r²SCAN": 0.02, "HSE06": -0.12, "DD-PBE0": -0.48, "HISS": -0.62, "HSE06, relaxed": -0.15}, {"member": "In:Sn = 5:1, in cells of 155 atoms, cooled at 30 K/ps", "note": "Over 12 of 12 sites, with a standard error of about 0.13.", "r²SCAN": 0.5, "HSE06": 0.4, "DD-PBE0": 0.12, "HISS": -0.06}, {"member": "In:Ti = 5:1, in cells of 155 atoms, cooled at 30 K/ps", "note": "Over 10 of 12 sites, with a standard error of about 0.18.", "r²SCAN": -0.21, "HSE06": -0.33, "DD-PBE0": -0.62, "HISS": -0.77}, {"member": "In:Hf = 5:1, in cells of 155 atoms, cooled at 30 K/ps", "note": "Over 10 of 12 sites, with a standard error of about 0.19.", "r²SCAN": 0.0, "HSE06": -0.12, "DD-PBE0": -0.41, "HISS": -0.55}, {"member": "In:Sb = 5:1, in cells of 160 atoms, cooled at 30 K/ps", "note": "Over 4 of 6 sites, with a standard error of about 0.32.", "r²SCAN": 0.51, "HSE06": 0.31, "DD-PBE0": -0.01, "HISS": -0.3}, {"member": "In:Nb = 5:1, in cells of 160 atoms, cooled at 30 K/ps", "note": "Over 5 of 6 sites, with a standard error of about 0.10.", "r²SCAN": 0.07, "HSE06": -0.04, "DD-PBE0": -0.34, "HISS": -0.48, "HSE06, relaxed": -0.06}, {"member": "In:W = 5:1, in cells of 165 atoms, cooled at 30 K/ps", "note": "Over 6 of 12 sites, with a standard error of about 0.13.", "r²SCAN": -0.34, "HSE06": -0.55, "DD-PBE0": -0.92, "HISS": -1.02, "HSE06, relaxed": -0.6}], "agreement": {"margin": 0.46, "all methods": {"on_each_member's_sign": {"agree": 0, "disagree": 0, "too_close_to_tell": 13}, "on_each_pair's_order": {"agree": 17, "disagree": 0, "too_close_to_tell": 61}}, "HSE06 against r²SCAN": {"on_each_member's_sign": {"agree": 1, "disagree": 0, "too_close_to_tell": 12}, "on_each_pair's_order": {"agree": 20, "disagree": 0, "too_close_to_tell": 58}, "mean_difference": -0.125, "mean_absolute_difference_as_percent_of_the_mean_size": null, "mean_absolute_difference_in_changes_between_members_as_percent_of_their_mean_size": null}, "DD-PBE0 against r²SCAN": {"on_each_member's_sign": {"agree": 0, "disagree": 0, "too_close_to_tell": 13}, "on_each_pair's_order": {"agree": 22, "disagree": 0, "too_close_to_tell": 56}, "mean_difference": -0.442, "mean_absolute_difference_as_percent_of_the_mean_size": null, "mean_absolute_difference_in_changes_between_members_as_percent_of_their_mean_size": null}, "HISS against r²SCAN": {"on_each_member's_sign": {"agree": 0, "disagree": 0, "too_close_to_tell": 13}, "on_each_pair's_order": {"agree": 17, "disagree": 0, "too_close_to_tell": 61}, "mean_difference": -0.585, "mean_absolute_difference_as_percent_of_the_mean_size": null, "mean_absolute_difference_in_changes_between_members_as_percent_of_their_mean_size": null}, "HSE06, relaxed against r²SCAN": {"on_each_member's_sign": {"agree": 1, "disagree": 0, "too_close_to_tell": 8}, "on_each_pair's_order": {"agree": 9, "disagree": 0, "too_close_to_tell": 27}, "mean_difference": -0.153, "mean_absolute_difference_as_percent_of_the_mean_size": null, "mean_absolute_difference_in_changes_between_members_as_percent_of_their_mean_size": null}}}, {"quantity": "the mean over sites of the level (+1/−1) from the conduction edge, in eV", "methods_and_checks": [{"for": ["In₂O₃, in cells of 150 atoms, cooled at 30 K/ps", "In:Mg = 5:1, in cells of 145 atoms, cooled at 30 K/ps", "In:Sc = 5:1, in cells of 150 atoms, cooled at 30 K/ps", "In:Y = 5:1, in cells of 150 atoms, cooled at 30 K/ps", "In:La = 5:1, in cells of 150 atoms, cooled at 30 K/ps", "In:Si = 5:1, in cells of 155 atoms, cooled at 30 K/ps", "In:Ge = 5:1, in cells of 155 atoms, cooled at 30 K/ps", "In:Sn = 5:1, in cells of 155 atoms, cooled at 30 K/ps", "In:Hf = 5:1, in cells of 155 atoms, cooled at 30 K/ps", "In:Sb = 5:1, in cells of 160 atoms, cooled at 30 K/ps"], "about": "Plane-wave PAW DFT, in periodic amorphous cells of 52 to 72 metal atoms that a learned potential quenched and r²SCAN relaxed. r²SCAN found the structures, and the hybrids are single points there. DD-PBE0 has 1/ε∞ of exact exchange, and HISS is a double range-separated hybrid. \"HSE06, relaxed\" is no single point, but has each structure converged again in HSE06. At each charge DFT relaxed starting structures about the site, and for a full shell that stayed there a learned potential proposed more. The lowest form at the site was taken, which needn't be the lowest in the cell. Where hops were searched, it then settled, step by step, into any lower minimum that it reaches with its electrons kept, either over less than 0.2 eV or, if that minimum is no hop away, by a way no higher than its lowest hop. Values are for the settled form unless they say otherwise. Only forms with the H on metal were searched, and a hydroxyl beside trapped electrons may lie lower, as one did by 1.1 eV in r²SCAN in a cell of amorphous SnO₂. Further electrons count as the defect's if a metal within 4.2 Å of the H has a good share of them, so their trap may be a new bond beside it. Some starts at −1 moved metals, an O or the H by 1 to 3 Å to make room for one, and how fast such a form arises is unknown. The learned potential followed up only the first round of those starts, and only where that gave a new or lower form. A formation energy has the Fermi level at the conduction edge, counts O from ½O₂ and H from ½H₂ at rest, and has Kumagai and Oba's correction for a charge's images. A level (q/q′) is the Fermi level at which those charges tie. Levels are counted from the same method's conduction edge in the perfect cell, with its atoms at rest, so a negative one is in the gap and a positive one in the band. A site that has no such form, as one that traps nothing, has no value. Two sites of a cell that give the same values, as where they lead to one form, count once. The methods share their sites, so they can agree on a difference that is only the sites' scatter, and the margin is only about one standard error of a difference. A random sample of defects was repeated, across some tens of amorphous oxides of In or Sn with various other cations. From each method's conduction edge, 136 levels lay on average 0.53 eV higher in r²SCAN than in the RPA with G₀W₀'s edge, and 0.38 higher in HSE06 (20 and 14% of G₀W₀'s gap). DD-PBE0's and HISS's differed from the RPA's by 2 and 4% of it (root mean squares), though their gaps are 19 and 23% wider. None of those was a one-electron level, or that of a hydroxyl's own search. Shallow forms may ionise in a larger cell. Nothing that this method gives for defects in this film has been checked against measurements. Against six measured amorphous oxides with Sn or Mg, HSE06's gaps were on average 31% too narrow, and HISS's and DD-PBE0's 12 and 15% off (root mean squares). What follows is of the same method in oxides of In, Ga and Zn alone. We found no measured thermodynamic level or formation energy of this defect in an amorphous film, so those and their trends with composition are unchecked. In crystalline ZnO, r²SCAN makes H on an O site a shallow donor, as is observed. Five of hydrogen's harmonic wavenumbers in crystalline ZnO and In₂O₃ were 5.3% from measured ones in r²SCAN (root mean square, with the stretches' anharmonicity taken out), which just misses our bar of 5%. This defect's two were 8% low and 5% high. HSE06's gap of amorphous InGaZnO₄ is 21% under measured ones, and DD-PBE0's and HISS's are 8 to 9% over."}, {"for": ["In:Zn = 5:1, in cells of 174 atoms, cooled at 30 K/ps"], "about": "Plane-wave PAW DFT, in periodic amorphous cells of about 72 metal atoms that a learned potential quenched and r²SCAN relaxed. r²SCAN found the structures, and the hybrids are single points there. DD-PBE0 has 1/ε∞ of exact exchange, and HISS is a double range-separated hybrid. \"HSE06, relaxed\" is no single point, but has each structure converged again in HSE06. At each charge DFT relaxed starting structures about the site, and for a full shell that stayed there a learned potential proposed more. The lowest form at the site was taken, which needn't be the lowest in the cell. Where hops were searched, it then settled, step by step, into any lower minimum that it reaches with its electrons kept, either over less than 0.2 eV or, if that minimum is no hop away, by a way no higher than its lowest hop. Values are for the settled form unless they say otherwise. Only forms with the H on metal were searched, and a hydroxyl beside trapped electrons may lie lower. Further electrons count as the defect's if a metal within 4.2 Å of the H has a good share of them, so their trap may be a new bond beside it. Some starts at −1 moved metals or an O by 1 to 3 Å to make room for one, and how fast such a form arises is unknown. The learned potential followed up only the first round of those starts, and only where that gave a new or lower form. A formation energy has the Fermi level at the conduction edge, counts O from ½O₂ and H from ½H₂ at rest, and has Kumagai and Oba's correction for a charge's images. A level (q/q′) is the Fermi level at which those charges tie. Levels are counted from the same method's conduction edge in the perfect cell, with its atoms at rest, so a negative one is in the gap and a positive one in the band. A site that has no such form, as one that traps nothing, has no value. Two sites of a cell that give the same values, as where they lead to one form, count once. The methods share their sites, so they can agree on a difference that is only the sites' scatter, and the margin is only about one standard error of a difference. From each method's conduction edge, 29 levels lay on average 0.57 eV higher in r²SCAN than in the RPA with G₀W₀'s edge, and 0.40 higher in HSE06 (19 and 14% of G₀W₀'s gap). DD-PBE0's and HISS's differed from the RPA's by 2 and 5% of it (root mean squares), though their gaps are 17% wider. In a larger sample r²SCAN's offset from the RPA was about 60% greater in Ga₂O₃ than in In-rich films, and HSE06's 35% (from seven and eight levels), so both probably understate a fall in levels with Ga. Shallow forms may ionise in a larger cell, and are commonest in films with little Ga. We found no measured thermodynamic level or formation energy of this defect in an amorphous film, so those and their trends with composition are unchecked. In crystalline ZnO, r²SCAN makes H on an O site a shallow donor, as is observed. Five of hydrogen's harmonic wavenumbers in crystalline ZnO and In₂O₃ were 5.3% from measured ones in r²SCAN (root mean square, with the stretches' anharmonicity taken out), which just misses our bar of 5%. This defect's two were 8% low and 5% high. HSE06's gap of amorphous InGaZnO₄ is 21% under measured ones, and DD-PBE0's and HISS's are 8 to 9% over."}, {"for": ["In:Ti = 5:1, in cells of 155 atoms, cooled at 30 K/ps"], "about": "Plane-wave PAW DFT, in periodic amorphous cells of 52 to 72 metal atoms that a learned potential quenched and r²SCAN relaxed. r²SCAN found the structures, and the hybrids are single points there. DD-PBE0 has 1/ε∞ of exact exchange, and HISS is a double range-separated hybrid. \"HSE06, relaxed\" is no single point, but has each structure converged again in HSE06. At each charge DFT relaxed starting structures about the site, and for a full shell that stayed there a learned potential proposed more. The lowest form at the site was taken, which needn't be the lowest in the cell. Where hops were searched, it then settled, step by step, into any lower minimum that it reaches with its electrons kept, either over less than 0.2 eV or, if that minimum is no hop away, by a way no higher than its lowest hop. Values are for the settled form unless they say otherwise. No search was made for single electrons on one or two Ti ions, which r²SCAN may not hold. Only forms with the H on metal were searched, and a hydroxyl beside trapped electrons may lie lower, as one did by 1.1 eV in r²SCAN in a cell of amorphous SnO₂. Further electrons count as the defect's if a metal within 4.2 Å of the H has a good share of them, so their trap may be a new bond beside it. Some starts at −1 moved metals, an O or the H by 1 to 3 Å to make room for one, and how fast such a form arises is unknown. The learned potential followed up only the first round of those starts, and only where that gave a new or lower form. A formation energy has the Fermi level at the conduction edge, counts O from ½O₂ and H from ½H₂ at rest, and has Kumagai and Oba's correction for a charge's images. A level (q/q′) is the Fermi level at which those charges tie. Levels are counted from the same method's conduction edge in the perfect cell, with its atoms at rest, so a negative one is in the gap and a positive one in the band. A site that has no such form, as one that traps nothing, has no value. Two sites of a cell that give the same values, as where they lead to one form, count once. The methods share their sites, so they can agree on a difference that is only the sites' scatter, and the margin is only about one standard error of a difference. A random sample of defects was repeated, across some tens of amorphous oxides of In or Sn with various other cations. From each method's conduction edge, 136 levels lay on average 0.53 eV higher in r²SCAN than in the RPA with G₀W₀'s edge, and 0.38 higher in HSE06 (20 and 14% of G₀W₀'s gap). DD-PBE0's and HISS's differed from the RPA's by 2 and 4% of it (root mean squares), though their gaps are 19 and 23% wider. None of those was a one-electron level, or that of a hydroxyl's own search. Shallow forms may ionise in a larger cell. Nothing that this method gives for defects in this film has been checked against measurements. Against six measured amorphous oxides with Sn or Mg, HSE06's gaps were on average 31% too narrow, and HISS's and DD-PBE0's 12 and 15% off (root mean squares). What follows is of the same method in oxides of In, Ga and Zn alone. We found no measured thermodynamic level or formation energy of this defect in an amorphous film, so those and their trends with composition are unchecked. In crystalline ZnO, r²SCAN makes H on an O site a shallow donor, as is observed. Five of hydrogen's harmonic wavenumbers in crystalline ZnO and In₂O₃ were 5.3% from measured ones in r²SCAN (root mean square, with the stretches' anharmonicity taken out), which just misses our bar of 5%. This defect's two were 8% low and 5% high. HSE06's gap of amorphous InGaZnO₄ is 21% under measured ones, and DD-PBE0's and HISS's are 8 to 9% over."}, {"for": ["In:Nb = 5:1, in cells of 160 atoms, cooled at 30 K/ps"], "about": "Plane-wave PAW DFT, in periodic amorphous cells of 52 to 72 metal atoms that a learned potential quenched and r²SCAN relaxed. r²SCAN found the structures, and the hybrids are single points there. DD-PBE0 has 1/ε∞ of exact exchange, and HISS is a double range-separated hybrid. \"HSE06, relaxed\" is no single point, but has each structure converged again in HSE06. At each charge DFT relaxed starting structures about the site, and for a full shell that stayed there a learned potential proposed more. The lowest form at the site was taken, which needn't be the lowest in the cell. Where hops were searched, it then settled, step by step, into any lower minimum that it reaches with its electrons kept, either over less than 0.2 eV or, if that minimum is no hop away, by a way no higher than its lowest hop. Values are for the settled form unless they say otherwise. No search was made for single electrons on one or two Nb ions, which r²SCAN may not hold. Only forms with the H on metal were searched, and a hydroxyl beside trapped electrons may lie lower, as one did by 1.1 eV in r²SCAN in a cell of amorphous SnO₂. Further electrons count as the defect's if a metal within 4.2 Å of the H has a good share of them, so their trap may be a new bond beside it. Some starts at −1 moved metals, an O or the H by 1 to 3 Å to make room for one, and how fast such a form arises is unknown. The learned potential followed up only the first round of those starts, and only where that gave a new or lower form. A formation energy has the Fermi level at the conduction edge, counts O from ½O₂ and H from ½H₂ at rest, and has Kumagai and Oba's correction for a charge's images. A level (q/q′) is the Fermi level at which those charges tie. Levels are counted from the same method's conduction edge in the perfect cell, with its atoms at rest, so a negative one is in the gap and a positive one in the band. A site that has no such form, as one that traps nothing, has no value. Two sites of a cell that give the same values, as where they lead to one form, count once. The methods share their sites, so they can agree on a difference that is only the sites' scatter, and the margin is only about one standard error of a difference. A random sample of defects was repeated, across some tens of amorphous oxides of In or Sn with various other cations. From each method's conduction edge, 136 levels lay on average 0.53 eV higher in r²SCAN than in the RPA with G₀W₀'s edge, and 0.38 higher in HSE06 (20 and 14% of G₀W₀'s gap). DD-PBE0's and HISS's differed from the RPA's by 2 and 4% of it (root mean squares), though their gaps are 19 and 23% wider. None of those was a one-electron level, or that of a hydroxyl's own search. Shallow forms may ionise in a larger cell. Nothing that this method gives for defects in this film has been checked against measurements. Against six measured amorphous oxides with Sn or Mg, HSE06's gaps were on average 31% too narrow, and HISS's and DD-PBE0's 12 and 15% off (root mean squares). What follows is of the same method in oxides of In, Ga and Zn alone. We found no measured thermodynamic level or formation energy of this defect in an amorphous film, so those and their trends with composition are unchecked. In crystalline ZnO, r²SCAN makes H on an O site a shallow donor, as is observed. Five of hydrogen's harmonic wavenumbers in crystalline ZnO and In₂O₃ were 5.3% from measured ones in r²SCAN (root mean square, with the stretches' anharmonicity taken out), which just misses our bar of 5%. This defect's two were 8% low and 5% high. HSE06's gap of amorphous InGaZnO₄ is 21% under measured ones, and DD-PBE0's and HISS's are 8 to 9% over."}, {"for": ["In:Ta = 5:1, in cells of 160 atoms, cooled at 30 K/ps"], "about": "Plane-wave PAW DFT, in periodic amorphous cells of 52 to 72 metal atoms that a learned potential quenched and r²SCAN relaxed. r²SCAN found the structures, and the hybrids are single points there. DD-PBE0 has 1/ε∞ of exact exchange, and HISS is a double range-separated hybrid. \"HSE06, relaxed\" is no single point, but has each structure converged again in HSE06. At each charge DFT relaxed starting structures about the site, and for a full shell that stayed there a learned potential proposed more. The lowest form at the site was taken, which needn't be the lowest in the cell. Where hops were searched, it then settled, step by step, into any lower minimum that it reaches with its electrons kept, either over less than 0.2 eV or, if that minimum is no hop away, by a way no higher than its lowest hop. Values are for the settled form unless they say otherwise. No search was made for single electrons on one or two Ta ions, which r²SCAN may not hold. Only forms with the H on metal were searched, and a hydroxyl beside trapped electrons may lie lower, as one did by 1.1 eV in r²SCAN in a cell of amorphous SnO₂. Further electrons count as the defect's if a metal within 4.2 Å of the H has a good share of them, so their trap may be a new bond beside it. Some starts at −1 moved metals, an O or the H by 1 to 3 Å to make room for one, and how fast such a form arises is unknown. The learned potential followed up only the first round of those starts, and only where that gave a new or lower form. A formation energy has the Fermi level at the conduction edge, counts O from ½O₂ and H from ½H₂ at rest, and has Kumagai and Oba's correction for a charge's images. A level (q/q′) is the Fermi level at which those charges tie. Levels are counted from the same method's conduction edge in the perfect cell, with its atoms at rest, so a negative one is in the gap and a positive one in the band. A site that has no such form, as one that traps nothing, has no value. Two sites of a cell that give the same values, as where they lead to one form, count once. The methods share their sites, so they can agree on a difference that is only the sites' scatter, and the margin is only about one standard error of a difference. A random sample of defects was repeated, across some tens of amorphous oxides of In or Sn with various other cations. From each method's conduction edge, 136 levels lay on average 0.53 eV higher in r²SCAN than in the RPA with G₀W₀'s edge, and 0.38 higher in HSE06 (20 and 14% of G₀W₀'s gap). DD-PBE0's and HISS's differed from the RPA's by 2 and 4% of it (root mean squares), though their gaps are 19 and 23% wider. None of those was a one-electron level, or that of a hydroxyl's own search. Shallow forms may ionise in a larger cell. Nothing that this method gives for defects in this film has been checked against measurements. Against six measured amorphous oxides with Sn or Mg, HSE06's gaps were on average 31% too narrow, and HISS's and DD-PBE0's 12 and 15% off (root mean squares). What follows is of the same method in oxides of In, Ga and Zn alone. We found no measured thermodynamic level or formation energy of this defect in an amorphous film, so those and their trends with composition are unchecked. In crystalline ZnO, r²SCAN makes H on an O site a shallow donor, as is observed. Five of hydrogen's harmonic wavenumbers in crystalline ZnO and In₂O₃ were 5.3% from measured ones in r²SCAN (root mean square, with the stretches' anharmonicity taken out), which just misses our bar of 5%. This defect's two were 8% low and 5% high. HSE06's gap of amorphous InGaZnO₄ is 21% under measured ones, and DD-PBE0's and HISS's are 8 to 9% over."}, {"for": ["In:W = 5:1, in cells of 165 atoms, cooled at 30 K/ps"], "about": "Plane-wave PAW DFT, in periodic amorphous cells of 52 to 72 metal atoms that a learned potential quenched and r²SCAN relaxed. r²SCAN found the structures, and the hybrids are single points there. DD-PBE0 has 1/ε∞ of exact exchange, and HISS is a double range-separated hybrid. \"HSE06, relaxed\" is no single point, but has each structure converged again in HSE06. At each charge DFT relaxed starting structures about the site, and for a full shell that stayed there a learned potential proposed more. The lowest form at the site was taken, which needn't be the lowest in the cell. Where hops were searched, it then settled, step by step, into any lower minimum that it reaches with its electrons kept, either over less than 0.2 eV or, if that minimum is no hop away, by a way no higher than its lowest hop. Values are for the settled form unless they say otherwise. No search was made for single electrons on one or two W ions, which r²SCAN may not hold. Only forms with the H on metal were searched, and a hydroxyl beside trapped electrons may lie lower, as one did by 1.1 eV in r²SCAN in a cell of amorphous SnO₂. Further electrons count as the defect's if a metal within 4.2 Å of the H has a good share of them, so their trap may be a new bond beside it. Some starts at −1 moved metals, an O or the H by 1 to 3 Å to make room for one, and how fast such a form arises is unknown. The learned potential followed up only the first round of those starts, and only where that gave a new or lower form. A formation energy has the Fermi level at the conduction edge, counts O from ½O₂ and H from ½H₂ at rest, and has Kumagai and Oba's correction for a charge's images. A level (q/q′) is the Fermi level at which those charges tie. Levels are counted from the same method's conduction edge in the perfect cell, with its atoms at rest, so a negative one is in the gap and a positive one in the band. A site that has no such form, as one that traps nothing, has no value. Two sites of a cell that give the same values, as where they lead to one form, count once. The methods share their sites, so they can agree on a difference that is only the sites' scatter, and the margin is only about one standard error of a difference. A random sample of defects was repeated, across some tens of amorphous oxides of In or Sn with various other cations. From each method's conduction edge, 136 levels lay on average 0.53 eV higher in r²SCAN than in the RPA with G₀W₀'s edge, and 0.38 higher in HSE06 (20 and 14% of G₀W₀'s gap). DD-PBE0's and HISS's differed from the RPA's by 2 and 4% of it (root mean squares), though their gaps are 19 and 23% wider. None of those was a one-electron level, or that of a hydroxyl's own search. Shallow forms may ionise in a larger cell. Nothing that this method gives for defects in this film has been checked against measurements. Against six measured amorphous oxides with Sn or Mg, HSE06's gaps were on average 31% too narrow, and HISS's and DD-PBE0's 12 and 15% off (root mean squares). What follows is of the same method in oxides of In, Ga and Zn alone. We found no measured thermodynamic level or formation energy of this defect in an amorphous film, so those and their trends with composition are unchecked. In crystalline ZnO, r²SCAN makes H on an O site a shallow donor, as is observed. Five of hydrogen's harmonic wavenumbers in crystalline ZnO and In₂O₃ were 5.3% from measured ones in r²SCAN (root mean square, with the stretches' anharmonicity taken out), which just misses our bar of 5%. This defect's two were 8% low and 5% high. HSE06's gap of amorphous InGaZnO₄ is 21% under measured ones, and DD-PBE0's and HISS's are 8 to 9% over."}], "members": [{"member": "In₂O₃, in cells of 150 atoms, cooled at 30 K/ps", "note": "Over 9 of 12 sites, with a standard error of about 0.15. It leaves out the 1 at which r²SCAN traps nothing, and so is probably too deep for the film as a whole. At 8 of those 9 sites it rests on a form that is shallow in r²SCAN, with a filled level over the conduction edge or within 0.3 eV of it, and half or more of such forms ionised in a larger cell of an In–Ga–Zn oxide.", "r²SCAN": 1.41, "HSE06": 1.29, "DD-PBE0": 1.03, "HISS": 1.01, "HSE06, relaxed": 1.24}, {"member": "In:Mg = 5:1, in cells of 145 atoms, cooled at 30 K/ps", "note": "Over 12 of 12 sites, with a standard error of about 0.10. At 8 of those 12 sites it rests on a form that is shallow in r²SCAN, with a filled level over the conduction edge or within 0.3 eV of it, and half or more of such forms ionised in a larger cell of an In–Ga–Zn oxide.", "r²SCAN": 1.17, "HSE06": 1.02, "DD-PBE0": 0.71, "HISS": 0.73, "HSE06, relaxed": 0.98}, {"member": "In:Zn = 5:1, in cells of 174 atoms, cooled at 30 K/ps", "note": "Over 19 of 21 sites, with a standard error of about 0.05. It leaves out the 1 at which r²SCAN traps nothing, which probably lowers it. At 1 of the film's sites the form at charge −1 lies over 1 eV above another trap that its search found, and such sites raise the mean. At 17 of those 19 sites it rests on a form that is shallow in r²SCAN, with a filled level over the conduction edge or within 0.3 eV of it, and half or more of such forms ionised in a larger cell.", "r²SCAN": 1.23, "HSE06": 1.06, "DD-PBE0": 0.78, "HISS": 0.75, "HSE06, relaxed": 1.01}, {"member": "In:Sc = 5:1, in cells of 150 atoms, cooled at 30 K/ps", "note": "Over 6 of 6 sites, with a standard error of about 0.09. At 1 of the film's sites the form at charge −1 lies over 1 eV above another trap that its search found, and such sites raise the mean. At 3 of those 6 sites it rests on a form that is shallow in r²SCAN, with a filled level over the conduction edge or within 0.3 eV of it, and half or more of such forms ionised in a larger cell of an In–Ga–Zn oxide.", "r²SCAN": 1.03, "HSE06": 0.9, "DD-PBE0": 0.6, "HISS": 0.68, "HSE06, relaxed": 0.85}, {"member": "In:Y = 5:1, in cells of 150 atoms, cooled at 30 K/ps", "note": "Over 5 of 6 sites, with a standard error of about 0.09. At 2 of those 5 sites it rests on a form that is shallow in r²SCAN, with a filled level over the conduction edge or within 0.3 eV of it, and half or more of such forms ionised in a larger cell of an In–Ga–Zn oxide.", "r²SCAN": 0.83, "HSE06": 0.67, "DD-PBE0": 0.37, "HISS": 0.42, "HSE06, relaxed": 0.64}, {"member": "In:La = 5:1, in cells of 150 atoms, cooled at 30 K/ps", "note": "Over 5 of 6 sites, with a standard error of about 0.13. At 2 of those 5 sites it rests on a form that is shallow in r²SCAN, with a filled level over the conduction edge or within 0.3 eV of it, and half or more of such forms ionised in a larger cell of an In–Ga–Zn oxide.", "r²SCAN": 0.85, "HSE06": 0.72, "DD-PBE0": 0.42, "HISS": 0.5, "HSE06, relaxed": 0.69}, {"member": "In:Si = 5:1, in cells of 155 atoms, cooled at 30 K/ps", "note": "Over 12 of 12 sites, with a standard error of about 0.10. At 3 of the film's sites the form at charge −1 lies over 1 eV above another trap that its search found, and such sites raise the mean. At 10 of those 12 sites it rests on a form that is shallow in r²SCAN, with a filled level over the conduction edge or within 0.3 eV of it, and half or more of such forms ionised in a larger cell of an In–Ga–Zn oxide.", "r²SCAN": 1.1, "HSE06": 0.94, "DD-PBE0": 0.56, "HISS": 0.68, "HSE06, relaxed": 0.89}, {"member": "In:Ge = 5:1, in cells of 155 atoms, cooled at 30 K/ps", "note": "Over 10 of 12 sites, with a standard error of about 0.07. At 7 of those 10 sites it rests on a form that is shallow in r²SCAN, with a filled level over the conduction edge or within 0.3 eV of it, and half or more of such forms ionised in a larger cell of an In–Ga–Zn oxide.", "r²SCAN": 0.96, "HSE06": 0.77, "DD-PBE0": 0.43, "HISS": 0.42, "HSE06, relaxed": 0.73}, {"member": "In:Sn = 5:1, in cells of 155 atoms, cooled at 30 K/ps", "note": "Over 11 of 12 sites, with a standard error of about 0.10. It leaves out the 1 at which r²SCAN traps nothing, which probably lowers it. At 2 of the film's sites the form at charge −1 lies over 1 eV above another trap that its search found, and such sites raise the mean. At 10 of those 11 sites it rests on a form that is shallow in r²SCAN, with a filled level over the conduction edge or within 0.3 eV of it, and half or more of such forms ionised in a larger cell of an In–Ga–Zn oxide.", "r²SCAN": 1.4, "HSE06": 1.27, "DD-PBE0": 0.99, "HISS": 0.96, "HSE06, relaxed": 1.21}, {"member": "In:Ti = 5:1, in cells of 155 atoms, cooled at 30 K/ps", "note": "Over 12 of 12 sites, with a standard error of about 0.06. At 2 of those 12 sites it rests on a form that is shallow in r²SCAN, with a filled level over the conduction edge or within 0.3 eV of it, and half or more of such forms ionised in a larger cell of an In–Ga–Zn oxide.", "r²SCAN": 0.7, "HSE06": 0.57, "DD-PBE0": 0.28, "HISS": 0.32}, {"member": "In:Hf = 5:1, in cells of 155 atoms, cooled at 30 K/ps", "note": "Over 12 of 12 sites, with a standard error of about 0.08. At 6 of those 12 sites it rests on a form that is shallow in r²SCAN, with a filled level over the conduction edge or within 0.3 eV of it, and half or more of such forms ionised in a larger cell of an In–Ga–Zn oxide.", "r²SCAN": 0.81, "HSE06": 0.64, "DD-PBE0": 0.35, "HISS": 0.36}, {"member": "In:Sb = 5:1, in cells of 160 atoms, cooled at 30 K/ps", "note": "Over 6 of 6 sites, with a standard error of about 0.05. At 3 of those 6 sites it rests on a form that is shallow in r²SCAN, with a filled level over the conduction edge or within 0.3 eV of it, and half or more of such forms ionised in a larger cell of an In–Ga–Zn oxide.", "r²SCAN": 0.97, "HSE06": 0.81, "DD-PBE0": 0.5, "HISS": 0.46, "HSE06, relaxed": 0.75}, {"member": "In:Nb = 5:1, in cells of 160 atoms, cooled at 30 K/ps", "note": "Over 5 of 6 sites, with a standard error of about 0.12. At 2 of those 5 sites it rests on a form that is shallow in r²SCAN, with a filled level over the conduction edge or within 0.3 eV of it, and half or more of such forms ionised in a larger cell of an In–Ga–Zn oxide.", "r²SCAN": 0.88, "HSE06": 0.7, "DD-PBE0": 0.41, "HISS": 0.47, "HSE06, relaxed": 0.66}, {"member": "In:Ta = 5:1, in cells of 160 atoms, cooled at 30 K/ps", "note": "Over 6 of 6 sites, with a standard error of about 0.05.", "r²SCAN": 0.77, "HSE06": 0.56, "DD-PBE0": 0.27, "HISS": 0.24, "HSE06, relaxed": 0.52}, {"member": "In:W = 5:1, in cells of 165 atoms, cooled at 30 K/ps", "note": "Over 11 of 12 sites, with a standard error of about 0.05. At 3 of those 11 sites it rests on a form that is shallow in r²SCAN, with a filled level over the conduction edge or within 0.3 eV of it, and half or more of such forms ionised in a larger cell of an In–Ga–Zn oxide.", "r²SCAN": 0.55, "HSE06": 0.36, "DD-PBE0": 0.02, "HISS": 0.1, "HSE06, relaxed": 0.32}], "agreement": {"margin": 0.22, "all methods": {"on_each_member's_sign": {"agree": 14, "disagree": 0, "too_close_to_tell": 1}, "on_each_pair's_order": {"agree": 52, "disagree": 0, "too_close_to_tell": 53}}, "HSE06 against r²SCAN": {"on_each_member's_sign": {"agree": 15, "disagree": 0}, "on_each_pair's_order": {"agree": 55, "disagree": 0, "too_close_to_tell": 50}, "mean_difference": -0.159, "mean_absolute_difference_as_percent_of_the_mean_size": 16.2, "mean_absolute_difference_in_changes_between_members_as_percent_of_their_mean_size": 10.8}, "DD-PBE0 against r²SCAN": {"on_each_member's_sign": {"agree": 14, "disagree": 0, "too_close_to_tell": 1}, "on_each_pair's_order": {"agree": 52, "disagree": 0, "too_close_to_tell": 53}, "mean_difference": -0.463, "mean_absolute_difference_as_percent_of_the_mean_size": 47.3, "mean_absolute_difference_in_changes_between_members_as_percent_of_their_mean_size": 18.6}, "HISS against r²SCAN": {"on_each_member's_sign": {"agree": 14, "disagree": 0, "too_close_to_tell": 1}, "on_each_pair's_order": {"agree": 54, "disagree": 0, "too_close_to_tell": 51}, "mean_difference": -0.437, "mean_absolute_difference_as_percent_of_the_mean_size": 44.7, "mean_absolute_difference_in_changes_between_members_as_percent_of_their_mean_size": 23.7}, "HSE06, relaxed against r²SCAN": {"on_each_member's_sign": {"agree": 13, "disagree": 0}, "on_each_pair's_order": {"agree": 42, "disagree": 0, "too_close_to_tell": 36}, "mean_difference": -0.205, "mean_absolute_difference_as_percent_of_the_mean_size": 20.2, "mean_absolute_difference_in_changes_between_members_as_percent_of_their_mean_size": 10.7}}}, {"quantity": "the mean over sites of the level (+1/−1) from the conduction edge once each charge has made the most downhill of its lowest few hops, if any, in eV", "methods_and_checks": [{"for": ["In₂O₃, in cells of 150 atoms, cooled at 30 K/ps", "In:Mg = 5:1, in cells of 145 atoms, cooled at 30 K/ps", "In:Sc = 5:1, in cells of 150 atoms, cooled at 30 K/ps", "In:Y = 5:1, in cells of 150 atoms, cooled at 30 K/ps", "In:La = 5:1, in cells of 150 atoms, cooled at 30 K/ps", "In:Si = 5:1, in cells of 155 atoms, cooled at 30 K/ps", "In:Ge = 5:1, in cells of 155 atoms, cooled at 30 K/ps", "In:Sn = 5:1, in cells of 155 atoms, cooled at 30 K/ps", "In:Hf = 5:1, in cells of 155 atoms, cooled at 30 K/ps", "In:Sb = 5:1, in cells of 160 atoms, cooled at 30 K/ps"], "about": "Plane-wave PAW DFT, in periodic amorphous cells of 52 to 72 metal atoms that a learned potential quenched and r²SCAN relaxed. r²SCAN found the structures, and the hybrids are single points there. DD-PBE0 has 1/ε∞ of exact exchange, and HISS is a double range-separated hybrid. \"HSE06, relaxed\" is no single point, but has each structure converged again in HSE06. At each charge DFT relaxed starting structures about the site, and for a full shell that stayed there a learned potential proposed more. The lowest form at the site was taken, which needn't be the lowest in the cell. Where hops were searched, it then settled, step by step, into any lower minimum that it reaches with its electrons kept, either over less than 0.2 eV or, if that minimum is no hop away, by a way no higher than its lowest hop. Values are for the settled form unless they say otherwise. Only forms with the H on metal were searched, and a hydroxyl beside trapped electrons may lie lower, as one did by 1.1 eV in r²SCAN in a cell of amorphous SnO₂. Further electrons count as the defect's if a metal within 4.2 Å of the H has a good share of them, so their trap may be a new bond beside it. Some starts at −1 moved metals, an O or the H by 1 to 3 Å to make room for one, and how fast such a form arises is unknown. The learned potential followed up only the first round of those starts, and only where that gave a new or lower form. A formation energy has the Fermi level at the conduction edge, counts O from ½O₂ and H from ½H₂ at rest, and has Kumagai and Oba's correction for a charge's images. A level (q/q′) is the Fermi level at which those charges tie. Levels are counted from the same method's conduction edge in the perfect cell, with its atoms at rest, so a negative one is in the gap and a positive one in the band. A site that has no such form, as one that traps nothing, has no value. Two sites of a cell that give the same values, as where they lead to one form, count once. The methods share their sites, so they can agree on a difference that is only the sites' scatter, and the margin is only about one standard error of a difference. A random sample of defects was repeated, across some tens of amorphous oxides of In or Sn with various other cations. From each method's conduction edge, 136 levels lay on average 0.53 eV higher in r²SCAN than in the RPA with G₀W₀'s edge, and 0.38 higher in HSE06 (20 and 14% of G₀W₀'s gap). DD-PBE0's and HISS's differed from the RPA's by 2 and 4% of it (root mean squares), though their gaps are 19 and 23% wider. None of those was a one-electron level, or that of a hydroxyl's own search. Shallow forms may ionise in a larger cell. Nothing that this method gives for defects in this film has been checked against measurements. Against six measured amorphous oxides with Sn or Mg, HSE06's gaps were on average 31% too narrow, and HISS's and DD-PBE0's 12 and 15% off (root mean squares). What follows is of the same method in oxides of In, Ga and Zn alone. We found no measured thermodynamic level or formation energy of this defect in an amorphous film, so those and their trends with composition are unchecked. In crystalline ZnO, r²SCAN makes H on an O site a shallow donor, as is observed. Five of hydrogen's harmonic wavenumbers in crystalline ZnO and In₂O₃ were 5.3% from measured ones in r²SCAN (root mean square, with the stretches' anharmonicity taken out), which just misses our bar of 5%. This defect's two were 8% low and 5% high. HSE06's gap of amorphous InGaZnO₄ is 21% under measured ones, and DD-PBE0's and HISS's are 8 to 9% over."}, {"for": ["In:Zn = 5:1, in cells of 174 atoms, cooled at 30 K/ps"], "about": "Plane-wave PAW DFT, in periodic amorphous cells of about 72 metal atoms that a learned potential quenched and r²SCAN relaxed. r²SCAN found the structures, and the hybrids are single points there. DD-PBE0 has 1/ε∞ of exact exchange, and HISS is a double range-separated hybrid. \"HSE06, relaxed\" is no single point, but has each structure converged again in HSE06. At each charge DFT relaxed starting structures about the site, and for a full shell that stayed there a learned potential proposed more. The lowest form at the site was taken, which needn't be the lowest in the cell. Where hops were searched, it then settled, step by step, into any lower minimum that it reaches with its electrons kept, either over less than 0.2 eV or, if that minimum is no hop away, by a way no higher than its lowest hop. Values are for the settled form unless they say otherwise. Only forms with the H on metal were searched, and a hydroxyl beside trapped electrons may lie lower. Further electrons count as the defect's if a metal within 4.2 Å of the H has a good share of them, so their trap may be a new bond beside it. Some starts at −1 moved metals or an O by 1 to 3 Å to make room for one, and how fast such a form arises is unknown. The learned potential followed up only the first round of those starts, and only where that gave a new or lower form. A formation energy has the Fermi level at the conduction edge, counts O from ½O₂ and H from ½H₂ at rest, and has Kumagai and Oba's correction for a charge's images. A level (q/q′) is the Fermi level at which those charges tie. Levels are counted from the same method's conduction edge in the perfect cell, with its atoms at rest, so a negative one is in the gap and a positive one in the band. A site that has no such form, as one that traps nothing, has no value. Two sites of a cell that give the same values, as where they lead to one form, count once. The methods share their sites, so they can agree on a difference that is only the sites' scatter, and the margin is only about one standard error of a difference. From each method's conduction edge, 29 levels lay on average 0.57 eV higher in r²SCAN than in the RPA with G₀W₀'s edge, and 0.40 higher in HSE06 (19 and 14% of G₀W₀'s gap). DD-PBE0's and HISS's differed from the RPA's by 2 and 5% of it (root mean squares), though their gaps are 17% wider. In a larger sample r²SCAN's offset from the RPA was about 60% greater in Ga₂O₃ than in In-rich films, and HSE06's 35% (from seven and eight levels), so both probably understate a fall in levels with Ga. Shallow forms may ionise in a larger cell, and are commonest in films with little Ga. We found no measured thermodynamic level or formation energy of this defect in an amorphous film, so those and their trends with composition are unchecked. In crystalline ZnO, r²SCAN makes H on an O site a shallow donor, as is observed. Five of hydrogen's harmonic wavenumbers in crystalline ZnO and In₂O₃ were 5.3% from measured ones in r²SCAN (root mean square, with the stretches' anharmonicity taken out), which just misses our bar of 5%. This defect's two were 8% low and 5% high. HSE06's gap of amorphous InGaZnO₄ is 21% under measured ones, and DD-PBE0's and HISS's are 8 to 9% over."}, {"for": ["In:Ti = 5:1, in cells of 155 atoms, cooled at 30 K/ps"], "about": "Plane-wave PAW DFT, in periodic amorphous cells of 52 to 72 metal atoms that a learned potential quenched and r²SCAN relaxed. r²SCAN found the structures, and the hybrids are single points there. DD-PBE0 has 1/ε∞ of exact exchange, and HISS is a double range-separated hybrid. \"HSE06, relaxed\" is no single point, but has each structure converged again in HSE06. At each charge DFT relaxed starting structures about the site, and for a full shell that stayed there a learned potential proposed more. The lowest form at the site was taken, which needn't be the lowest in the cell. Where hops were searched, it then settled, step by step, into any lower minimum that it reaches with its electrons kept, either over less than 0.2 eV or, if that minimum is no hop away, by a way no higher than its lowest hop. Values are for the settled form unless they say otherwise. No search was made for single electrons on one or two Ti ions, which r²SCAN may not hold. Only forms with the H on metal were searched, and a hydroxyl beside trapped electrons may lie lower, as one did by 1.1 eV in r²SCAN in a cell of amorphous SnO₂. Further electrons count as the defect's if a metal within 4.2 Å of the H has a good share of them, so their trap may be a new bond beside it. Some starts at −1 moved metals, an O or the H by 1 to 3 Å to make room for one, and how fast such a form arises is unknown. The learned potential followed up only the first round of those starts, and only where that gave a new or lower form. A formation energy has the Fermi level at the conduction edge, counts O from ½O₂ and H from ½H₂ at rest, and has Kumagai and Oba's correction for a charge's images. A level (q/q′) is the Fermi level at which those charges tie. Levels are counted from the same method's conduction edge in the perfect cell, with its atoms at rest, so a negative one is in the gap and a positive one in the band. A site that has no such form, as one that traps nothing, has no value. Two sites of a cell that give the same values, as where they lead to one form, count once. The methods share their sites, so they can agree on a difference that is only the sites' scatter, and the margin is only about one standard error of a difference. A random sample of defects was repeated, across some tens of amorphous oxides of In or Sn with various other cations. From each method's conduction edge, 136 levels lay on average 0.53 eV higher in r²SCAN than in the RPA with G₀W₀'s edge, and 0.38 higher in HSE06 (20 and 14% of G₀W₀'s gap). DD-PBE0's and HISS's differed from the RPA's by 2 and 4% of it (root mean squares), though their gaps are 19 and 23% wider. None of those was a one-electron level, or that of a hydroxyl's own search. Shallow forms may ionise in a larger cell. Nothing that this method gives for defects in this film has been checked against measurements. Against six measured amorphous oxides with Sn or Mg, HSE06's gaps were on average 31% too narrow, and HISS's and DD-PBE0's 12 and 15% off (root mean squares). What follows is of the same method in oxides of In, Ga and Zn alone. We found no measured thermodynamic level or formation energy of this defect in an amorphous film, so those and their trends with composition are unchecked. In crystalline ZnO, r²SCAN makes H on an O site a shallow donor, as is observed. Five of hydrogen's harmonic wavenumbers in crystalline ZnO and In₂O₃ were 5.3% from measured ones in r²SCAN (root mean square, with the stretches' anharmonicity taken out), which just misses our bar of 5%. This defect's two were 8% low and 5% high. HSE06's gap of amorphous InGaZnO₄ is 21% under measured ones, and DD-PBE0's and HISS's are 8 to 9% over."}, {"for": ["In:Nb = 5:1, in cells of 160 atoms, cooled at 30 K/ps"], "about": "Plane-wave PAW DFT, in periodic amorphous cells of 52 to 72 metal atoms that a learned potential quenched and r²SCAN relaxed. r²SCAN found the structures, and the hybrids are single points there. DD-PBE0 has 1/ε∞ of exact exchange, and HISS is a double range-separated hybrid. \"HSE06, relaxed\" is no single point, but has each structure converged again in HSE06. At each charge DFT relaxed starting structures about the site, and for a full shell that stayed there a learned potential proposed more. The lowest form at the site was taken, which needn't be the lowest in the cell. Where hops were searched, it then settled, step by step, into any lower minimum that it reaches with its electrons kept, either over less than 0.2 eV or, if that minimum is no hop away, by a way no higher than its lowest hop. Values are for the settled form unless they say otherwise. No search was made for single electrons on one or two Nb ions, which r²SCAN may not hold. Only forms with the H on metal were searched, and a hydroxyl beside trapped electrons may lie lower, as one did by 1.1 eV in r²SCAN in a cell of amorphous SnO₂. Further electrons count as the defect's if a metal within 4.2 Å of the H has a good share of them, so their trap may be a new bond beside it. Some starts at −1 moved metals, an O or the H by 1 to 3 Å to make room for one, and how fast such a form arises is unknown. The learned potential followed up only the first round of those starts, and only where that gave a new or lower form. A formation energy has the Fermi level at the conduction edge, counts O from ½O₂ and H from ½H₂ at rest, and has Kumagai and Oba's correction for a charge's images. A level (q/q′) is the Fermi level at which those charges tie. Levels are counted from the same method's conduction edge in the perfect cell, with its atoms at rest, so a negative one is in the gap and a positive one in the band. A site that has no such form, as one that traps nothing, has no value. Two sites of a cell that give the same values, as where they lead to one form, count once. The methods share their sites, so they can agree on a difference that is only the sites' scatter, and the margin is only about one standard error of a difference. A random sample of defects was repeated, across some tens of amorphous oxides of In or Sn with various other cations. From each method's conduction edge, 136 levels lay on average 0.53 eV higher in r²SCAN than in the RPA with G₀W₀'s edge, and 0.38 higher in HSE06 (20 and 14% of G₀W₀'s gap). DD-PBE0's and HISS's differed from the RPA's by 2 and 4% of it (root mean squares), though their gaps are 19 and 23% wider. None of those was a one-electron level, or that of a hydroxyl's own search. Shallow forms may ionise in a larger cell. Nothing that this method gives for defects in this film has been checked against measurements. Against six measured amorphous oxides with Sn or Mg, HSE06's gaps were on average 31% too narrow, and HISS's and DD-PBE0's 12 and 15% off (root mean squares). What follows is of the same method in oxides of In, Ga and Zn alone. We found no measured thermodynamic level or formation energy of this defect in an amorphous film, so those and their trends with composition are unchecked. In crystalline ZnO, r²SCAN makes H on an O site a shallow donor, as is observed. Five of hydrogen's harmonic wavenumbers in crystalline ZnO and In₂O₃ were 5.3% from measured ones in r²SCAN (root mean square, with the stretches' anharmonicity taken out), which just misses our bar of 5%. This defect's two were 8% low and 5% high. HSE06's gap of amorphous InGaZnO₄ is 21% under measured ones, and DD-PBE0's and HISS's are 8 to 9% over."}, {"for": ["In:Ta = 5:1, in cells of 160 atoms, cooled at 30 K/ps"], "about": "Plane-wave PAW DFT, in periodic amorphous cells of 52 to 72 metal atoms that a learned potential quenched and r²SCAN relaxed. r²SCAN found the structures, and the hybrids are single points there. DD-PBE0 has 1/ε∞ of exact exchange, and HISS is a double range-separated hybrid. \"HSE06, relaxed\" is no single point, but has each structure converged again in HSE06. At each charge DFT relaxed starting structures about the site, and for a full shell that stayed there a learned potential proposed more. The lowest form at the site was taken, which needn't be the lowest in the cell. Where hops were searched, it then settled, step by step, into any lower minimum that it reaches with its electrons kept, either over less than 0.2 eV or, if that minimum is no hop away, by a way no higher than its lowest hop. Values are for the settled form unless they say otherwise. No search was made for single electrons on one or two Ta ions, which r²SCAN may not hold. Only forms with the H on metal were searched, and a hydroxyl beside trapped electrons may lie lower, as one did by 1.1 eV in r²SCAN in a cell of amorphous SnO₂. Further electrons count as the defect's if a metal within 4.2 Å of the H has a good share of them, so their trap may be a new bond beside it. Some starts at −1 moved metals, an O or the H by 1 to 3 Å to make room for one, and how fast such a form arises is unknown. The learned potential followed up only the first round of those starts, and only where that gave a new or lower form. A formation energy has the Fermi level at the conduction edge, counts O from ½O₂ and H from ½H₂ at rest, and has Kumagai and Oba's correction for a charge's images. A level (q/q′) is the Fermi level at which those charges tie. Levels are counted from the same method's conduction edge in the perfect cell, with its atoms at rest, so a negative one is in the gap and a positive one in the band. A site that has no such form, as one that traps nothing, has no value. Two sites of a cell that give the same values, as where they lead to one form, count once. The methods share their sites, so they can agree on a difference that is only the sites' scatter, and the margin is only about one standard error of a difference. A random sample of defects was repeated, across some tens of amorphous oxides of In or Sn with various other cations. From each method's conduction edge, 136 levels lay on average 0.53 eV higher in r²SCAN than in the RPA with G₀W₀'s edge, and 0.38 higher in HSE06 (20 and 14% of G₀W₀'s gap). DD-PBE0's and HISS's differed from the RPA's by 2 and 4% of it (root mean squares), though their gaps are 19 and 23% wider. None of those was a one-electron level, or that of a hydroxyl's own search. Shallow forms may ionise in a larger cell. Nothing that this method gives for defects in this film has been checked against measurements. Against six measured amorphous oxides with Sn or Mg, HSE06's gaps were on average 31% too narrow, and HISS's and DD-PBE0's 12 and 15% off (root mean squares). What follows is of the same method in oxides of In, Ga and Zn alone. We found no measured thermodynamic level or formation energy of this defect in an amorphous film, so those and their trends with composition are unchecked. In crystalline ZnO, r²SCAN makes H on an O site a shallow donor, as is observed. Five of hydrogen's harmonic wavenumbers in crystalline ZnO and In₂O₃ were 5.3% from measured ones in r²SCAN (root mean square, with the stretches' anharmonicity taken out), which just misses our bar of 5%. This defect's two were 8% low and 5% high. HSE06's gap of amorphous InGaZnO₄ is 21% under measured ones, and DD-PBE0's and HISS's are 8 to 9% over."}, {"for": ["In:W = 5:1, in cells of 165 atoms, cooled at 30 K/ps"], "about": "Plane-wave PAW DFT, in periodic amorphous cells of 52 to 72 metal atoms that a learned potential quenched and r²SCAN relaxed. r²SCAN found the structures, and the hybrids are single points there. DD-PBE0 has 1/ε∞ of exact exchange, and HISS is a double range-separated hybrid. \"HSE06, relaxed\" is no single point, but has each structure converged again in HSE06. At each charge DFT relaxed starting structures about the site, and for a full shell that stayed there a learned potential proposed more. The lowest form at the site was taken, which needn't be the lowest in the cell. Where hops were searched, it then settled, step by step, into any lower minimum that it reaches with its electrons kept, either over less than 0.2 eV or, if that minimum is no hop away, by a way no higher than its lowest hop. Values are for the settled form unless they say otherwise. No search was made for single electrons on one or two W ions, which r²SCAN may not hold. Only forms with the H on metal were searched, and a hydroxyl beside trapped electrons may lie lower, as one did by 1.1 eV in r²SCAN in a cell of amorphous SnO₂. Further electrons count as the defect's if a metal within 4.2 Å of the H has a good share of them, so their trap may be a new bond beside it. Some starts at −1 moved metals, an O or the H by 1 to 3 Å to make room for one, and how fast such a form arises is unknown. The learned potential followed up only the first round of those starts, and only where that gave a new or lower form. A formation energy has the Fermi level at the conduction edge, counts O from ½O₂ and H from ½H₂ at rest, and has Kumagai and Oba's correction for a charge's images. A level (q/q′) is the Fermi level at which those charges tie. Levels are counted from the same method's conduction edge in the perfect cell, with its atoms at rest, so a negative one is in the gap and a positive one in the band. A site that has no such form, as one that traps nothing, has no value. Two sites of a cell that give the same values, as where they lead to one form, count once. The methods share their sites, so they can agree on a difference that is only the sites' scatter, and the margin is only about one standard error of a difference. A random sample of defects was repeated, across some tens of amorphous oxides of In or Sn with various other cations. From each method's conduction edge, 136 levels lay on average 0.53 eV higher in r²SCAN than in the RPA with G₀W₀'s edge, and 0.38 higher in HSE06 (20 and 14% of G₀W₀'s gap). DD-PBE0's and HISS's differed from the RPA's by 2 and 4% of it (root mean squares), though their gaps are 19 and 23% wider. None of those was a one-electron level, or that of a hydroxyl's own search. Shallow forms may ionise in a larger cell. Nothing that this method gives for defects in this film has been checked against measurements. Against six measured amorphous oxides with Sn or Mg, HSE06's gaps were on average 31% too narrow, and HISS's and DD-PBE0's 12 and 15% off (root mean squares). What follows is of the same method in oxides of In, Ga and Zn alone. We found no measured thermodynamic level or formation energy of this defect in an amorphous film, so those and their trends with composition are unchecked. In crystalline ZnO, r²SCAN makes H on an O site a shallow donor, as is observed. Five of hydrogen's harmonic wavenumbers in crystalline ZnO and In₂O₃ were 5.3% from measured ones in r²SCAN (root mean square, with the stretches' anharmonicity taken out), which just misses our bar of 5%. This defect's two were 8% low and 5% high. HSE06's gap of amorphous InGaZnO₄ is 21% under measured ones, and DD-PBE0's and HISS's are 8 to 9% over."}], "members": [{"member": "In₂O₃, in cells of 150 atoms, cooled at 30 K/ps", "note": "Over 9 of 12 sites, with a standard error of about 0.12. It leaves out the 1 at which r²SCAN traps nothing, and so is probably too deep for the film as a whole. At 8 of those 9 sites it rests on a form that is shallow in r²SCAN, with a filled level over the conduction edge or within 0.3 eV of it, and half or more of such forms ionised in a larger cell of an In–Ga–Zn oxide.", "r²SCAN": 1.53, "HSE06": 1.41, "DD-PBE0": 1.15, "HISS": 1.11, "HSE06, relaxed": 1.36}, {"member": "In:Mg = 5:1, in cells of 145 atoms, cooled at 30 K/ps", "note": "Over 11 of 12 sites, with a standard error of about 0.08. At 7 of those 11 sites it rests on a form that is shallow in r²SCAN, with a filled level over the conduction edge or within 0.3 eV of it, and half or more of such forms ionised in a larger cell of an In–Ga–Zn oxide.", "r²SCAN": 1.16, "HSE06": 1.04, "DD-PBE0": 0.72, "HISS": 0.71, "HSE06, relaxed": 1.0}, {"member": "In:Zn = 5:1, in cells of 174 atoms, cooled at 30 K/ps", "note": "Over 18 of 21 sites, with a standard error of about 0.06. It leaves out the 1 at which r²SCAN traps nothing, which probably lowers it. At 1 of the film's sites the form at charge −1 lies over 1 eV above another trap that its search found, and such sites raise the mean. At 17 of those 18 sites it rests on a form that is shallow in r²SCAN, with a filled level over the conduction edge or within 0.3 eV of it, and half or more of such forms ionised in a larger cell.", "r²SCAN": 1.4, "HSE06": 1.25, "DD-PBE0": 0.97, "HISS": 0.88, "HSE06, relaxed": 1.2}, {"member": "In:Sc = 5:1, in cells of 150 atoms, cooled at 30 K/ps", "note": "Over 6 of 6 sites, with a standard error of about 0.06. At 1 of the film's sites the form at charge −1 lies over 1 eV above another trap that its search found, and such sites raise the mean. At 3 of those 6 sites it rests on a form that is shallow in r²SCAN, with a filled level over the conduction edge or within 0.3 eV of it, and half or more of such forms ionised in a larger cell of an In–Ga–Zn oxide.", "r²SCAN": 1.12, "HSE06": 1.0, "DD-PBE0": 0.71, "HISS": 0.77, "HSE06, relaxed": 0.96}, {"member": "In:Y = 5:1, in cells of 150 atoms, cooled at 30 K/ps", "note": "Over 5 of 6 sites, with a standard error of about 0.09. At 2 of those 5 sites it rests on a form that is shallow in r²SCAN, with a filled level over the conduction edge or within 0.3 eV of it, and half or more of such forms ionised in a larger cell of an In–Ga–Zn oxide.", "r²SCAN": 0.87, "HSE06": 0.74, "DD-PBE0": 0.44, "HISS": 0.48, "HSE06, relaxed": 0.71}, {"member": "In:La = 5:1, in cells of 150 atoms, cooled at 30 K/ps", "note": "Over 5 of 6 sites, with a standard error of about 0.09. At 2 of those 5 sites it rests on a form that is shallow in r²SCAN, with a filled level over the conduction edge or within 0.3 eV of it, and half or more of such forms ionised in a larger cell of an In–Ga–Zn oxide.", "r²SCAN": 0.96, "HSE06": 0.86, "DD-PBE0": 0.56, "HISS": 0.61, "HSE06, relaxed": 0.82}, {"member": "In:Si = 5:1, in cells of 155 atoms, cooled at 30 K/ps", "note": "Over 12 of 12 sites, with a standard error of about 0.09. At 3 of the film's sites the form at charge −1 lies over 1 eV above another trap that its search found, and such sites raise the mean. At 10 of those 12 sites it rests on a form that is shallow in r²SCAN, with a filled level over the conduction edge or within 0.3 eV of it, and half or more of such forms ionised in a larger cell of an In–Ga–Zn oxide.", "r²SCAN": 1.25, "HSE06": 1.12, "DD-PBE0": 0.73, "HISS": 0.8, "HSE06, relaxed": 1.07}, {"member": "In:Ge = 5:1, in cells of 155 atoms, cooled at 30 K/ps", "note": "Over 10 of 12 sites, with a standard error of about 0.08. At 7 of those 10 sites it rests on a form that is shallow in r²SCAN, with a filled level over the conduction edge or within 0.3 eV of it, and half or more of such forms ionised in a larger cell of an In–Ga–Zn oxide.", "r²SCAN": 1.2, "HSE06": 1.05, "DD-PBE0": 0.7, "HISS": 0.63, "HSE06, relaxed": 1.01}, {"member": "In:Sn = 5:1, in cells of 155 atoms, cooled at 30 K/ps", "note": "Over 11 of 12 sites, with a standard error of about 0.11. It leaves out the 1 at which r²SCAN traps nothing, which probably lowers it. At 2 of the film's sites the form at charge −1 lies over 1 eV above another trap that its search found, and such sites raise the mean. At 10 of those 11 sites it rests on a form that is shallow in r²SCAN, with a filled level over the conduction edge or within 0.3 eV of it, and half or more of such forms ionised in a larger cell of an In–Ga–Zn oxide.", "r²SCAN": 1.55, "HSE06": 1.43, "DD-PBE0": 1.16, "HISS": 1.08, "HSE06, relaxed": 1.38}, {"member": "In:Ti = 5:1, in cells of 155 atoms, cooled at 30 K/ps", "note": "Over 12 of 12 sites, with a standard error of about 0.07. At 2 of those 12 sites it rests on a form that is shallow in r²SCAN, with a filled level over the conduction edge or within 0.3 eV of it, and half or more of such forms ionised in a larger cell of an In–Ga–Zn oxide.", "r²SCAN": 0.78, "HSE06": 0.64, "DD-PBE0": 0.35, "HISS": 0.35}, {"member": "In:Hf = 5:1, in cells of 155 atoms, cooled at 30 K/ps", "note": "Over 10 of 12 sites, with a standard error of about 0.10. At 4 of those 10 sites it rests on a form that is shallow in r²SCAN, with a filled level over the conduction edge or within 0.3 eV of it, and half or more of such forms ionised in a larger cell of an In–Ga–Zn oxide.", "r²SCAN": 0.88, "HSE06": 0.73, "DD-PBE0": 0.44, "HISS": 0.42, "HSE06, relaxed": 0.69}, {"member": "In:Sb = 5:1, in cells of 160 atoms, cooled at 30 K/ps", "note": "Over 6 of 6 sites, with a standard error of about 0.07. At 3 of those 6 sites it rests on a form that is shallow in r²SCAN, with a filled level over the conduction edge or within 0.3 eV of it, and half or more of such forms ionised in a larger cell of an In–Ga–Zn oxide.", "r²SCAN": 1.27, "HSE06": 1.15, "DD-PBE0": 0.84, "HISS": 0.76, "HSE06, relaxed": 1.1}, {"member": "In:Nb = 5:1, in cells of 160 atoms, cooled at 30 K/ps", "note": "Over 5 of 6 sites, with a standard error of about 0.11. At 2 of those 5 sites it rests on a form that is shallow in r²SCAN, with a filled level over the conduction edge or within 0.3 eV of it, and half or more of such forms ionised in a larger cell of an In–Ga–Zn oxide.", "r²SCAN": 1.08, "HSE06": 0.93, "DD-PBE0": 0.64, "HISS": 0.65, "HSE06, relaxed": 0.89}, {"member": "In:Ta = 5:1, in cells of 160 atoms, cooled at 30 K/ps", "note": "Over 6 of 6 sites, with a standard error of about 0.07.", "r²SCAN": 0.89, "HSE06": 0.7, "DD-PBE0": 0.4, "HISS": 0.36, "HSE06, relaxed": 0.66}, {"member": "In:W = 5:1, in cells of 165 atoms, cooled at 30 K/ps", "note": "Over 12 of 12 sites, with a standard error of about 0.06. At 3 of those 12 sites it rests on a form that is shallow in r²SCAN, with a filled level over the conduction edge or within 0.3 eV of it, and half or more of such forms ionised in a larger cell of an In–Ga–Zn oxide.", "r²SCAN": 0.67, "HSE06": 0.51, "DD-PBE0": 0.16, "HISS": 0.21}], "agreement": {"margin": 0.17, "all methods": {"on_each_member's_sign": {"agree": 14, "disagree": 0, "too_close_to_tell": 1}, "on_each_pair's_order": {"agree": 64, "disagree": 0, "too_close_to_tell": 41}}, "HSE06 against r²SCAN": {"on_each_member's_sign": {"agree": 15, "disagree": 0}, "on_each_pair's_order": {"agree": 74, "disagree": 0, "too_close_to_tell": 31}, "mean_difference": -0.137, "mean_absolute_difference_as_percent_of_the_mean_size": 12.3, "mean_absolute_difference_in_changes_between_members_as_percent_of_their_mean_size": 7.9}, "DD-PBE0 against r²SCAN": {"on_each_member's_sign": {"agree": 14, "disagree": 0, "too_close_to_tell": 1}, "on_each_pair's_order": {"agree": 71, "disagree": 0, "too_close_to_tell": 34}, "mean_difference": -0.443, "mean_absolute_difference_as_percent_of_the_mean_size": 40.0, "mean_absolute_difference_in_changes_between_members_as_percent_of_their_mean_size": 15.6}, "HISS against r²SCAN": {"on_each_member's_sign": {"agree": 15, "disagree": 0}, "on_each_pair's_order": {"agree": 65, "disagree": 0, "too_close_to_tell": 40}, "mean_difference": -0.453, "mean_absolute_difference_as_percent_of_the_mean_size": 40.9, "mean_absolute_difference_in_changes_between_members_as_percent_of_their_mean_size": 23.1}, "HSE06, relaxed against r²SCAN": {"on_each_member's_sign": {"agree": 13, "disagree": 0}, "on_each_pair's_order": {"agree": 51, "disagree": 0, "too_close_to_tell": 27}, "mean_difference": -0.178, "mean_absolute_difference_as_percent_of_the_mean_size": 15.2, "mean_absolute_difference_in_changes_between_members_as_percent_of_their_mean_size": 9.3}}}, {"quantity": "the mean over sites of the formation energy at charge −1, in eV", "methods_and_checks": [{"for": ["In₂O₃, in cells of 150 atoms, cooled at 30 K/ps", "In:Mg = 5:1, in cells of 145 atoms, cooled at 30 K/ps", "In:Sc = 5:1, in cells of 150 atoms, cooled at 30 K/ps", "In:Y = 5:1, in cells of 150 atoms, cooled at 30 K/ps", "In:La = 5:1, in cells of 150 atoms, cooled at 30 K/ps", "In:Si = 5:1, in cells of 155 atoms, cooled at 30 K/ps", "In:Ge = 5:1, in cells of 155 atoms, cooled at 30 K/ps", "In:Sn = 5:1, in cells of 155 atoms, cooled at 30 K/ps", "In:Hf = 5:1, in cells of 155 atoms, cooled at 30 K/ps", "In:Sb = 5:1, in cells of 160 atoms, cooled at 30 K/ps"], "about": "Plane-wave PAW DFT, in periodic amorphous cells of 52 to 72 metal atoms that a learned potential quenched and r²SCAN relaxed. r²SCAN found the structures, and the hybrids are single points there. DD-PBE0 has 1/ε∞ of exact exchange, and HISS is a double range-separated hybrid. \"HSE06, relaxed\" is no single point, but has each structure converged again in HSE06. At each charge DFT relaxed starting structures about the site, and for a full shell that stayed there a learned potential proposed more. The lowest form at the site was taken, which needn't be the lowest in the cell. Where hops were searched, it then settled, step by step, into any lower minimum that it reaches with its electrons kept, either over less than 0.2 eV or, if that minimum is no hop away, by a way no higher than its lowest hop. Values are for the settled form unless they say otherwise. Only forms with the H on metal were searched, and a hydroxyl beside trapped electrons may lie lower, as one did by 1.1 eV in r²SCAN in a cell of amorphous SnO₂. Further electrons count as the defect's if a metal within 4.2 Å of the H has a good share of them, so their trap may be a new bond beside it. Some starts at −1 moved metals, an O or the H by 1 to 3 Å to make room for one, and how fast such a form arises is unknown. The learned potential followed up only the first round of those starts, and only where that gave a new or lower form. A formation energy has the Fermi level at the conduction edge, counts O from ½O₂ and H from ½H₂ at rest, and has Kumagai and Oba's correction for a charge's images. A level (q/q′) is the Fermi level at which those charges tie. Levels are counted from the same method's conduction edge in the perfect cell, with its atoms at rest, so a negative one is in the gap and a positive one in the band. A site that has no such form, as one that traps nothing, has no value. Two sites of a cell that give the same values, as where they lead to one form, count once. The methods share their sites, so they can agree on a difference that is only the sites' scatter, and the margin is only about one standard error of a difference. A random sample of defects was repeated, across some tens of amorphous oxides of In or Sn with various other cations. From each method's conduction edge, 136 levels lay on average 0.53 eV higher in r²SCAN than in the RPA with G₀W₀'s edge, and 0.38 higher in HSE06 (20 and 14% of G₀W₀'s gap). DD-PBE0's and HISS's differed from the RPA's by 2 and 4% of it (root mean squares), though their gaps are 19 and 23% wider. None of those was a one-electron level, or that of a hydroxyl's own search. Shallow forms may ionise in a larger cell. Nothing that this method gives for defects in this film has been checked against measurements. Against six measured amorphous oxides with Sn or Mg, HSE06's gaps were on average 31% too narrow, and HISS's and DD-PBE0's 12 and 15% off (root mean squares). What follows is of the same method in oxides of In, Ga and Zn alone. We found no measured thermodynamic level or formation energy of this defect in an amorphous film, so those and their trends with composition are unchecked. In crystalline ZnO, r²SCAN makes H on an O site a shallow donor, as is observed. Five of hydrogen's harmonic wavenumbers in crystalline ZnO and In₂O₃ were 5.3% from measured ones in r²SCAN (root mean square, with the stretches' anharmonicity taken out), which just misses our bar of 5%. This defect's two were 8% low and 5% high. HSE06's gap of amorphous InGaZnO₄ is 21% under measured ones, and DD-PBE0's and HISS's are 8 to 9% over."}, {"for": ["In:Zn = 5:1, in cells of 174 atoms, cooled at 30 K/ps"], "about": "Plane-wave PAW DFT, in periodic amorphous cells of about 72 metal atoms that a learned potential quenched and r²SCAN relaxed. r²SCAN found the structures, and the hybrids are single points there. DD-PBE0 has 1/ε∞ of exact exchange, and HISS is a double range-separated hybrid. \"HSE06, relaxed\" is no single point, but has each structure converged again in HSE06. At each charge DFT relaxed starting structures about the site, and for a full shell that stayed there a learned potential proposed more. The lowest form at the site was taken, which needn't be the lowest in the cell. Where hops were searched, it then settled, step by step, into any lower minimum that it reaches with its electrons kept, either over less than 0.2 eV or, if that minimum is no hop away, by a way no higher than its lowest hop. Values are for the settled form unless they say otherwise. Only forms with the H on metal were searched, and a hydroxyl beside trapped electrons may lie lower. Further electrons count as the defect's if a metal within 4.2 Å of the H has a good share of them, so their trap may be a new bond beside it. Some starts at −1 moved metals or an O by 1 to 3 Å to make room for one, and how fast such a form arises is unknown. The learned potential followed up only the first round of those starts, and only where that gave a new or lower form. A formation energy has the Fermi level at the conduction edge, counts O from ½O₂ and H from ½H₂ at rest, and has Kumagai and Oba's correction for a charge's images. A level (q/q′) is the Fermi level at which those charges tie. Levels are counted from the same method's conduction edge in the perfect cell, with its atoms at rest, so a negative one is in the gap and a positive one in the band. A site that has no such form, as one that traps nothing, has no value. Two sites of a cell that give the same values, as where they lead to one form, count once. The methods share their sites, so they can agree on a difference that is only the sites' scatter, and the margin is only about one standard error of a difference. From each method's conduction edge, 29 levels lay on average 0.57 eV higher in r²SCAN than in the RPA with G₀W₀'s edge, and 0.40 higher in HSE06 (19 and 14% of G₀W₀'s gap). DD-PBE0's and HISS's differed from the RPA's by 2 and 5% of it (root mean squares), though their gaps are 17% wider. In a larger sample r²SCAN's offset from the RPA was about 60% greater in Ga₂O₃ than in In-rich films, and HSE06's 35% (from seven and eight levels), so both probably understate a fall in levels with Ga. Shallow forms may ionise in a larger cell, and are commonest in films with little Ga. We found no measured thermodynamic level or formation energy of this defect in an amorphous film, so those and their trends with composition are unchecked. In crystalline ZnO, r²SCAN makes H on an O site a shallow donor, as is observed. Five of hydrogen's harmonic wavenumbers in crystalline ZnO and In₂O₃ were 5.3% from measured ones in r²SCAN (root mean square, with the stretches' anharmonicity taken out), which just misses our bar of 5%. This defect's two were 8% low and 5% high. HSE06's gap of amorphous InGaZnO₄ is 21% under measured ones, and DD-PBE0's and HISS's are 8 to 9% over."}, {"for": ["In:Ti = 5:1, in cells of 155 atoms, cooled at 30 K/ps"], "about": "Plane-wave PAW DFT, in periodic amorphous cells of 52 to 72 metal atoms that a learned potential quenched and r²SCAN relaxed. r²SCAN found the structures, and the hybrids are single points there. DD-PBE0 has 1/ε∞ of exact exchange, and HISS is a double range-separated hybrid. \"HSE06, relaxed\" is no single point, but has each structure converged again in HSE06. At each charge DFT relaxed starting structures about the site, and for a full shell that stayed there a learned potential proposed more. The lowest form at the site was taken, which needn't be the lowest in the cell. Where hops were searched, it then settled, step by step, into any lower minimum that it reaches with its electrons kept, either over less than 0.2 eV or, if that minimum is no hop away, by a way no higher than its lowest hop. Values are for the settled form unless they say otherwise. No search was made for single electrons on one or two Ti ions, which r²SCAN may not hold. Only forms with the H on metal were searched, and a hydroxyl beside trapped electrons may lie lower, as one did by 1.1 eV in r²SCAN in a cell of amorphous SnO₂. Further electrons count as the defect's if a metal within 4.2 Å of the H has a good share of them, so their trap may be a new bond beside it. Some starts at −1 moved metals, an O or the H by 1 to 3 Å to make room for one, and how fast such a form arises is unknown. The learned potential followed up only the first round of those starts, and only where that gave a new or lower form. A formation energy has the Fermi level at the conduction edge, counts O from ½O₂ and H from ½H₂ at rest, and has Kumagai and Oba's correction for a charge's images. A level (q/q′) is the Fermi level at which those charges tie. Levels are counted from the same method's conduction edge in the perfect cell, with its atoms at rest, so a negative one is in the gap and a positive one in the band. A site that has no such form, as one that traps nothing, has no value. Two sites of a cell that give the same values, as where they lead to one form, count once. The methods share their sites, so they can agree on a difference that is only the sites' scatter, and the margin is only about one standard error of a difference. A random sample of defects was repeated, across some tens of amorphous oxides of In or Sn with various other cations. From each method's conduction edge, 136 levels lay on average 0.53 eV higher in r²SCAN than in the RPA with G₀W₀'s edge, and 0.38 higher in HSE06 (20 and 14% of G₀W₀'s gap). DD-PBE0's and HISS's differed from the RPA's by 2 and 4% of it (root mean squares), though their gaps are 19 and 23% wider. None of those was a one-electron level, or that of a hydroxyl's own search. Shallow forms may ionise in a larger cell. Nothing that this method gives for defects in this film has been checked against measurements. Against six measured amorphous oxides with Sn or Mg, HSE06's gaps were on average 31% too narrow, and HISS's and DD-PBE0's 12 and 15% off (root mean squares). What follows is of the same method in oxides of In, Ga and Zn alone. We found no measured thermodynamic level or formation energy of this defect in an amorphous film, so those and their trends with composition are unchecked. In crystalline ZnO, r²SCAN makes H on an O site a shallow donor, as is observed. Five of hydrogen's harmonic wavenumbers in crystalline ZnO and In₂O₃ were 5.3% from measured ones in r²SCAN (root mean square, with the stretches' anharmonicity taken out), which just misses our bar of 5%. This defect's two were 8% low and 5% high. HSE06's gap of amorphous InGaZnO₄ is 21% under measured ones, and DD-PBE0's and HISS's are 8 to 9% over."}, {"for": ["In:Nb = 5:1, in cells of 160 atoms, cooled at 30 K/ps"], "about": "Plane-wave PAW DFT, in periodic amorphous cells of 52 to 72 metal atoms that a learned potential quenched and r²SCAN relaxed. r²SCAN found the structures, and the hybrids are single points there. DD-PBE0 has 1/ε∞ of exact exchange, and HISS is a double range-separated hybrid. \"HSE06, relaxed\" is no single point, but has each structure converged again in HSE06. At each charge DFT relaxed starting structures about the site, and for a full shell that stayed there a learned potential proposed more. The lowest form at the site was taken, which needn't be the lowest in the cell. Where hops were searched, it then settled, step by step, into any lower minimum that it reaches with its electrons kept, either over less than 0.2 eV or, if that minimum is no hop away, by a way no higher than its lowest hop. Values are for the settled form unless they say otherwise. No search was made for single electrons on one or two Nb ions, which r²SCAN may not hold. Only forms with the H on metal were searched, and a hydroxyl beside trapped electrons may lie lower, as one did by 1.1 eV in r²SCAN in a cell of amorphous SnO₂. Further electrons count as the defect's if a metal within 4.2 Å of the H has a good share of them, so their trap may be a new bond beside it. Some starts at −1 moved metals, an O or the H by 1 to 3 Å to make room for one, and how fast such a form arises is unknown. The learned potential followed up only the first round of those starts, and only where that gave a new or lower form. A formation energy has the Fermi level at the conduction edge, counts O from ½O₂ and H from ½H₂ at rest, and has Kumagai and Oba's correction for a charge's images. A level (q/q′) is the Fermi level at which those charges tie. Levels are counted from the same method's conduction edge in the perfect cell, with its atoms at rest, so a negative one is in the gap and a positive one in the band. A site that has no such form, as one that traps nothing, has no value. Two sites of a cell that give the same values, as where they lead to one form, count once. The methods share their sites, so they can agree on a difference that is only the sites' scatter, and the margin is only about one standard error of a difference. A random sample of defects was repeated, across some tens of amorphous oxides of In or Sn with various other cations. From each method's conduction edge, 136 levels lay on average 0.53 eV higher in r²SCAN than in the RPA with G₀W₀'s edge, and 0.38 higher in HSE06 (20 and 14% of G₀W₀'s gap). DD-PBE0's and HISS's differed from the RPA's by 2 and 4% of it (root mean squares), though their gaps are 19 and 23% wider. None of those was a one-electron level, or that of a hydroxyl's own search. Shallow forms may ionise in a larger cell. Nothing that this method gives for defects in this film has been checked against measurements. Against six measured amorphous oxides with Sn or Mg, HSE06's gaps were on average 31% too narrow, and HISS's and DD-PBE0's 12 and 15% off (root mean squares). What follows is of the same method in oxides of In, Ga and Zn alone. We found no measured thermodynamic level or formation energy of this defect in an amorphous film, so those and their trends with composition are unchecked. In crystalline ZnO, r²SCAN makes H on an O site a shallow donor, as is observed. Five of hydrogen's harmonic wavenumbers in crystalline ZnO and In₂O₃ were 5.3% from measured ones in r²SCAN (root mean square, with the stretches' anharmonicity taken out), which just misses our bar of 5%. This defect's two were 8% low and 5% high. HSE06's gap of amorphous InGaZnO₄ is 21% under measured ones, and DD-PBE0's and HISS's are 8 to 9% over."}, {"for": ["In:Ta = 5:1, in cells of 160 atoms, cooled at 30 K/ps"], "about": "Plane-wave PAW DFT, in periodic amorphous cells of 52 to 72 metal atoms that a learned potential quenched and r²SCAN relaxed. r²SCAN found the structures, and the hybrids are single points there. DD-PBE0 has 1/ε∞ of exact exchange, and HISS is a double range-separated hybrid. \"HSE06, relaxed\" is no single point, but has each structure converged again in HSE06. At each charge DFT relaxed starting structures about the site, and for a full shell that stayed there a learned potential proposed more. The lowest form at the site was taken, which needn't be the lowest in the cell. Where hops were searched, it then settled, step by step, into any lower minimum that it reaches with its electrons kept, either over less than 0.2 eV or, if that minimum is no hop away, by a way no higher than its lowest hop. Values are for the settled form unless they say otherwise. No search was made for single electrons on one or two Ta ions, which r²SCAN may not hold. Only forms with the H on metal were searched, and a hydroxyl beside trapped electrons may lie lower, as one did by 1.1 eV in r²SCAN in a cell of amorphous SnO₂. Further electrons count as the defect's if a metal within 4.2 Å of the H has a good share of them, so their trap may be a new bond beside it. Some starts at −1 moved metals, an O or the H by 1 to 3 Å to make room for one, and how fast such a form arises is unknown. The learned potential followed up only the first round of those starts, and only where that gave a new or lower form. A formation energy has the Fermi level at the conduction edge, counts O from ½O₂ and H from ½H₂ at rest, and has Kumagai and Oba's correction for a charge's images. A level (q/q′) is the Fermi level at which those charges tie. Levels are counted from the same method's conduction edge in the perfect cell, with its atoms at rest, so a negative one is in the gap and a positive one in the band. A site that has no such form, as one that traps nothing, has no value. Two sites of a cell that give the same values, as where they lead to one form, count once. The methods share their sites, so they can agree on a difference that is only the sites' scatter, and the margin is only about one standard error of a difference. A random sample of defects was repeated, across some tens of amorphous oxides of In or Sn with various other cations. From each method's conduction edge, 136 levels lay on average 0.53 eV higher in r²SCAN than in the RPA with G₀W₀'s edge, and 0.38 higher in HSE06 (20 and 14% of G₀W₀'s gap). DD-PBE0's and HISS's differed from the RPA's by 2 and 4% of it (root mean squares), though their gaps are 19 and 23% wider. None of those was a one-electron level, or that of a hydroxyl's own search. Shallow forms may ionise in a larger cell. Nothing that this method gives for defects in this film has been checked against measurements. Against six measured amorphous oxides with Sn or Mg, HSE06's gaps were on average 31% too narrow, and HISS's and DD-PBE0's 12 and 15% off (root mean squares). What follows is of the same method in oxides of In, Ga and Zn alone. We found no measured thermodynamic level or formation energy of this defect in an amorphous film, so those and their trends with composition are unchecked. In crystalline ZnO, r²SCAN makes H on an O site a shallow donor, as is observed. Five of hydrogen's harmonic wavenumbers in crystalline ZnO and In₂O₃ were 5.3% from measured ones in r²SCAN (root mean square, with the stretches' anharmonicity taken out), which just misses our bar of 5%. This defect's two were 8% low and 5% high. HSE06's gap of amorphous InGaZnO₄ is 21% under measured ones, and DD-PBE0's and HISS's are 8 to 9% over."}, {"for": ["In:W = 5:1, in cells of 165 atoms, cooled at 30 K/ps"], "about": "Plane-wave PAW DFT, in periodic amorphous cells of 52 to 72 metal atoms that a learned potential quenched and r²SCAN relaxed. r²SCAN found the structures, and the hybrids are single points there. DD-PBE0 has 1/ε∞ of exact exchange, and HISS is a double range-separated hybrid. \"HSE06, relaxed\" is no single point, but has each structure converged again in HSE06. At each charge DFT relaxed starting structures about the site, and for a full shell that stayed there a learned potential proposed more. The lowest form at the site was taken, which needn't be the lowest in the cell. Where hops were searched, it then settled, step by step, into any lower minimum that it reaches with its electrons kept, either over less than 0.2 eV or, if that minimum is no hop away, by a way no higher than its lowest hop. Values are for the settled form unless they say otherwise. No search was made for single electrons on one or two W ions, which r²SCAN may not hold. Only forms with the H on metal were searched, and a hydroxyl beside trapped electrons may lie lower, as one did by 1.1 eV in r²SCAN in a cell of amorphous SnO₂. Further electrons count as the defect's if a metal within 4.2 Å of the H has a good share of them, so their trap may be a new bond beside it. Some starts at −1 moved metals, an O or the H by 1 to 3 Å to make room for one, and how fast such a form arises is unknown. The learned potential followed up only the first round of those starts, and only where that gave a new or lower form. A formation energy has the Fermi level at the conduction edge, counts O from ½O₂ and H from ½H₂ at rest, and has Kumagai and Oba's correction for a charge's images. A level (q/q′) is the Fermi level at which those charges tie. Levels are counted from the same method's conduction edge in the perfect cell, with its atoms at rest, so a negative one is in the gap and a positive one in the band. A site that has no such form, as one that traps nothing, has no value. Two sites of a cell that give the same values, as where they lead to one form, count once. The methods share their sites, so they can agree on a difference that is only the sites' scatter, and the margin is only about one standard error of a difference. A random sample of defects was repeated, across some tens of amorphous oxides of In or Sn with various other cations. From each method's conduction edge, 136 levels lay on average 0.53 eV higher in r²SCAN than in the RPA with G₀W₀'s edge, and 0.38 higher in HSE06 (20 and 14% of G₀W₀'s gap). DD-PBE0's and HISS's differed from the RPA's by 2 and 4% of it (root mean squares), though their gaps are 19 and 23% wider. None of those was a one-electron level, or that of a hydroxyl's own search. Shallow forms may ionise in a larger cell. Nothing that this method gives for defects in this film has been checked against measurements. Against six measured amorphous oxides with Sn or Mg, HSE06's gaps were on average 31% too narrow, and HISS's and DD-PBE0's 12 and 15% off (root mean squares). What follows is of the same method in oxides of In, Ga and Zn alone. We found no measured thermodynamic level or formation energy of this defect in an amorphous film, so those and their trends with composition are unchecked. In crystalline ZnO, r²SCAN makes H on an O site a shallow donor, as is observed. Five of hydrogen's harmonic wavenumbers in crystalline ZnO and In₂O₃ were 5.3% from measured ones in r²SCAN (root mean square, with the stretches' anharmonicity taken out), which just misses our bar of 5%. This defect's two were 8% low and 5% high. HSE06's gap of amorphous InGaZnO₄ is 21% under measured ones, and DD-PBE0's and HISS's are 8 to 9% over."}], "members": [{"member": "In₂O₃, in cells of 150 atoms, cooled at 30 K/ps", "note": "Over 9 of 12 sites, with a standard error of about 0.28. At 8 of those 9 sites it rests on a form that is shallow in r²SCAN, with a filled level over the conduction edge or within 0.3 eV of it, and half or more of such forms ionised in a larger cell of an In–Ga–Zn oxide.", "r²SCAN": 5.25, "HSE06": 4.92, "DD-PBE0": 4.66, "HISS": 4.99, "HSE06, relaxed": 4.85}, {"member": "In:Mg = 5:1, in cells of 145 atoms, cooled at 30 K/ps", "note": "Over 12 of 12 sites, with a standard error of about 0.18. At 8 of those 12 sites it rests on a form that is shallow in r²SCAN, with a filled level over the conduction edge or within 0.3 eV of it, and half or more of such forms ionised in a larger cell of an In–Ga–Zn oxide.", "r²SCAN": 5.12, "HSE06": 4.73, "DD-PBE0": 4.43, "HISS": 4.75, "HSE06, relaxed": 4.67}, {"member": "In:Zn = 5:1, in cells of 174 atoms, cooled at 30 K/ps", "note": "Over 19 of 21 sites, with a standard error of about 0.12. At 1 of the film's sites the form at charge −1 lies over 1 eV above another trap that its search found, and such sites raise the mean. At 17 of those 19 sites it rests on a form that is shallow in r²SCAN, with a filled level over the conduction edge or within 0.3 eV of it, and half or more of such forms ionised in a larger cell.", "r²SCAN": 4.93, "HSE06": 4.55, "DD-PBE0": 4.28, "HISS": 4.55, "HSE06, relaxed": 4.49}, {"member": "In:Sc = 5:1, in cells of 150 atoms, cooled at 30 K/ps", "note": "Over 6 of 6 sites, with a standard error of about 0.21. At 1 of the film's sites the form at charge −1 lies over 1 eV above another trap that its search found, and such sites raise the mean. At 3 of those 6 sites it rests on a form that is shallow in r²SCAN, with a filled level over the conduction edge or within 0.3 eV of it, and half or more of such forms ionised in a larger cell of an In–Ga–Zn oxide.", "r²SCAN": 5.23, "HSE06": 4.89, "DD-PBE0": 4.6, "HISS": 5.03, "HSE06, relaxed": 4.82}, {"member": "In:Y = 5:1, in cells of 150 atoms, cooled at 30 K/ps", "note": "Over 5 of 6 sites, with a standard error of about 0.13. At 2 of those 5 sites it rests on a form that is shallow in r²SCAN, with a filled level over the conduction edge or within 0.3 eV of it, and half or more of such forms ionised in a larger cell of an In–Ga–Zn oxide.", "r²SCAN": 4.96, "HSE06": 4.64, "DD-PBE0": 4.34, "HISS": 4.78, "HSE06, relaxed": 4.59}, {"member": "In:La = 5:1, in cells of 150 atoms, cooled at 30 K/ps", "note": "Over 5 of 6 sites, with a standard error of about 0.22. At 2 of those 5 sites it rests on a form that is shallow in r²SCAN, with a filled level over the conduction edge or within 0.3 eV of it, and half or more of such forms ionised in a larger cell of an In–Ga–Zn oxide.", "r²SCAN": 4.7, "HSE06": 4.38, "DD-PBE0": 4.09, "HISS": 4.49, "HSE06, relaxed": 4.34}, {"member": "In:Si = 5:1, in cells of 155 atoms, cooled at 30 K/ps", "note": "Over 12 of 12 sites, with a standard error of about 0.21. At 3 of the film's sites the form at charge −1 lies over 1 eV above another trap that its search found, and such sites raise the mean. At 10 of those 12 sites it rests on a form that is shallow in r²SCAN, with a filled level over the conduction edge or within 0.3 eV of it, and half or more of such forms ionised in a larger cell of an In–Ga–Zn oxide.", "r²SCAN": 5.17, "HSE06": 4.81, "DD-PBE0": 4.47, "HISS": 4.89, "HSE06, relaxed": 4.75}, {"member": "In:Ge = 5:1, in cells of 155 atoms, cooled at 30 K/ps", "note": "Over 10 of 12 sites, with a standard error of about 0.16. At 7 of those 10 sites it rests on a form that is shallow in r²SCAN, with a filled level over the conduction edge or within 0.3 eV of it, and half or more of such forms ionised in a larger cell of an In–Ga–Zn oxide.", "r²SCAN": 4.65, "HSE06": 4.28, "DD-PBE0": 3.96, "HISS": 4.25, "HSE06, relaxed": 4.23}, {"member": "In:Sn = 5:1, in cells of 155 atoms, cooled at 30 K/ps", "note": "Over 11 of 12 sites, with a standard error of about 0.19. At 2 of the film's sites the form at charge −1 lies over 1 eV above another trap that its search found, and such sites raise the mean. At 10 of those 11 sites it rests on a form that is shallow in r²SCAN, with a filled level over the conduction edge or within 0.3 eV of it, and half or more of such forms ionised in a larger cell of an In–Ga–Zn oxide.", "r²SCAN": 5.46, "HSE06": 5.07, "DD-PBE0": 4.8, "HISS": 5.08, "HSE06, relaxed": 5.01}, {"member": "In:Ti = 5:1, in cells of 155 atoms, cooled at 30 K/ps", "note": "Over 12 of 12 sites, with a standard error of about 0.16. At 2 of those 12 sites it rests on a form that is shallow in r²SCAN, with a filled level over the conduction edge or within 0.3 eV of it, and half or more of such forms ionised in a larger cell of an In–Ga–Zn oxide.", "r²SCAN": 4.51, "HSE06": 4.18, "DD-PBE0": 3.89, "HISS": 4.27}, {"member": "In:Hf = 5:1, in cells of 155 atoms, cooled at 30 K/ps", "note": "Over 11 of 12 sites, with a standard error of about 0.20. At 5 of those 11 sites it rests on a form that is shallow in r²SCAN, with a filled level over the conduction edge or within 0.3 eV of it, and half or more of such forms ionised in a larger cell of an In–Ga–Zn oxide.", "r²SCAN": 4.75, "HSE06": 4.36, "DD-PBE0": 4.07, "HISS": 4.41, "HSE06, relaxed": 4.31}, {"member": "In:Sb = 5:1, in cells of 160 atoms, cooled at 30 K/ps", "note": "Over 6 of 6 sites, with a standard error of about 0.10. At 3 of those 6 sites it rests on a form that is shallow in r²SCAN, with a filled level over the conduction edge or within 0.3 eV of it, and half or more of such forms ionised in a larger cell of an In–Ga–Zn oxide.", "r²SCAN": 4.57, "HSE06": 4.24, "DD-PBE0": 3.94, "HISS": 4.22, "HSE06, relaxed": 4.19}, {"member": "In:Nb = 5:1, in cells of 160 atoms, cooled at 30 K/ps", "note": "Over 5 of 6 sites, with a standard error of about 0.17. At 2 of those 5 sites it rests on a form that is shallow in r²SCAN, with a filled level over the conduction edge or within 0.3 eV of it, and half or more of such forms ionised in a larger cell of an In–Ga–Zn oxide.", "r²SCAN": 4.66, "HSE06": 4.38, "DD-PBE0": 4.09, "HISS": 4.55, "HSE06, relaxed": 4.34}, {"member": "In:Ta = 5:1, in cells of 160 atoms, cooled at 30 K/ps", "note": "Over 6 of 6 sites, with a standard error of about 0.20.", "HSE06": 4.37, "DD-PBE0": 4.08, "HISS": 4.35, "HSE06, relaxed": 4.32}, {"member": "In:W = 5:1, in cells of 165 atoms, cooled at 30 K/ps", "note": "Over 11 of 12 sites, with a standard error of about 0.11. At 3 of those 11 sites it rests on a form that is shallow in r²SCAN, with a filled level over the conduction edge or within 0.3 eV of it, and half or more of such forms ionised in a larger cell of an In–Ga–Zn oxide.", "r²SCAN": 4.35, "HSE06": 3.95, "DD-PBE0": 3.63, "HISS": 4.04, "HSE06, relaxed": 3.91}]}, {"quantity": "the mean over sites of the trapped electrons' Kohn–Sham level, where it's the highest filled one, at charge −1, from the conduction edge, in eV", "methods_and_checks": [{"for": ["In₂O₃, in cells of 150 atoms, cooled at 30 K/ps", "In:Mg = 5:1, in cells of 145 atoms, cooled at 30 K/ps", "In:Sc = 5:1, in cells of 150 atoms, cooled at 30 K/ps", "In:Y = 5:1, in cells of 150 atoms, cooled at 30 K/ps", "In:La = 5:1, in cells of 150 atoms, cooled at 30 K/ps", "In:Si = 5:1, in cells of 155 atoms, cooled at 30 K/ps", "In:Ge = 5:1, in cells of 155 atoms, cooled at 30 K/ps", "In:Sn = 5:1, in cells of 155 atoms, cooled at 30 K/ps", "In:Hf = 5:1, in cells of 155 atoms, cooled at 30 K/ps", "In:Sb = 5:1, in cells of 160 atoms, cooled at 30 K/ps"], "about": "Plane-wave PAW DFT, in periodic amorphous cells of 52 to 72 metal atoms that a learned potential quenched and r²SCAN relaxed. r²SCAN found the structures, and the hybrids are single points there. DD-PBE0 has 1/ε∞ of exact exchange, and HISS is a double range-separated hybrid. \"HSE06, relaxed\" is no single point, but has each structure converged again in HSE06. At each charge DFT relaxed starting structures about the site, and for a full shell that stayed there a learned potential proposed more. The lowest form at the site was taken, which needn't be the lowest in the cell. Where hops were searched, it then settled, step by step, into any lower minimum that it reaches with its electrons kept, either over less than 0.2 eV or, if that minimum is no hop away, by a way no higher than its lowest hop. Values are for the settled form unless they say otherwise. Only forms with the H on metal were searched, and a hydroxyl beside trapped electrons may lie lower, as one did by 1.1 eV in r²SCAN in a cell of amorphous SnO₂. Further electrons count as the defect's if a metal within 4.2 Å of the H has a good share of them, so their trap may be a new bond beside it. Some starts at −1 moved metals, an O or the H by 1 to 3 Å to make room for one, and how fast such a form arises is unknown. The learned potential followed up only the first round of those starts, and only where that gave a new or lower form. A formation energy has the Fermi level at the conduction edge, counts O from ½O₂ and H from ½H₂ at rest, and has Kumagai and Oba's correction for a charge's images. A level (q/q′) is the Fermi level at which those charges tie. Levels are counted from the same method's conduction edge in the perfect cell, with its atoms at rest, so a negative one is in the gap and a positive one in the band. A site that has no such form, as one that traps nothing, has no value. Two sites of a cell that give the same values, as where they lead to one form, count once. The methods share their sites, so they can agree on a difference that is only the sites' scatter, and the margin is only about one standard error of a difference. A random sample of defects was repeated, across some tens of amorphous oxides of In or Sn with various other cations. From each method's conduction edge, 136 levels lay on average 0.53 eV higher in r²SCAN than in the RPA with G₀W₀'s edge, and 0.38 higher in HSE06 (20 and 14% of G₀W₀'s gap). DD-PBE0's and HISS's differed from the RPA's by 2 and 4% of it (root mean squares), though their gaps are 19 and 23% wider. None of those was a one-electron level, or that of a hydroxyl's own search. Shallow forms may ionise in a larger cell. Nothing that this method gives for defects in this film has been checked against measurements. Against six measured amorphous oxides with Sn or Mg, HSE06's gaps were on average 31% too narrow, and HISS's and DD-PBE0's 12 and 15% off (root mean squares). What follows is of the same method in oxides of In, Ga and Zn alone. We found no measured thermodynamic level or formation energy of this defect in an amorphous film, so those and their trends with composition are unchecked. In crystalline ZnO, r²SCAN makes H on an O site a shallow donor, as is observed. Five of hydrogen's harmonic wavenumbers in crystalline ZnO and In₂O₃ were 5.3% from measured ones in r²SCAN (root mean square, with the stretches' anharmonicity taken out), which just misses our bar of 5%. This defect's two were 8% low and 5% high. HSE06's gap of amorphous InGaZnO₄ is 21% under measured ones, and DD-PBE0's and HISS's are 8 to 9% over."}, {"for": ["In:Zn = 5:1, in cells of 174 atoms, cooled at 30 K/ps"], "about": "Plane-wave PAW DFT, in periodic amorphous cells of about 72 metal atoms that a learned potential quenched and r²SCAN relaxed. r²SCAN found the structures, and the hybrids are single points there. DD-PBE0 has 1/ε∞ of exact exchange, and HISS is a double range-separated hybrid. \"HSE06, relaxed\" is no single point, but has each structure converged again in HSE06. At each charge DFT relaxed starting structures about the site, and for a full shell that stayed there a learned potential proposed more. The lowest form at the site was taken, which needn't be the lowest in the cell. Where hops were searched, it then settled, step by step, into any lower minimum that it reaches with its electrons kept, either over less than 0.2 eV or, if that minimum is no hop away, by a way no higher than its lowest hop. Values are for the settled form unless they say otherwise. Only forms with the H on metal were searched, and a hydroxyl beside trapped electrons may lie lower. Further electrons count as the defect's if a metal within 4.2 Å of the H has a good share of them, so their trap may be a new bond beside it. Some starts at −1 moved metals or an O by 1 to 3 Å to make room for one, and how fast such a form arises is unknown. The learned potential followed up only the first round of those starts, and only where that gave a new or lower form. A formation energy has the Fermi level at the conduction edge, counts O from ½O₂ and H from ½H₂ at rest, and has Kumagai and Oba's correction for a charge's images. A level (q/q′) is the Fermi level at which those charges tie. Levels are counted from the same method's conduction edge in the perfect cell, with its atoms at rest, so a negative one is in the gap and a positive one in the band. A site that has no such form, as one that traps nothing, has no value. Two sites of a cell that give the same values, as where they lead to one form, count once. The methods share their sites, so they can agree on a difference that is only the sites' scatter, and the margin is only about one standard error of a difference. From each method's conduction edge, 29 levels lay on average 0.57 eV higher in r²SCAN than in the RPA with G₀W₀'s edge, and 0.40 higher in HSE06 (19 and 14% of G₀W₀'s gap). DD-PBE0's and HISS's differed from the RPA's by 2 and 5% of it (root mean squares), though their gaps are 17% wider. In a larger sample r²SCAN's offset from the RPA was about 60% greater in Ga₂O₃ than in In-rich films, and HSE06's 35% (from seven and eight levels), so both probably understate a fall in levels with Ga. Shallow forms may ionise in a larger cell, and are commonest in films with little Ga. We found no measured thermodynamic level or formation energy of this defect in an amorphous film, so those and their trends with composition are unchecked. In crystalline ZnO, r²SCAN makes H on an O site a shallow donor, as is observed. Five of hydrogen's harmonic wavenumbers in crystalline ZnO and In₂O₃ were 5.3% from measured ones in r²SCAN (root mean square, with the stretches' anharmonicity taken out), which just misses our bar of 5%. This defect's two were 8% low and 5% high. HSE06's gap of amorphous InGaZnO₄ is 21% under measured ones, and DD-PBE0's and HISS's are 8 to 9% over."}, {"for": ["In:Ti = 5:1, in cells of 155 atoms, cooled at 30 K/ps"], "about": "Plane-wave PAW DFT, in periodic amorphous cells of 52 to 72 metal atoms that a learned potential quenched and r²SCAN relaxed. r²SCAN found the structures, and the hybrids are single points there. DD-PBE0 has 1/ε∞ of exact exchange, and HISS is a double range-separated hybrid. \"HSE06, relaxed\" is no single point, but has each structure converged again in HSE06. At each charge DFT relaxed starting structures about the site, and for a full shell that stayed there a learned potential proposed more. The lowest form at the site was taken, which needn't be the lowest in the cell. Where hops were searched, it then settled, step by step, into any lower minimum that it reaches with its electrons kept, either over less than 0.2 eV or, if that minimum is no hop away, by a way no higher than its lowest hop. Values are for the settled form unless they say otherwise. No search was made for single electrons on one or two Ti ions, which r²SCAN may not hold. Only forms with the H on metal were searched, and a hydroxyl beside trapped electrons may lie lower, as one did by 1.1 eV in r²SCAN in a cell of amorphous SnO₂. Further electrons count as the defect's if a metal within 4.2 Å of the H has a good share of them, so their trap may be a new bond beside it. Some starts at −1 moved metals, an O or the H by 1 to 3 Å to make room for one, and how fast such a form arises is unknown. The learned potential followed up only the first round of those starts, and only where that gave a new or lower form. A formation energy has the Fermi level at the conduction edge, counts O from ½O₂ and H from ½H₂ at rest, and has Kumagai and Oba's correction for a charge's images. A level (q/q′) is the Fermi level at which those charges tie. Levels are counted from the same method's conduction edge in the perfect cell, with its atoms at rest, so a negative one is in the gap and a positive one in the band. A site that has no such form, as one that traps nothing, has no value. Two sites of a cell that give the same values, as where they lead to one form, count once. The methods share their sites, so they can agree on a difference that is only the sites' scatter, and the margin is only about one standard error of a difference. A random sample of defects was repeated, across some tens of amorphous oxides of In or Sn with various other cations. From each method's conduction edge, 136 levels lay on average 0.53 eV higher in r²SCAN than in the RPA with G₀W₀'s edge, and 0.38 higher in HSE06 (20 and 14% of G₀W₀'s gap). DD-PBE0's and HISS's differed from the RPA's by 2 and 4% of it (root mean squares), though their gaps are 19 and 23% wider. None of those was a one-electron level, or that of a hydroxyl's own search. Shallow forms may ionise in a larger cell. Nothing that this method gives for defects in this film has been checked against measurements. Against six measured amorphous oxides with Sn or Mg, HSE06's gaps were on average 31% too narrow, and HISS's and DD-PBE0's 12 and 15% off (root mean squares). What follows is of the same method in oxides of In, Ga and Zn alone. We found no measured thermodynamic level or formation energy of this defect in an amorphous film, so those and their trends with composition are unchecked. In crystalline ZnO, r²SCAN makes H on an O site a shallow donor, as is observed. Five of hydrogen's harmonic wavenumbers in crystalline ZnO and In₂O₃ were 5.3% from measured ones in r²SCAN (root mean square, with the stretches' anharmonicity taken out), which just misses our bar of 5%. This defect's two were 8% low and 5% high. HSE06's gap of amorphous InGaZnO₄ is 21% under measured ones, and DD-PBE0's and HISS's are 8 to 9% over."}, {"for": ["In:Nb = 5:1, in cells of 160 atoms, cooled at 30 K/ps"], "about": "Plane-wave PAW DFT, in periodic amorphous cells of 52 to 72 metal atoms that a learned potential quenched and r²SCAN relaxed. r²SCAN found the structures, and the hybrids are single points there. DD-PBE0 has 1/ε∞ of exact exchange, and HISS is a double range-separated hybrid. \"HSE06, relaxed\" is no single point, but has each structure converged again in HSE06. At each charge DFT relaxed starting structures about the site, and for a full shell that stayed there a learned potential proposed more. The lowest form at the site was taken, which needn't be the lowest in the cell. Where hops were searched, it then settled, step by step, into any lower minimum that it reaches with its electrons kept, either over less than 0.2 eV or, if that minimum is no hop away, by a way no higher than its lowest hop. Values are for the settled form unless they say otherwise. No search was made for single electrons on one or two Nb ions, which r²SCAN may not hold. Only forms with the H on metal were searched, and a hydroxyl beside trapped electrons may lie lower, as one did by 1.1 eV in r²SCAN in a cell of amorphous SnO₂. Further electrons count as the defect's if a metal within 4.2 Å of the H has a good share of them, so their trap may be a new bond beside it. Some starts at −1 moved metals, an O or the H by 1 to 3 Å to make room for one, and how fast such a form arises is unknown. The learned potential followed up only the first round of those starts, and only where that gave a new or lower form. A formation energy has the Fermi level at the conduction edge, counts O from ½O₂ and H from ½H₂ at rest, and has Kumagai and Oba's correction for a charge's images. A level (q/q′) is the Fermi level at which those charges tie. Levels are counted from the same method's conduction edge in the perfect cell, with its atoms at rest, so a negative one is in the gap and a positive one in the band. A site that has no such form, as one that traps nothing, has no value. Two sites of a cell that give the same values, as where they lead to one form, count once. The methods share their sites, so they can agree on a difference that is only the sites' scatter, and the margin is only about one standard error of a difference. A random sample of defects was repeated, across some tens of amorphous oxides of In or Sn with various other cations. From each method's conduction edge, 136 levels lay on average 0.53 eV higher in r²SCAN than in the RPA with G₀W₀'s edge, and 0.38 higher in HSE06 (20 and 14% of G₀W₀'s gap). DD-PBE0's and HISS's differed from the RPA's by 2 and 4% of it (root mean squares), though their gaps are 19 and 23% wider. None of those was a one-electron level, or that of a hydroxyl's own search. Shallow forms may ionise in a larger cell. Nothing that this method gives for defects in this film has been checked against measurements. Against six measured amorphous oxides with Sn or Mg, HSE06's gaps were on average 31% too narrow, and HISS's and DD-PBE0's 12 and 15% off (root mean squares). What follows is of the same method in oxides of In, Ga and Zn alone. We found no measured thermodynamic level or formation energy of this defect in an amorphous film, so those and their trends with composition are unchecked. In crystalline ZnO, r²SCAN makes H on an O site a shallow donor, as is observed. Five of hydrogen's harmonic wavenumbers in crystalline ZnO and In₂O₃ were 5.3% from measured ones in r²SCAN (root mean square, with the stretches' anharmonicity taken out), which just misses our bar of 5%. This defect's two were 8% low and 5% high. HSE06's gap of amorphous InGaZnO₄ is 21% under measured ones, and DD-PBE0's and HISS's are 8 to 9% over."}, {"for": ["In:Ta = 5:1, in cells of 160 atoms, cooled at 30 K/ps"], "about": "Plane-wave PAW DFT, in periodic amorphous cells of 52 to 72 metal atoms that a learned potential quenched and r²SCAN relaxed. r²SCAN found the structures, and the hybrids are single points there. DD-PBE0 has 1/ε∞ of exact exchange, and HISS is a double range-separated hybrid. \"HSE06, relaxed\" is no single point, but has each structure converged again in HSE06. At each charge DFT relaxed starting structures about the site, and for a full shell that stayed there a learned potential proposed more. The lowest form at the site was taken, which needn't be the lowest in the cell. Where hops were searched, it then settled, step by step, into any lower minimum that it reaches with its electrons kept, either over less than 0.2 eV or, if that minimum is no hop away, by a way no higher than its lowest hop. Values are for the settled form unless they say otherwise. No search was made for single electrons on one or two Ta ions, which r²SCAN may not hold. Only forms with the H on metal were searched, and a hydroxyl beside trapped electrons may lie lower, as one did by 1.1 eV in r²SCAN in a cell of amorphous SnO₂. Further electrons count as the defect's if a metal within 4.2 Å of the H has a good share of them, so their trap may be a new bond beside it. Some starts at −1 moved metals, an O or the H by 1 to 3 Å to make room for one, and how fast such a form arises is unknown. The learned potential followed up only the first round of those starts, and only where that gave a new or lower form. A formation energy has the Fermi level at the conduction edge, counts O from ½O₂ and H from ½H₂ at rest, and has Kumagai and Oba's correction for a charge's images. A level (q/q′) is the Fermi level at which those charges tie. Levels are counted from the same method's conduction edge in the perfect cell, with its atoms at rest, so a negative one is in the gap and a positive one in the band. A site that has no such form, as one that traps nothing, has no value. Two sites of a cell that give the same values, as where they lead to one form, count once. The methods share their sites, so they can agree on a difference that is only the sites' scatter, and the margin is only about one standard error of a difference. A random sample of defects was repeated, across some tens of amorphous oxides of In or Sn with various other cations. From each method's conduction edge, 136 levels lay on average 0.53 eV higher in r²SCAN than in the RPA with G₀W₀'s edge, and 0.38 higher in HSE06 (20 and 14% of G₀W₀'s gap). DD-PBE0's and HISS's differed from the RPA's by 2 and 4% of it (root mean squares), though their gaps are 19 and 23% wider. None of those was a one-electron level, or that of a hydroxyl's own search. Shallow forms may ionise in a larger cell. Nothing that this method gives for defects in this film has been checked against measurements. Against six measured amorphous oxides with Sn or Mg, HSE06's gaps were on average 31% too narrow, and HISS's and DD-PBE0's 12 and 15% off (root mean squares). What follows is of the same method in oxides of In, Ga and Zn alone. We found no measured thermodynamic level or formation energy of this defect in an amorphous film, so those and their trends with composition are unchecked. In crystalline ZnO, r²SCAN makes H on an O site a shallow donor, as is observed. Five of hydrogen's harmonic wavenumbers in crystalline ZnO and In₂O₃ were 5.3% from measured ones in r²SCAN (root mean square, with the stretches' anharmonicity taken out), which just misses our bar of 5%. This defect's two were 8% low and 5% high. HSE06's gap of amorphous InGaZnO₄ is 21% under measured ones, and DD-PBE0's and HISS's are 8 to 9% over."}, {"for": ["In:W = 5:1, in cells of 165 atoms, cooled at 30 K/ps"], "about": "Plane-wave PAW DFT, in periodic amorphous cells of 52 to 72 metal atoms that a learned potential quenched and r²SCAN relaxed. r²SCAN found the structures, and the hybrids are single points there. DD-PBE0 has 1/ε∞ of exact exchange, and HISS is a double range-separated hybrid. \"HSE06, relaxed\" is no single point, but has each structure converged again in HSE06. At each charge DFT relaxed starting structures about the site, and for a full shell that stayed there a learned potential proposed more. The lowest form at the site was taken, which needn't be the lowest in the cell. Where hops were searched, it then settled, step by step, into any lower minimum that it reaches with its electrons kept, either over less than 0.2 eV or, if that minimum is no hop away, by a way no higher than its lowest hop. Values are for the settled form unless they say otherwise. No search was made for single electrons on one or two W ions, which r²SCAN may not hold. Only forms with the H on metal were searched, and a hydroxyl beside trapped electrons may lie lower, as one did by 1.1 eV in r²SCAN in a cell of amorphous SnO₂. Further electrons count as the defect's if a metal within 4.2 Å of the H has a good share of them, so their trap may be a new bond beside it. Some starts at −1 moved metals, an O or the H by 1 to 3 Å to make room for one, and how fast such a form arises is unknown. The learned potential followed up only the first round of those starts, and only where that gave a new or lower form. A formation energy has the Fermi level at the conduction edge, counts O from ½O₂ and H from ½H₂ at rest, and has Kumagai and Oba's correction for a charge's images. A level (q/q′) is the Fermi level at which those charges tie. Levels are counted from the same method's conduction edge in the perfect cell, with its atoms at rest, so a negative one is in the gap and a positive one in the band. A site that has no such form, as one that traps nothing, has no value. Two sites of a cell that give the same values, as where they lead to one form, count once. The methods share their sites, so they can agree on a difference that is only the sites' scatter, and the margin is only about one standard error of a difference. A random sample of defects was repeated, across some tens of amorphous oxides of In or Sn with various other cations. From each method's conduction edge, 136 levels lay on average 0.53 eV higher in r²SCAN than in the RPA with G₀W₀'s edge, and 0.38 higher in HSE06 (20 and 14% of G₀W₀'s gap). DD-PBE0's and HISS's differed from the RPA's by 2 and 4% of it (root mean squares), though their gaps are 19 and 23% wider. None of those was a one-electron level, or that of a hydroxyl's own search. Shallow forms may ionise in a larger cell. Nothing that this method gives for defects in this film has been checked against measurements. Against six measured amorphous oxides with Sn or Mg, HSE06's gaps were on average 31% too narrow, and HISS's and DD-PBE0's 12 and 15% off (root mean squares). What follows is of the same method in oxides of In, Ga and Zn alone. We found no measured thermodynamic level or formation energy of this defect in an amorphous film, so those and their trends with composition are unchecked. In crystalline ZnO, r²SCAN makes H on an O site a shallow donor, as is observed. Five of hydrogen's harmonic wavenumbers in crystalline ZnO and In₂O₃ were 5.3% from measured ones in r²SCAN (root mean square, with the stretches' anharmonicity taken out), which just misses our bar of 5%. This defect's two were 8% low and 5% high. HSE06's gap of amorphous InGaZnO₄ is 21% under measured ones, and DD-PBE0's and HISS's are 8 to 9% over."}], "members": [{"member": "In₂O₃, in cells of 150 atoms, cooled at 30 K/ps", "note": "Over 9 of 12 sites, with a standard error of about 0.11. It leaves out any site whose level is buried in the valence band in one of these methods, and so may be too shallow. At 8 of those 9 sites it rests on a form that is shallow in r²SCAN, with a filled level over the conduction edge or within 0.3 eV of it, and half or more of such forms ionised in a larger cell of an In–Ga–Zn oxide.", "r²SCAN": 0.18, "HSE06": -0.25, "DD-PBE0": -0.81, "HISS": -0.7, "HSE06, relaxed": -0.38}, {"member": "In:Mg = 5:1, in cells of 145 atoms, cooled at 30 K/ps", "note": "Over 12 of 12 sites, with a standard error of about 0.10. It leaves out any site whose level is buried in the valence band in one of these methods, and so may be too shallow. At 8 of those 12 sites it rests on a form that is shallow in r²SCAN, with a filled level over the conduction edge or within 0.3 eV of it, and half or more of such forms ionised in a larger cell of an In–Ga–Zn oxide.", "r²SCAN": -0.14, "HSE06": -0.65, "DD-PBE0": -1.33, "HISS": -1.16, "HSE06, relaxed": -0.75}, {"member": "In:Zn = 5:1, in cells of 174 atoms, cooled at 30 K/ps", "note": "Over 19 of 21 sites, with a standard error of about 0.06. It leaves out any site whose level is buried in the valence band in one of these methods, and so may be too shallow. At 17 of those 19 sites it rests on a form that is shallow in r²SCAN, with a filled level over the conduction edge or within 0.3 eV of it, and half or more of such forms ionised in a larger cell.", "r²SCAN": 0.01, "HSE06": -0.48, "DD-PBE0": -1.08, "HISS": -0.96, "HSE06, relaxed": -0.63}, {"member": "In:Sc = 5:1, in cells of 150 atoms, cooled at 30 K/ps", "note": "Over 6 of 6 sites, with a standard error of about 0.16. It leaves out any site whose level is buried in the valence band in one of these methods, and so may be too shallow. At 3 of those 6 sites it rests on a form that is shallow in r²SCAN, with a filled level over the conduction edge or within 0.3 eV of it, and half or more of such forms ionised in a larger cell of an In–Ga–Zn oxide.", "r²SCAN": -0.3, "HSE06": -0.77, "DD-PBE0": -1.4, "HISS": -1.22, "HSE06, relaxed": -0.93}, {"member": "In:Y = 5:1, in cells of 150 atoms, cooled at 30 K/ps", "note": "Over 5 of 6 sites, with a standard error of about 0.12. It leaves out any site whose level is buried in the valence band in one of these methods, and so may be too shallow. At 2 of those 5 sites it rests on a form that is shallow in r²SCAN, with a filled level over the conduction edge or within 0.3 eV of it, and half or more of such forms ionised in a larger cell of an In–Ga–Zn oxide.", "r²SCAN": -0.29, "HSE06": -0.8, "DD-PBE0": -1.44, "HISS": -1.27, "HSE06, relaxed": -0.88}, {"member": "In:La = 5:1, in cells of 150 atoms, cooled at 30 K/ps", "note": "Over 5 of 6 sites, with a standard error of about 0.28. It leaves out any site whose level is buried in the valence band in one of these methods, and so may be too shallow. At 2 of those 5 sites it rests on a form that is shallow in r²SCAN, with a filled level over the conduction edge or within 0.3 eV of it, and half or more of such forms ionised in a larger cell of an In–Ga–Zn oxide.", "r²SCAN": -0.39, "HSE06": -0.87, "DD-PBE0": -1.5, "HISS": -1.32, "HSE06, relaxed": -1.01}, {"member": "In:Si = 5:1, in cells of 155 atoms, cooled at 30 K/ps", "note": "Over 12 of 12 sites, with a standard error of about 0.07. It leaves out any site whose level is buried in the valence band in one of these methods, and so may be too shallow. At 10 of those 12 sites it rests on a form that is shallow in r²SCAN, with a filled level over the conduction edge or within 0.3 eV of it, and half or more of such forms ionised in a larger cell of an In–Ga–Zn oxide.", "r²SCAN": -0.08, "HSE06": -0.57, "DD-PBE0": -1.38, "HISS": -1.03, "HSE06, relaxed": -0.75}, {"member": "In:Ge = 5:1, in cells of 155 atoms, cooled at 30 K/ps", "note": "Over 10 of 12 sites, with a standard error of about 0.14. It leaves out any site whose level is buried in the valence band in one of these methods, and so may be too shallow. At 7 of those 10 sites it rests on a form that is shallow in r²SCAN, with a filled level over the conduction edge or within 0.3 eV of it, and half or more of such forms ionised in a larger cell of an In–Ga–Zn oxide.", "r²SCAN": -0.21, "HSE06": -0.76, "DD-PBE0": -1.48, "HISS": -1.31, "HSE06, relaxed": -0.85}, {"member": "In:Sn = 5:1, in cells of 155 atoms, cooled at 30 K/ps", "note": "Over 11 of 12 sites, with a standard error of about 0.08. It leaves out any site whose level is buried in the valence band in one of these methods, and so may be too shallow. At 10 of those 11 sites it rests on a form that is shallow in r²SCAN, with a filled level over the conduction edge or within 0.3 eV of it, and half or more of such forms ionised in a larger cell of an In–Ga–Zn oxide.", "r²SCAN": -0.04, "HSE06": -0.55, "DD-PBE0": -1.15, "HISS": -1.09, "HSE06, relaxed": -0.67}, {"member": "In:Ti = 5:1, in cells of 155 atoms, cooled at 30 K/ps", "note": "Over 12 of 12 sites, with a standard error of about 0.08. It leaves out any site whose level is buried in the valence band in one of these methods, and so may be too shallow. At 2 of those 12 sites it rests on a form that is shallow in r²SCAN, with a filled level over the conduction edge or within 0.3 eV of it, and half or more of such forms ionised in a larger cell of an In–Ga–Zn oxide.", "r²SCAN": -0.56, "HSE06": -1.1, "DD-PBE0": -1.7, "HISS": -1.59}, {"member": "In:Hf = 5:1, in cells of 155 atoms, cooled at 30 K/ps", "note": "Over 11 of 12 sites, with a standard error of about 0.13. It leaves out any site whose level is buried in the valence band in one of these methods, and so may be too shallow. At 5 of those 11 sites it rests on a form that is shallow in r²SCAN, with a filled level over the conduction edge or within 0.3 eV of it, and half or more of such forms ionised in a larger cell of an In–Ga–Zn oxide.", "r²SCAN": -0.32, "HSE06": -0.81, "DD-PBE0": -1.43, "HISS": -1.28, "HSE06, relaxed": -0.92}, {"member": "In:Sb = 5:1, in cells of 160 atoms, cooled at 30 K/ps", "note": "Over 6 of 6 sites, with a standard error of about 0.11. It leaves out any site whose level is buried in the valence band in one of these methods, and so may be too shallow. At 3 of those 6 sites it rests on a form that is shallow in r²SCAN, with a filled level over the conduction edge or within 0.3 eV of it, and half or more of such forms ionised in a larger cell of an In–Ga–Zn oxide.", "r²SCAN": -0.24, "HSE06": -0.86, "DD-PBE0": -1.52, "HISS": -1.48, "HSE06, relaxed": -0.96}, {"member": "In:Nb = 5:1, in cells of 160 atoms, cooled at 30 K/ps", "note": "Over 5 of 6 sites, with a standard error of about 0.20. It leaves out any site whose level is buried in the valence band in one of these methods, and so may be too shallow. At 2 of those 5 sites it rests on a form that is shallow in r²SCAN, with a filled level over the conduction edge or within 0.3 eV of it, and half or more of such forms ionised in a larger cell of an In–Ga–Zn oxide.", "r²SCAN": -0.49, "HSE06": -0.96, "DD-PBE0": -1.57, "HISS": -1.36, "HSE06, relaxed": -1.11}, {"member": "In:Ta = 5:1, in cells of 160 atoms, cooled at 30 K/ps", "note": "Over 6 of 6 sites, with a standard error of about 0.09. It leaves out any site whose level is buried in the valence band in one of these methods, and so may be too shallow.", "r²SCAN": -0.68, "HSE06": -1.24, "DD-PBE0": -1.87, "HISS": -1.78, "HSE06, relaxed": -1.32}, {"member": "In:W = 5:1, in cells of 165 atoms, cooled at 30 K/ps", "note": "Over 11 of 12 sites, with a standard error of about 0.12. It leaves out any site whose level is buried in the valence band in one of these methods, and so may be too shallow. At 3 of those 11 sites it rests on a form that is shallow in r²SCAN, with a filled level over the conduction edge or within 0.3 eV of it, and half or more of such forms ionised in a larger cell of an In–Ga–Zn oxide.", "r²SCAN": -0.64, "HSE06": -1.16, "DD-PBE0": -1.89, "HISS": -1.61, "HSE06, relaxed": -1.28}], "agreement": {"margin": 0.39, "all methods": {"on_each_member's_sign": {"agree": 4, "disagree": 0, "too_close_to_tell": 11}, "on_each_pair's_order": {"agree": 20, "disagree": 0, "too_close_to_tell": 85}}, "HSE06 against r²SCAN": {"on_each_member's_sign": {"agree": 4, "disagree": 0, "too_close_to_tell": 11}, "on_each_pair's_order": {"disagree": 0, "too_close_to_tell": 80}, "mean_difference": -0.509, "mean_absolute_difference_as_percent_of_the_mean_size": null, "mean_absolute_difference_in_changes_between_members_as_percent_of_their_mean_size": null}, "DD-PBE0 against r²SCAN": {"on_each_member's_sign": {"agree": 4, "disagree": 0, "too_close_to_tell": 11}, "on_each_pair's_order": {"agree": 23, "disagree": 0, "too_close_to_tell": 82}, "mean_difference": -1.16, "mean_absolute_difference_as_percent_of_the_mean_size": null, "mean_absolute_difference_in_changes_between_members_as_percent_of_their_mean_size": null}, "HISS against r²SCAN": {"on_each_member's_sign": {"agree": 4, "disagree": 0, "too_close_to_tell": 11}, "on_each_pair's_order": {"agree": 23, "disagree": 0, "too_close_to_tell": 82}, "mean_difference": -0.998, "mean_absolute_difference_as_percent_of_the_mean_size": null, "mean_absolute_difference_in_changes_between_members_as_percent_of_their_mean_size": null}, "HSE06, relaxed against r²SCAN": {"on_each_member's_sign": {"agree": 3, "disagree": 0, "too_close_to_tell": 11}, "on_each_pair's_order": {"agree": 20, "disagree": 0, "too_close_to_tell": 71}, "mean_difference": -0.629, "mean_absolute_difference_as_percent_of_the_mean_size": null, "mean_absolute_difference_in_changes_between_members_as_percent_of_their_mean_size": null}}}, {"quantity": "the mean over sites of the barrier of the lowest hop found at charge +1 (from H on metal to a hydroxyl), in eV", "methods_and_checks": [{"for": ["In₂O₃, in cells of 150 atoms, cooled at 30 K/ps", "In:Mg = 5:1, in cells of 145 atoms, cooled at 30 K/ps", "In:Y = 5:1, in cells of 150 atoms, cooled at 30 K/ps", "In:La = 5:1, in cells of 150 atoms, cooled at 30 K/ps", "In:Si = 5:1, in cells of 155 atoms, cooled at 30 K/ps", "In:Ge = 5:1, in cells of 155 atoms, cooled at 30 K/ps", "In:Sn = 5:1, in cells of 155 atoms, cooled at 30 K/ps", "In:Hf = 5:1, in cells of 155 atoms, cooled at 30 K/ps", "In:Sb = 5:1, in cells of 160 atoms, cooled at 30 K/ps"], "about": "Plane-wave PAW DFT, in periodic amorphous cells of 52 to 72 metal atoms that a learned potential quenched and r²SCAN relaxed. r²SCAN found the structures, and the hybrids are single points there. DD-PBE0 has 1/ε∞ of exact exchange, and HISS is a double range-separated hybrid. \"HSE06, relaxed\" is no single point, but has each structure converged again in HSE06. At each charge DFT relaxed starting structures about the site, and for a full shell that stayed there a learned potential proposed more. The lowest form at the site was taken, which needn't be the lowest in the cell. Where hops were searched, it then settled, step by step, into any lower minimum that it reaches with its electrons kept, either over less than 0.2 eV or, if that minimum is no hop away, by a way no higher than its lowest hop. Values are for the settled form unless they say otherwise. Only forms with the H on metal were searched, and a hydroxyl beside trapped electrons may lie lower, as one did by 1.1 eV in r²SCAN in a cell of amorphous SnO₂. Further electrons count as the defect's if a metal within 4.2 Å of the H has a good share of them, so their trap may be a new bond beside it. Some starts at −1 moved metals, an O or the H by 1 to 3 Å to make room for one, and how fast such a form arises is unknown. The learned potential followed up only the first round of those starts, and only where that gave a new or lower form. A hop moves an O or H by over 1.5 Å to another site, or changes what an H is bonded to. It keeps any trapped electrons at every minimum and saddle on its way, and in r²SCAN has a barrier back of at least 0.15 eV. Its barrier is r²SCAN's highest saddle over the start, with no zero-point energy or correction for images. Where it has several, those within 0.1 eV of that one were tested too, and some lower ones, as where its prefactor is large. Its rate adds the waiting time over any of them that lengthens the wait by a quarter or more in some method. An untested one may still be the slowest. A rate is along that one way, and counts no time in any minimum but the start. A hop's end may fall further. A single hop may be undone, so these aren't the activation energies of diffusion. A hop is a site's lowest of its sort in r²SCAN, even where the defect would sooner ionise. A site has no value where none of that sort was converged, and may have none where its search suggests a lower one, so those that have one needn't be typical. Nor has it one in a method in which the hop is shallow, with a filled level at its start or a counted saddle over the conduction edge or within 0.3 eV of it. Two sites of a cell that give the same values, as where they lead to one form, count once. The methods share their sites, so they can agree on a difference that is only the sites' scatter, and the margin is only about one standard error of a difference. A random sample of defects was repeated, across some tens of amorphous oxides of In or Sn with various other cations. Against the RPA at the same structures, 227 barriers differed by 14% of their mean in r²SCAN, 8% in HSE06, 7% in DD-PBE0 and 18% in HISS (root mean squares). On average r²SCAN's were 7% lower, and HISS's 7% higher. The following tests are of the same methods in amorphous In–Ga–Zn oxides, and not in this film. Converged again in cells eight times as large, in r²SCAN at the lower cutoff, 61 barriers moved by 0.10 eV (root mean square; 12% of their mean), and most where the defect rearranges the film widely. Nine more had saddles whose filled level lay over r²SCAN's conduction edge or within 0.3 eV of it, and at least four of those ionised. Even with their electrons kept at the defect, the nine fell by 25% on average (17% in HSE06 at those structures), and two by over 75%. Nothing that this method gives for defects in this film has been checked against measurements. Against six measured amorphous oxides with Sn or Mg, HSE06's gaps were on average 31% too narrow, and HISS's and DD-PBE0's 12 and 15% off (root mean squares). What follows is of the same method in oxides of In, Ga and Zn alone. We found no measured barrier or rate that is known to be this defect's, so these values are unchecked. Models of films' anneals and transistors' drift that were built on like calculations have missed their tests against measurements."}, {"for": ["In:Zn = 5:1, in cells of 174 atoms, cooled at 30 K/ps"], "about": "Plane-wave PAW DFT, in periodic amorphous cells of about 72 metal atoms that a learned potential quenched and r²SCAN relaxed. r²SCAN found the structures, and the hybrids are single points there. DD-PBE0 has 1/ε∞ of exact exchange, and HISS is a double range-separated hybrid. \"HSE06, relaxed\" is no single point, but has each structure converged again in HSE06. At each charge DFT relaxed starting structures about the site, and for a full shell that stayed there a learned potential proposed more. The lowest form at the site was taken, which needn't be the lowest in the cell. Where hops were searched, it then settled, step by step, into any lower minimum that it reaches with its electrons kept, either over less than 0.2 eV or, if that minimum is no hop away, by a way no higher than its lowest hop. Values are for the settled form unless they say otherwise. Only forms with the H on metal were searched, and a hydroxyl beside trapped electrons may lie lower. Further electrons count as the defect's if a metal within 4.2 Å of the H has a good share of them, so their trap may be a new bond beside it. Some starts at −1 moved metals or an O by 1 to 3 Å to make room for one, and how fast such a form arises is unknown. The learned potential followed up only the first round of those starts, and only where that gave a new or lower form. A hop moves an O or H by over 1.5 Å to another site, or changes what an H is bonded to. It keeps any trapped electrons at every minimum and saddle on its way, and in r²SCAN has a barrier back of at least 0.15 eV. Its barrier is r²SCAN's highest saddle over the start, with no zero-point energy or correction for images. Where it has several, those within 0.1 eV of that one were tested too, and some lower ones, as where its prefactor is large. Its rate adds the waiting time over any of them that lengthens the wait by a quarter or more in some method. An untested one may still be the slowest. A rate is along that one way, and counts no time in any minimum but the start. A hop's end may fall further. A single hop may be undone, so these aren't the activation energies of diffusion. A hop is a site's lowest of its sort in r²SCAN, even where the defect would sooner ionise. A site has no value where none of that sort was converged, and may have none where its search suggests a lower one, so those that have one needn't be typical. Nor has it one in a method in which the hop is shallow, with a filled level at its start or a counted saddle over the conduction edge or within 0.3 eV of it. Two sites of a cell that give the same values, as where they lead to one form, count once. The methods share their sites, so they can agree on a difference that is only the sites' scatter, and the margin is only about one standard error of a difference. Against the RPA at the same structures, 36 barriers of defects with H were on average 12% lower in r²SCAN, and 7 to 8% in HSE06 and DD-PBE0, while HISS's scattered by 12%. For 24 of bare vacancies, the root mean square difference was 5% in HSE06 and DD-PBE0, 10% in r²SCAN and 14% in HISS. Converged again in cells eight times as large, in r²SCAN at the lower cutoff, 61 barriers moved by 0.10 eV (root mean square; 12% of their mean), and most where the defect rearranges the film widely. Nine more had saddles whose filled level lay over r²SCAN's conduction edge or within 0.3 eV of it, and at least four of those ionised. Even with their electrons kept at the defect, the nine fell by 25% on average (17% in HSE06 at those structures), and two by over 75%. We found no measured barrier or rate that is known to be this defect's, so these values are unchecked. Models of films' anneals and transistors' drift that were built on like calculations have missed their tests against measurements."}, {"for": ["In:Ti = 5:1, in cells of 155 atoms, cooled at 30 K/ps"], "about": "Plane-wave PAW DFT, in periodic amorphous cells of 52 to 72 metal atoms that a learned potential quenched and r²SCAN relaxed. r²SCAN found the structures, and the hybrids are single points there. DD-PBE0 has 1/ε∞ of exact exchange, and HISS is a double range-separated hybrid. \"HSE06, relaxed\" is no single point, but has each structure converged again in HSE06. At each charge DFT relaxed starting structures about the site, and for a full shell that stayed there a learned potential proposed more. The lowest form at the site was taken, which needn't be the lowest in the cell. Where hops were searched, it then settled, step by step, into any lower minimum that it reaches with its electrons kept, either over less than 0.2 eV or, if that minimum is no hop away, by a way no higher than its lowest hop. Values are for the settled form unless they say otherwise. No search was made for single electrons on one or two Ti ions, which r²SCAN may not hold. Only forms with the H on metal were searched, and a hydroxyl beside trapped electrons may lie lower, as one did by 1.1 eV in r²SCAN in a cell of amorphous SnO₂. Further electrons count as the defect's if a metal within 4.2 Å of the H has a good share of them, so their trap may be a new bond beside it. Some starts at −1 moved metals, an O or the H by 1 to 3 Å to make room for one, and how fast such a form arises is unknown. The learned potential followed up only the first round of those starts, and only where that gave a new or lower form. A hop moves an O or H by over 1.5 Å to another site, or changes what an H is bonded to. It keeps any trapped electrons at every minimum and saddle on its way, and in r²SCAN has a barrier back of at least 0.15 eV. Its barrier is r²SCAN's highest saddle over the start, with no zero-point energy or correction for images. Where it has several, those within 0.1 eV of that one were tested too, and some lower ones, as where its prefactor is large. Its rate adds the waiting time over any of them that lengthens the wait by a quarter or more in some method. An untested one may still be the slowest. A rate is along that one way, and counts no time in any minimum but the start. A hop's end may fall further. A single hop may be undone, so these aren't the activation energies of diffusion. A hop is a site's lowest of its sort in r²SCAN, even where the defect would sooner ionise. A site has no value where none of that sort was converged, and may have none where its search suggests a lower one, so those that have one needn't be typical. Nor has it one in a method in which the hop is shallow, with a filled level at its start or a counted saddle over the conduction edge or within 0.3 eV of it. Two sites of a cell that give the same values, as where they lead to one form, count once. The methods share their sites, so they can agree on a difference that is only the sites' scatter, and the margin is only about one standard error of a difference. A random sample of defects was repeated, across some tens of amorphous oxides of In or Sn with various other cations. Against the RPA at the same structures, 227 barriers differed by 14% of their mean in r²SCAN, 8% in HSE06, 7% in DD-PBE0 and 18% in HISS (root mean squares). On average r²SCAN's were 7% lower, and HISS's 7% higher. The following tests are of the same methods in amorphous In–Ga–Zn oxides, and not in this film. Converged again in cells eight times as large, in r²SCAN at the lower cutoff, 61 barriers moved by 0.10 eV (root mean square; 12% of their mean), and most where the defect rearranges the film widely. Nine more had saddles whose filled level lay over r²SCAN's conduction edge or within 0.3 eV of it, and at least four of those ionised. Even with their electrons kept at the defect, the nine fell by 25% on average (17% in HSE06 at those structures), and two by over 75%. Nothing that this method gives for defects in this film has been checked against measurements. Against six measured amorphous oxides with Sn or Mg, HSE06's gaps were on average 31% too narrow, and HISS's and DD-PBE0's 12 and 15% off (root mean squares). What follows is of the same method in oxides of In, Ga and Zn alone. We found no measured barrier or rate that is known to be this defect's, so these values are unchecked. Models of films' anneals and transistors' drift that were built on like calculations have missed their tests against measurements."}, {"for": ["In:Nb = 5:1, in cells of 160 atoms, cooled at 30 K/ps"], "about": "Plane-wave PAW DFT, in periodic amorphous cells of 52 to 72 metal atoms that a learned potential quenched and r²SCAN relaxed. r²SCAN found the structures, and the hybrids are single points there. DD-PBE0 has 1/ε∞ of exact exchange, and HISS is a double range-separated hybrid. \"HSE06, relaxed\" is no single point, but has each structure converged again in HSE06. At each charge DFT relaxed starting structures about the site, and for a full shell that stayed there a learned potential proposed more. The lowest form at the site was taken, which needn't be the lowest in the cell. Where hops were searched, it then settled, step by step, into any lower minimum that it reaches with its electrons kept, either over less than 0.2 eV or, if that minimum is no hop away, by a way no higher than its lowest hop. Values are for the settled form unless they say otherwise. No search was made for single electrons on one or two Nb ions, which r²SCAN may not hold. Only forms with the H on metal were searched, and a hydroxyl beside trapped electrons may lie lower, as one did by 1.1 eV in r²SCAN in a cell of amorphous SnO₂. Further electrons count as the defect's if a metal within 4.2 Å of the H has a good share of them, so their trap may be a new bond beside it. Some starts at −1 moved metals, an O or the H by 1 to 3 Å to make room for one, and how fast such a form arises is unknown. The learned potential followed up only the first round of those starts, and only where that gave a new or lower form. A hop moves an O or H by over 1.5 Å to another site, or changes what an H is bonded to. It keeps any trapped electrons at every minimum and saddle on its way, and in r²SCAN has a barrier back of at least 0.15 eV. Its barrier is r²SCAN's highest saddle over the start, with no zero-point energy or correction for images. Where it has several, those within 0.1 eV of that one were tested too, and some lower ones, as where its prefactor is large. Its rate adds the waiting time over any of them that lengthens the wait by a quarter or more in some method. An untested one may still be the slowest. A rate is along that one way, and counts no time in any minimum but the start. A hop's end may fall further. A single hop may be undone, so these aren't the activation energies of diffusion. A hop is a site's lowest of its sort in r²SCAN, even where the defect would sooner ionise. A site has no value where none of that sort was converged, and may have none where its search suggests a lower one, so those that have one needn't be typical. Nor has it one in a method in which the hop is shallow, with a filled level at its start or a counted saddle over the conduction edge or within 0.3 eV of it. Two sites of a cell that give the same values, as where they lead to one form, count once. The methods share their sites, so they can agree on a difference that is only the sites' scatter, and the margin is only about one standard error of a difference. A random sample of defects was repeated, across some tens of amorphous oxides of In or Sn with various other cations. Against the RPA at the same structures, 227 barriers differed by 14% of their mean in r²SCAN, 8% in HSE06, 7% in DD-PBE0 and 18% in HISS (root mean squares). On average r²SCAN's were 7% lower, and HISS's 7% higher. The following tests are of the same methods in amorphous In–Ga–Zn oxides, and not in this film. Converged again in cells eight times as large, in r²SCAN at the lower cutoff, 61 barriers moved by 0.10 eV (root mean square; 12% of their mean), and most where the defect rearranges the film widely. Nine more had saddles whose filled level lay over r²SCAN's conduction edge or within 0.3 eV of it, and at least four of those ionised. Even with their electrons kept at the defect, the nine fell by 25% on average (17% in HSE06 at those structures), and two by over 75%. Nothing that this method gives for defects in this film has been checked against measurements. Against six measured amorphous oxides with Sn or Mg, HSE06's gaps were on average 31% too narrow, and HISS's and DD-PBE0's 12 and 15% off (root mean squares). What follows is of the same method in oxides of In, Ga and Zn alone. We found no measured barrier or rate that is known to be this defect's, so these values are unchecked. Models of films' anneals and transistors' drift that were built on like calculations have missed their tests against measurements."}, {"for": ["In:Ta = 5:1, in cells of 160 atoms, cooled at 30 K/ps"], "about": "Plane-wave PAW DFT, in periodic amorphous cells of 52 to 72 metal atoms that a learned potential quenched and r²SCAN relaxed. r²SCAN found the structures, and the hybrids are single points there. DD-PBE0 has 1/ε∞ of exact exchange, and HISS is a double range-separated hybrid. \"HSE06, relaxed\" is no single point, but has each structure converged again in HSE06. At each charge DFT relaxed starting structures about the site, and for a full shell that stayed there a learned potential proposed more. The lowest form at the site was taken, which needn't be the lowest in the cell. Where hops were searched, it then settled, step by step, into any lower minimum that it reaches with its electrons kept, either over less than 0.2 eV or, if that minimum is no hop away, by a way no higher than its lowest hop. Values are for the settled form unless they say otherwise. No search was made for single electrons on one or two Ta ions, which r²SCAN may not hold. Only forms with the H on metal were searched, and a hydroxyl beside trapped electrons may lie lower, as one did by 1.1 eV in r²SCAN in a cell of amorphous SnO₂. Further electrons count as the defect's if a metal within 4.2 Å of the H has a good share of them, so their trap may be a new bond beside it. Some starts at −1 moved metals, an O or the H by 1 to 3 Å to make room for one, and how fast such a form arises is unknown. The learned potential followed up only the first round of those starts, and only where that gave a new or lower form. A hop moves an O or H by over 1.5 Å to another site, or changes what an H is bonded to. It keeps any trapped electrons at every minimum and saddle on its way, and in r²SCAN has a barrier back of at least 0.15 eV. Its barrier is r²SCAN's highest saddle over the start, with no zero-point energy or correction for images. Where it has several, those within 0.1 eV of that one were tested too, and some lower ones, as where its prefactor is large. Its rate adds the waiting time over any of them that lengthens the wait by a quarter or more in some method. An untested one may still be the slowest. A rate is along that one way, and counts no time in any minimum but the start. A hop's end may fall further. A single hop may be undone, so these aren't the activation energies of diffusion. A hop is a site's lowest of its sort in r²SCAN, even where the defect would sooner ionise. A site has no value where none of that sort was converged, and may have none where its search suggests a lower one, so those that have one needn't be typical. Nor has it one in a method in which the hop is shallow, with a filled level at its start or a counted saddle over the conduction edge or within 0.3 eV of it. Two sites of a cell that give the same values, as where they lead to one form, count once. The methods share their sites, so they can agree on a difference that is only the sites' scatter, and the margin is only about one standard error of a difference. A random sample of defects was repeated, across some tens of amorphous oxides of In or Sn with various other cations. Against the RPA at the same structures, 227 barriers differed by 14% of their mean in r²SCAN, 8% in HSE06, 7% in DD-PBE0 and 18% in HISS (root mean squares). On average r²SCAN's were 7% lower, and HISS's 7% higher. The following tests are of the same methods in amorphous In–Ga–Zn oxides, and not in this film. Converged again in cells eight times as large, in r²SCAN at the lower cutoff, 61 barriers moved by 0.10 eV (root mean square; 12% of their mean), and most where the defect rearranges the film widely. Nine more had saddles whose filled level lay over r²SCAN's conduction edge or within 0.3 eV of it, and at least four of those ionised. Even with their electrons kept at the defect, the nine fell by 25% on average (17% in HSE06 at those structures), and two by over 75%. Nothing that this method gives for defects in this film has been checked against measurements. Against six measured amorphous oxides with Sn or Mg, HSE06's gaps were on average 31% too narrow, and HISS's and DD-PBE0's 12 and 15% off (root mean squares). What follows is of the same method in oxides of In, Ga and Zn alone. We found no measured barrier or rate that is known to be this defect's, so these values are unchecked. Models of films' anneals and transistors' drift that were built on like calculations have missed their tests against measurements."}, {"for": ["In:W = 5:1, in cells of 165 atoms, cooled at 30 K/ps"], "about": "Plane-wave PAW DFT, in periodic amorphous cells of 52 to 72 metal atoms that a learned potential quenched and r²SCAN relaxed. r²SCAN found the structures, and the hybrids are single points there. DD-PBE0 has 1/ε∞ of exact exchange, and HISS is a double range-separated hybrid. \"HSE06, relaxed\" is no single point, but has each structure converged again in HSE06. At each charge DFT relaxed starting structures about the site, and for a full shell that stayed there a learned potential proposed more. The lowest form at the site was taken, which needn't be the lowest in the cell. Where hops were searched, it then settled, step by step, into any lower minimum that it reaches with its electrons kept, either over less than 0.2 eV or, if that minimum is no hop away, by a way no higher than its lowest hop. Values are for the settled form unless they say otherwise. No search was made for single electrons on one or two W ions, which r²SCAN may not hold. Only forms with the H on metal were searched, and a hydroxyl beside trapped electrons may lie lower, as one did by 1.1 eV in r²SCAN in a cell of amorphous SnO₂. Further electrons count as the defect's if a metal within 4.2 Å of the H has a good share of them, so their trap may be a new bond beside it. Some starts at −1 moved metals, an O or the H by 1 to 3 Å to make room for one, and how fast such a form arises is unknown. The learned potential followed up only the first round of those starts, and only where that gave a new or lower form. A hop moves an O or H by over 1.5 Å to another site, or changes what an H is bonded to. It keeps any trapped electrons at every minimum and saddle on its way, and in r²SCAN has a barrier back of at least 0.15 eV. Its barrier is r²SCAN's highest saddle over the start, with no zero-point energy or correction for images. Where it has several, those within 0.1 eV of that one were tested too, and some lower ones, as where its prefactor is large. Its rate adds the waiting time over any of them that lengthens the wait by a quarter or more in some method. An untested one may still be the slowest. A rate is along that one way, and counts no time in any minimum but the start. A hop's end may fall further. A single hop may be undone, so these aren't the activation energies of diffusion. A hop is a site's lowest of its sort in r²SCAN, even where the defect would sooner ionise. A site has no value where none of that sort was converged, and may have none where its search suggests a lower one, so those that have one needn't be typical. Nor has it one in a method in which the hop is shallow, with a filled level at its start or a counted saddle over the conduction edge or within 0.3 eV of it. Two sites of a cell that give the same values, as where they lead to one form, count once. The methods share their sites, so they can agree on a difference that is only the sites' scatter, and the margin is only about one standard error of a difference. A random sample of defects was repeated, across some tens of amorphous oxides of In or Sn with various other cations. Against the RPA at the same structures, 227 barriers differed by 14% of their mean in r²SCAN, 8% in HSE06, 7% in DD-PBE0 and 18% in HISS (root mean squares). On average r²SCAN's were 7% lower, and HISS's 7% higher. The following tests are of the same methods in amorphous In–Ga–Zn oxides, and not in this film. Converged again in cells eight times as large, in r²SCAN at the lower cutoff, 61 barriers moved by 0.10 eV (root mean square; 12% of their mean), and most where the defect rearranges the film widely. Nine more had saddles whose filled level lay over r²SCAN's conduction edge or within 0.3 eV of it, and at least four of those ionised. Even with their electrons kept at the defect, the nine fell by 25% on average (17% in HSE06 at those structures), and two by over 75%. Nothing that this method gives for defects in this film has been checked against measurements. Against six measured amorphous oxides with Sn or Mg, HSE06's gaps were on average 31% too narrow, and HISS's and DD-PBE0's 12 and 15% off (root mean squares). What follows is of the same method in oxides of In, Ga and Zn alone. We found no measured barrier or rate that is known to be this defect's, so these values are unchecked. Models of films' anneals and transistors' drift that were built on like calculations have missed their tests against measurements."}], "members": [{"member": "In₂O₃, in cells of 150 atoms, cooled at 30 K/ps", "note": "Over 5 of 12 sites, with a standard error of about 0.14. In r²SCAN the defect would probably ionise first at 2 of them.", "r²SCAN": 1.03, "HSE06": 1.1, "DD-PBE0": 1.1, "HISS": 1.35, "HSE06, relaxed": 1.1}, {"member": "In:Mg = 5:1, in cells of 145 atoms, cooled at 30 K/ps", "note": "Over 7 of 12 sites, with a standard error of about 0.05.", "r²SCAN": 1.1, "HSE06": 1.12, "DD-PBE0": 1.14, "HISS": 1.34, "HSE06, relaxed": 1.12}, {"member": "In:Zn = 5:1, in cells of 174 atoms, cooled at 30 K/ps", "note": "Over 15 of 21 sites, with a standard error of about 0.10. In r²SCAN the defect would probably ionise first at 7 of them.", "r²SCAN": 1.08, "HSE06": 1.14, "DD-PBE0": 1.15, "HISS": 1.38, "HSE06, relaxed": 1.14}, {"member": "In:Y = 5:1, in cells of 150 atoms, cooled at 30 K/ps", "note": "Over 6 of 6 sites, with a standard error of about 0.16. In r²SCAN the defect would probably ionise first at 2 of them.", "r²SCAN": 1.16, "HSE06": 1.16, "DD-PBE0": 1.17, "HISS": 1.33, "HSE06, relaxed": 1.15}, {"member": "In:La = 5:1, in cells of 150 atoms, cooled at 30 K/ps", "note": "Over 5 of 6 sites, with a standard error of about 0.15. In r²SCAN the defect would probably ionise first at 1 of them.", "r²SCAN": 1.23, "HSE06": 1.26, "DD-PBE0": 1.27, "HISS": 1.47, "HSE06, relaxed": 1.26}, {"member": "In:Si = 5:1, in cells of 155 atoms, cooled at 30 K/ps", "note": "Over 11 of 12 sites, with a standard error of about 0.15. In r²SCAN the defect would probably ionise first at 2 of them.", "r²SCAN": 1.15, "HSE06": 1.19, "DD-PBE0": 1.23, "HISS": 1.41, "HSE06, relaxed": 1.19}, {"member": "In:Ge = 5:1, in cells of 155 atoms, cooled at 30 K/ps", "note": "Over 12 of 12 sites, with a standard error of about 0.11. In r²SCAN the defect would probably ionise first at 3 of them.", "r²SCAN": 1.05, "HSE06": 1.07, "DD-PBE0": 1.09, "HISS": 1.25, "HSE06, relaxed": 1.07}, {"member": "In:Sn = 5:1, in cells of 155 atoms, cooled at 30 K/ps", "note": "Over 9 of 12 sites, with a standard error of about 0.14. In r²SCAN the defect would probably ionise first at 3 of them.", "r²SCAN": 1.15, "HSE06": 1.18, "DD-PBE0": 1.19, "HISS": 1.37, "HSE06, relaxed": 1.17}, {"member": "In:Ti = 5:1, in cells of 155 atoms, cooled at 30 K/ps", "note": "Over 11 of 12 sites, with a standard error of about 0.14. In r²SCAN the defect would probably ionise first at 2 of them.", "r²SCAN": 1.11, "HSE06": 1.13, "DD-PBE0": 1.13, "HISS": 1.31, "HSE06, relaxed": 1.13}, {"member": "In:Hf = 5:1, in cells of 155 atoms, cooled at 30 K/ps", "note": "Over 10 of 12 sites, with a standard error of about 0.11. In r²SCAN the defect would probably ionise first at 3 of them.", "r²SCAN": 1.22, "HSE06": 1.23, "DD-PBE0": 1.23, "HISS": 1.43, "HSE06, relaxed": 1.23}, {"member": "In:Sb = 5:1, in cells of 160 atoms, cooled at 30 K/ps", "note": "Over 6 of 6 sites, with a standard error of about 0.24. In r²SCAN the defect would probably ionise first at 2 of them.", "r²SCAN": 0.86, "HSE06": 0.91, "DD-PBE0": 0.92, "HISS": 1.1, "HSE06, relaxed": 0.9}, {"member": "In:Nb = 5:1, in cells of 160 atoms, cooled at 30 K/ps", "note": "Over 5 of 6 sites, with a standard error of about 0.39.", "r²SCAN": 1.29, "HSE06": 1.3, "DD-PBE0": 1.3, "HISS": 1.5, "HSE06, relaxed": 1.31}, {"member": "In:Ta = 5:1, in cells of 160 atoms, cooled at 30 K/ps", "note": "Over 6 of 6 sites, with a standard error of about 0.10. In r²SCAN the defect would probably ionise first at 1 of them.", "r²SCAN": 1.21, "HSE06": 1.21, "DD-PBE0": 1.22, "HISS": 1.38, "HSE06, relaxed": 1.21}, {"member": "In:W = 5:1, in cells of 165 atoms, cooled at 30 K/ps", "note": "Over 11 of 12 sites, with a standard error of about 0.09. In r²SCAN the defect would probably ionise first at 1 of them.", "r²SCAN": 1.13, "HSE06": 1.15, "DD-PBE0": 1.17, "HISS": 1.34, "HSE06, relaxed": 1.15}], "agreement": {"margin": 0.55, "all methods": {"on_each_member's_sign": {"agree": 14, "disagree": 0}, "on_each_pair's_order": {"agree": 0, "disagree": 0, "too_close_to_tell": 91}}, "HSE06 against r²SCAN": {"on_each_member's_sign": {"agree": 14, "disagree": 0}, "on_each_pair's_order": {"agree": 0, "disagree": 0, "too_close_to_tell": 91}, "mean_difference": 0.0271, "mean_absolute_difference_as_percent_of_the_mean_size": 2.4, "mean_absolute_difference_in_changes_between_members_as_percent_of_their_mean_size": null}, "DD-PBE0 against r²SCAN": {"on_each_member's_sign": {"agree": 14, "disagree": 0}, "on_each_pair's_order": {"agree": 0, "disagree": 0, "too_close_to_tell": 91}, "mean_difference": 0.0386, "mean_absolute_difference_as_percent_of_the_mean_size": 3.4, "mean_absolute_difference_in_changes_between_members_as_percent_of_their_mean_size": null}, "HISS against r²SCAN": {"on_each_member's_sign": {"agree": 14, "disagree": 0}, "on_each_pair's_order": {"agree": 0, "disagree": 0, "too_close_to_tell": 91}, "mean_difference": 0.228, "mean_absolute_difference_as_percent_of_the_mean_size": 20.2, "mean_absolute_difference_in_changes_between_members_as_percent_of_their_mean_size": null}, "HSE06, relaxed against r²SCAN": {"on_each_member's_sign": {"agree": 14, "disagree": 0}, "on_each_pair's_order": {"agree": 0, "disagree": 0, "too_close_to_tell": 91}, "mean_difference": 0.0257, "mean_absolute_difference_as_percent_of_the_mean_size": 2.4, "mean_absolute_difference_in_changes_between_members_as_percent_of_their_mean_size": null}}}, {"quantity": "the mean over sites of log10 of the rate per second of the lowest hop found at charge +1 (from H on metal to a hydroxyl), at 400 °C", "methods_and_checks": [{"for": ["In₂O₃, in cells of 150 atoms, cooled at 30 K/ps", "In:Mg = 5:1, in cells of 145 atoms, cooled at 30 K/ps", "In:Y = 5:1, in cells of 150 atoms, cooled at 30 K/ps", "In:La = 5:1, in cells of 150 atoms, cooled at 30 K/ps", "In:Si = 5:1, in cells of 155 atoms, cooled at 30 K/ps", "In:Ge = 5:1, in cells of 155 atoms, cooled at 30 K/ps", "In:Sn = 5:1, in cells of 155 atoms, cooled at 30 K/ps", "In:Hf = 5:1, in cells of 155 atoms, cooled at 30 K/ps", "In:Sb = 5:1, in cells of 160 atoms, cooled at 30 K/ps"], "about": "Plane-wave PAW DFT, in periodic amorphous cells of 52 to 72 metal atoms that a learned potential quenched and r²SCAN relaxed. r²SCAN found the structures, and the hybrids are single points there. DD-PBE0 has 1/ε∞ of exact exchange, and HISS is a double range-separated hybrid. \"HSE06, relaxed\" is no single point, but has each structure converged again in HSE06. At each charge DFT relaxed starting structures about the site, and for a full shell that stayed there a learned potential proposed more. The lowest form at the site was taken, which needn't be the lowest in the cell. Where hops were searched, it then settled, step by step, into any lower minimum that it reaches with its electrons kept, either over less than 0.2 eV or, if that minimum is no hop away, by a way no higher than its lowest hop. Values are for the settled form unless they say otherwise. Only forms with the H on metal were searched, and a hydroxyl beside trapped electrons may lie lower, as one did by 1.1 eV in r²SCAN in a cell of amorphous SnO₂. Further electrons count as the defect's if a metal within 4.2 Å of the H has a good share of them, so their trap may be a new bond beside it. Some starts at −1 moved metals, an O or the H by 1 to 3 Å to make room for one, and how fast such a form arises is unknown. The learned potential followed up only the first round of those starts, and only where that gave a new or lower form. A hop moves an O or H by over 1.5 Å to another site, or changes what an H is bonded to. It keeps any trapped electrons at every minimum and saddle on its way, and in r²SCAN has a barrier back of at least 0.15 eV. Its barrier is r²SCAN's highest saddle over the start, with no zero-point energy or correction for images. Where it has several, those within 0.1 eV of that one were tested too, and some lower ones, as where its prefactor is large. Its rate adds the waiting time over any of them that lengthens the wait by a quarter or more in some method. An untested one may still be the slowest. A rate is along that one way, and counts no time in any minimum but the start. A hop's end may fall further. A single hop may be undone, so these aren't the activation energies of diffusion. A hop is a site's lowest of its sort in r²SCAN, even where the defect would sooner ionise. A site has no value where none of that sort was converged, and may have none where its search suggests a lower one, so those that have one needn't be typical. Nor has it one in a method in which the hop is shallow, with a filled level at its start or a counted saddle over the conduction edge or within 0.3 eV of it. Rates are from harmonic transition-state theory with quantum modes and no thermal expansion, times Skodje and Truhlar's tunnelling factor for a parabolic barrier. A prefactor is one saddle's rate divided by exp(−barrier/kT), so it includes the zero-point energy, which the barrier leaves out. Every method's rate has r²SCAN's prefactor, in which any other mode within 15 cm⁻¹ of zero counts as 15. Two sites of a cell that give the same values, as where they lead to one form, count once. The methods share their sites, so they can agree on a difference that is only the sites' scatter, and the margin is only about one standard error of a difference. A random sample of defects was repeated, across some tens of amorphous oxides of In or Sn with various other cations. Against the RPA at the same structures, 227 barriers differed by 14% of their mean in r²SCAN, 8% in HSE06, 7% in DD-PBE0 and 18% in HISS (root mean squares). On average r²SCAN's were 7% lower, and HISS's 7% higher. The following tests are of the same methods in amorphous In–Ga–Zn oxides, and not in this film. Converged again in cells eight times as large, in r²SCAN at the lower cutoff, 61 barriers moved by 0.10 eV (root mean square; 12% of their mean), and most where the defect rearranges the film widely. Nine more had saddles whose filled level lay over r²SCAN's conduction edge or within 0.3 eV of it, and at least four of those ionised. Even with their electrons kept at the defect, the nine fell by 25% on average (17% in HSE06 at those structures), and two by over 75%. Nothing that this method gives for defects in this film has been checked against measurements. Against six measured amorphous oxides with Sn or Mg, HSE06's gaps were on average 31% too narrow, and HISS's and DD-PBE0's 12 and 15% off (root mean squares). What follows is of the same method in oxides of In, Ga and Zn alone. We found no measured barrier or rate that is known to be this defect's, so these values are unchecked. Models of films' anneals and transistors' drift that were built on like calculations have missed their tests against measurements."}, {"for": ["In:Zn = 5:1, in cells of 174 atoms, cooled at 30 K/ps"], "about": "Plane-wave PAW DFT, in periodic amorphous cells of about 72 metal atoms that a learned potential quenched and r²SCAN relaxed. r²SCAN found the structures, and the hybrids are single points there. DD-PBE0 has 1/ε∞ of exact exchange, and HISS is a double range-separated hybrid. \"HSE06, relaxed\" is no single point, but has each structure converged again in HSE06. At each charge DFT relaxed starting structures about the site, and for a full shell that stayed there a learned potential proposed more. The lowest form at the site was taken, which needn't be the lowest in the cell. Where hops were searched, it then settled, step by step, into any lower minimum that it reaches with its electrons kept, either over less than 0.2 eV or, if that minimum is no hop away, by a way no higher than its lowest hop. Values are for the settled form unless they say otherwise. Only forms with the H on metal were searched, and a hydroxyl beside trapped electrons may lie lower. Further electrons count as the defect's if a metal within 4.2 Å of the H has a good share of them, so their trap may be a new bond beside it. Some starts at −1 moved metals or an O by 1 to 3 Å to make room for one, and how fast such a form arises is unknown. The learned potential followed up only the first round of those starts, and only where that gave a new or lower form. A hop moves an O or H by over 1.5 Å to another site, or changes what an H is bonded to. It keeps any trapped electrons at every minimum and saddle on its way, and in r²SCAN has a barrier back of at least 0.15 eV. Its barrier is r²SCAN's highest saddle over the start, with no zero-point energy or correction for images. Where it has several, those within 0.1 eV of that one were tested too, and some lower ones, as where its prefactor is large. Its rate adds the waiting time over any of them that lengthens the wait by a quarter or more in some method. An untested one may still be the slowest. A rate is along that one way, and counts no time in any minimum but the start. A hop's end may fall further. A single hop may be undone, so these aren't the activation energies of diffusion. A hop is a site's lowest of its sort in r²SCAN, even where the defect would sooner ionise. A site has no value where none of that sort was converged, and may have none where its search suggests a lower one, so those that have one needn't be typical. Nor has it one in a method in which the hop is shallow, with a filled level at its start or a counted saddle over the conduction edge or within 0.3 eV of it. Rates are from harmonic transition-state theory with quantum modes and no thermal expansion, times Skodje and Truhlar's tunnelling factor for a parabolic barrier. A prefactor is one saddle's rate divided by exp(−barrier/kT), so it includes the zero-point energy, which the barrier leaves out. Every method's rate has r²SCAN's prefactor, in which any other mode within 15 cm⁻¹ of zero counts as 15. Two sites of a cell that give the same values, as where they lead to one form, count once. The methods share their sites, so they can agree on a difference that is only the sites' scatter, and the margin is only about one standard error of a difference. Against the RPA at the same structures, 36 barriers of defects with H were on average 12% lower in r²SCAN, and 7 to 8% in HSE06 and DD-PBE0, while HISS's scattered by 12%. For 24 of bare vacancies, the root mean square difference was 5% in HSE06 and DD-PBE0, 10% in r²SCAN and 14% in HISS. Converged again in cells eight times as large, in r²SCAN at the lower cutoff, 61 barriers moved by 0.10 eV (root mean square; 12% of their mean), and most where the defect rearranges the film widely. Nine more had saddles whose filled level lay over r²SCAN's conduction edge or within 0.3 eV of it, and at least four of those ionised. Even with their electrons kept at the defect, the nine fell by 25% on average (17% in HSE06 at those structures), and two by over 75%. We found no measured barrier or rate that is known to be this defect's, so these values are unchecked. Models of films' anneals and transistors' drift that were built on like calculations have missed their tests against measurements."}, {"for": ["In:Ti = 5:1, in cells of 155 atoms, cooled at 30 K/ps"], "about": "Plane-wave PAW DFT, in periodic amorphous cells of 52 to 72 metal atoms that a learned potential quenched and r²SCAN relaxed. r²SCAN found the structures, and the hybrids are single points there. DD-PBE0 has 1/ε∞ of exact exchange, and HISS is a double range-separated hybrid. \"HSE06, relaxed\" is no single point, but has each structure converged again in HSE06. At each charge DFT relaxed starting structures about the site, and for a full shell that stayed there a learned potential proposed more. The lowest form at the site was taken, which needn't be the lowest in the cell. Where hops were searched, it then settled, step by step, into any lower minimum that it reaches with its electrons kept, either over less than 0.2 eV or, if that minimum is no hop away, by a way no higher than its lowest hop. Values are for the settled form unless they say otherwise. No search was made for single electrons on one or two Ti ions, which r²SCAN may not hold. Only forms with the H on metal were searched, and a hydroxyl beside trapped electrons may lie lower, as one did by 1.1 eV in r²SCAN in a cell of amorphous SnO₂. Further electrons count as the defect's if a metal within 4.2 Å of the H has a good share of them, so their trap may be a new bond beside it. Some starts at −1 moved metals, an O or the H by 1 to 3 Å to make room for one, and how fast such a form arises is unknown. The learned potential followed up only the first round of those starts, and only where that gave a new or lower form. A hop moves an O or H by over 1.5 Å to another site, or changes what an H is bonded to. It keeps any trapped electrons at every minimum and saddle on its way, and in r²SCAN has a barrier back of at least 0.15 eV. Its barrier is r²SCAN's highest saddle over the start, with no zero-point energy or correction for images. Where it has several, those within 0.1 eV of that one were tested too, and some lower ones, as where its prefactor is large. Its rate adds the waiting time over any of them that lengthens the wait by a quarter or more in some method. An untested one may still be the slowest. A rate is along that one way, and counts no time in any minimum but the start. A hop's end may fall further. A single hop may be undone, so these aren't the activation energies of diffusion. A hop is a site's lowest of its sort in r²SCAN, even where the defect would sooner ionise. A site has no value where none of that sort was converged, and may have none where its search suggests a lower one, so those that have one needn't be typical. Nor has it one in a method in which the hop is shallow, with a filled level at its start or a counted saddle over the conduction edge or within 0.3 eV of it. Rates are from harmonic transition-state theory with quantum modes and no thermal expansion, times Skodje and Truhlar's tunnelling factor for a parabolic barrier. A prefactor is one saddle's rate divided by exp(−barrier/kT), so it includes the zero-point energy, which the barrier leaves out. Every method's rate has r²SCAN's prefactor, in which any other mode within 15 cm⁻¹ of zero counts as 15. Two sites of a cell that give the same values, as where they lead to one form, count once. The methods share their sites, so they can agree on a difference that is only the sites' scatter, and the margin is only about one standard error of a difference. A random sample of defects was repeated, across some tens of amorphous oxides of In or Sn with various other cations. Against the RPA at the same structures, 227 barriers differed by 14% of their mean in r²SCAN, 8% in HSE06, 7% in DD-PBE0 and 18% in HISS (root mean squares). On average r²SCAN's were 7% lower, and HISS's 7% higher. The following tests are of the same methods in amorphous In–Ga–Zn oxides, and not in this film. Converged again in cells eight times as large, in r²SCAN at the lower cutoff, 61 barriers moved by 0.10 eV (root mean square; 12% of their mean), and most where the defect rearranges the film widely. Nine more had saddles whose filled level lay over r²SCAN's conduction edge or within 0.3 eV of it, and at least four of those ionised. Even with their electrons kept at the defect, the nine fell by 25% on average (17% in HSE06 at those structures), and two by over 75%. Nothing that this method gives for defects in this film has been checked against measurements. Against six measured amorphous oxides with Sn or Mg, HSE06's gaps were on average 31% too narrow, and HISS's and DD-PBE0's 12 and 15% off (root mean squares). What follows is of the same method in oxides of In, Ga and Zn alone. We found no measured barrier or rate that is known to be this defect's, so these values are unchecked. Models of films' anneals and transistors' drift that were built on like calculations have missed their tests against measurements."}, {"for": ["In:Nb = 5:1, in cells of 160 atoms, cooled at 30 K/ps"], "about": "Plane-wave PAW DFT, in periodic amorphous cells of 52 to 72 metal atoms that a learned potential quenched and r²SCAN relaxed. r²SCAN found the structures, and the hybrids are single points there. DD-PBE0 has 1/ε∞ of exact exchange, and HISS is a double range-separated hybrid. \"HSE06, relaxed\" is no single point, but has each structure converged again in HSE06. At each charge DFT relaxed starting structures about the site, and for a full shell that stayed there a learned potential proposed more. The lowest form at the site was taken, which needn't be the lowest in the cell. Where hops were searched, it then settled, step by step, into any lower minimum that it reaches with its electrons kept, either over less than 0.2 eV or, if that minimum is no hop away, by a way no higher than its lowest hop. Values are for the settled form unless they say otherwise. No search was made for single electrons on one or two Nb ions, which r²SCAN may not hold. Only forms with the H on metal were searched, and a hydroxyl beside trapped electrons may lie lower, as one did by 1.1 eV in r²SCAN in a cell of amorphous SnO₂. Further electrons count as the defect's if a metal within 4.2 Å of the H has a good share of them, so their trap may be a new bond beside it. Some starts at −1 moved metals, an O or the H by 1 to 3 Å to make room for one, and how fast such a form arises is unknown. The learned potential followed up only the first round of those starts, and only where that gave a new or lower form. A hop moves an O or H by over 1.5 Å to another site, or changes what an H is bonded to. It keeps any trapped electrons at every minimum and saddle on its way, and in r²SCAN has a barrier back of at least 0.15 eV. Its barrier is r²SCAN's highest saddle over the start, with no zero-point energy or correction for images. Where it has several, those within 0.1 eV of that one were tested too, and some lower ones, as where its prefactor is large. Its rate adds the waiting time over any of them that lengthens the wait by a quarter or more in some method. An untested one may still be the slowest. A rate is along that one way, and counts no time in any minimum but the start. A hop's end may fall further. A single hop may be undone, so these aren't the activation energies of diffusion. A hop is a site's lowest of its sort in r²SCAN, even where the defect would sooner ionise. A site has no value where none of that sort was converged, and may have none where its search suggests a lower one, so those that have one needn't be typical. Nor has it one in a method in which the hop is shallow, with a filled level at its start or a counted saddle over the conduction edge or within 0.3 eV of it. Rates are from harmonic transition-state theory with quantum modes and no thermal expansion, times Skodje and Truhlar's tunnelling factor for a parabolic barrier. A prefactor is one saddle's rate divided by exp(−barrier/kT), so it includes the zero-point energy, which the barrier leaves out. Every method's rate has r²SCAN's prefactor, in which any other mode within 15 cm⁻¹ of zero counts as 15. Two sites of a cell that give the same values, as where they lead to one form, count once. The methods share their sites, so they can agree on a difference that is only the sites' scatter, and the margin is only about one standard error of a difference. A random sample of defects was repeated, across some tens of amorphous oxides of In or Sn with various other cations. Against the RPA at the same structures, 227 barriers differed by 14% of their mean in r²SCAN, 8% in HSE06, 7% in DD-PBE0 and 18% in HISS (root mean squares). On average r²SCAN's were 7% lower, and HISS's 7% higher. The following tests are of the same methods in amorphous In–Ga–Zn oxides, and not in this film. Converged again in cells eight times as large, in r²SCAN at the lower cutoff, 61 barriers moved by 0.10 eV (root mean square; 12% of their mean), and most where the defect rearranges the film widely. Nine more had saddles whose filled level lay over r²SCAN's conduction edge or within 0.3 eV of it, and at least four of those ionised. Even with their electrons kept at the defect, the nine fell by 25% on average (17% in HSE06 at those structures), and two by over 75%. Nothing that this method gives for defects in this film has been checked against measurements. Against six measured amorphous oxides with Sn or Mg, HSE06's gaps were on average 31% too narrow, and HISS's and DD-PBE0's 12 and 15% off (root mean squares). What follows is of the same method in oxides of In, Ga and Zn alone. We found no measured barrier or rate that is known to be this defect's, so these values are unchecked. Models of films' anneals and transistors' drift that were built on like calculations have missed their tests against measurements."}, {"for": ["In:Ta = 5:1, in cells of 160 atoms, cooled at 30 K/ps"], "about": "Plane-wave PAW DFT, in periodic amorphous cells of 52 to 72 metal atoms that a learned potential quenched and r²SCAN relaxed. r²SCAN found the structures, and the hybrids are single points there. DD-PBE0 has 1/ε∞ of exact exchange, and HISS is a double range-separated hybrid. \"HSE06, relaxed\" is no single point, but has each structure converged again in HSE06. At each charge DFT relaxed starting structures about the site, and for a full shell that stayed there a learned potential proposed more. The lowest form at the site was taken, which needn't be the lowest in the cell. Where hops were searched, it then settled, step by step, into any lower minimum that it reaches with its electrons kept, either over less than 0.2 eV or, if that minimum is no hop away, by a way no higher than its lowest hop. Values are for the settled form unless they say otherwise. No search was made for single electrons on one or two Ta ions, which r²SCAN may not hold. Only forms with the H on metal were searched, and a hydroxyl beside trapped electrons may lie lower, as one did by 1.1 eV in r²SCAN in a cell of amorphous SnO₂. Further electrons count as the defect's if a metal within 4.2 Å of the H has a good share of them, so their trap may be a new bond beside it. Some starts at −1 moved metals, an O or the H by 1 to 3 Å to make room for one, and how fast such a form arises is unknown. The learned potential followed up only the first round of those starts, and only where that gave a new or lower form. A hop moves an O or H by over 1.5 Å to another site, or changes what an H is bonded to. It keeps any trapped electrons at every minimum and saddle on its way, and in r²SCAN has a barrier back of at least 0.15 eV. Its barrier is r²SCAN's highest saddle over the start, with no zero-point energy or correction for images. Where it has several, those within 0.1 eV of that one were tested too, and some lower ones, as where its prefactor is large. Its rate adds the waiting time over any of them that lengthens the wait by a quarter or more in some method. An untested one may still be the slowest. A rate is along that one way, and counts no time in any minimum but the start. A hop's end may fall further. A single hop may be undone, so these aren't the activation energies of diffusion. A hop is a site's lowest of its sort in r²SCAN, even where the defect would sooner ionise. A site has no value where none of that sort was converged, and may have none where its search suggests a lower one, so those that have one needn't be typical. Nor has it one in a method in which the hop is shallow, with a filled level at its start or a counted saddle over the conduction edge or within 0.3 eV of it. Rates are from harmonic transition-state theory with quantum modes and no thermal expansion, times Skodje and Truhlar's tunnelling factor for a parabolic barrier. A prefactor is one saddle's rate divided by exp(−barrier/kT), so it includes the zero-point energy, which the barrier leaves out. Every method's rate has r²SCAN's prefactor, in which any other mode within 15 cm⁻¹ of zero counts as 15. Two sites of a cell that give the same values, as where they lead to one form, count once. The methods share their sites, so they can agree on a difference that is only the sites' scatter, and the margin is only about one standard error of a difference. A random sample of defects was repeated, across some tens of amorphous oxides of In or Sn with various other cations. Against the RPA at the same structures, 227 barriers differed by 14% of their mean in r²SCAN, 8% in HSE06, 7% in DD-PBE0 and 18% in HISS (root mean squares). On average r²SCAN's were 7% lower, and HISS's 7% higher. The following tests are of the same methods in amorphous In–Ga–Zn oxides, and not in this film. Converged again in cells eight times as large, in r²SCAN at the lower cutoff, 61 barriers moved by 0.10 eV (root mean square; 12% of their mean), and most where the defect rearranges the film widely. Nine more had saddles whose filled level lay over r²SCAN's conduction edge or within 0.3 eV of it, and at least four of those ionised. Even with their electrons kept at the defect, the nine fell by 25% on average (17% in HSE06 at those structures), and two by over 75%. Nothing that this method gives for defects in this film has been checked against measurements. Against six measured amorphous oxides with Sn or Mg, HSE06's gaps were on average 31% too narrow, and HISS's and DD-PBE0's 12 and 15% off (root mean squares). What follows is of the same method in oxides of In, Ga and Zn alone. We found no measured barrier or rate that is known to be this defect's, so these values are unchecked. Models of films' anneals and transistors' drift that were built on like calculations have missed their tests against measurements."}, {"for": ["In:W = 5:1, in cells of 165 atoms, cooled at 30 K/ps"], "about": "Plane-wave PAW DFT, in periodic amorphous cells of 52 to 72 metal atoms that a learned potential quenched and r²SCAN relaxed. r²SCAN found the structures, and the hybrids are single points there. DD-PBE0 has 1/ε∞ of exact exchange, and HISS is a double range-separated hybrid. \"HSE06, relaxed\" is no single point, but has each structure converged again in HSE06. At each charge DFT relaxed starting structures about the site, and for a full shell that stayed there a learned potential proposed more. The lowest form at the site was taken, which needn't be the lowest in the cell. Where hops were searched, it then settled, step by step, into any lower minimum that it reaches with its electrons kept, either over less than 0.2 eV or, if that minimum is no hop away, by a way no higher than its lowest hop. Values are for the settled form unless they say otherwise. No search was made for single electrons on one or two W ions, which r²SCAN may not hold. Only forms with the H on metal were searched, and a hydroxyl beside trapped electrons may lie lower, as one did by 1.1 eV in r²SCAN in a cell of amorphous SnO₂. Further electrons count as the defect's if a metal within 4.2 Å of the H has a good share of them, so their trap may be a new bond beside it. Some starts at −1 moved metals, an O or the H by 1 to 3 Å to make room for one, and how fast such a form arises is unknown. The learned potential followed up only the first round of those starts, and only where that gave a new or lower form. A hop moves an O or H by over 1.5 Å to another site, or changes what an H is bonded to. It keeps any trapped electrons at every minimum and saddle on its way, and in r²SCAN has a barrier back of at least 0.15 eV. Its barrier is r²SCAN's highest saddle over the start, with no zero-point energy or correction for images. Where it has several, those within 0.1 eV of that one were tested too, and some lower ones, as where its prefactor is large. Its rate adds the waiting time over any of them that lengthens the wait by a quarter or more in some method. An untested one may still be the slowest. A rate is along that one way, and counts no time in any minimum but the start. A hop's end may fall further. A single hop may be undone, so these aren't the activation energies of diffusion. A hop is a site's lowest of its sort in r²SCAN, even where the defect would sooner ionise. A site has no value where none of that sort was converged, and may have none where its search suggests a lower one, so those that have one needn't be typical. Nor has it one in a method in which the hop is shallow, with a filled level at its start or a counted saddle over the conduction edge or within 0.3 eV of it. Rates are from harmonic transition-state theory with quantum modes and no thermal expansion, times Skodje and Truhlar's tunnelling factor for a parabolic barrier. A prefactor is one saddle's rate divided by exp(−barrier/kT), so it includes the zero-point energy, which the barrier leaves out. Every method's rate has r²SCAN's prefactor, in which any other mode within 15 cm⁻¹ of zero counts as 15. Two sites of a cell that give the same values, as where they lead to one form, count once. The methods share their sites, so they can agree on a difference that is only the sites' scatter, and the margin is only about one standard error of a difference. A random sample of defects was repeated, across some tens of amorphous oxides of In or Sn with various other cations. Against the RPA at the same structures, 227 barriers differed by 14% of their mean in r²SCAN, 8% in HSE06, 7% in DD-PBE0 and 18% in HISS (root mean squares). On average r²SCAN's were 7% lower, and HISS's 7% higher. The following tests are of the same methods in amorphous In–Ga–Zn oxides, and not in this film. Converged again in cells eight times as large, in r²SCAN at the lower cutoff, 61 barriers moved by 0.10 eV (root mean square; 12% of their mean), and most where the defect rearranges the film widely. Nine more had saddles whose filled level lay over r²SCAN's conduction edge or within 0.3 eV of it, and at least four of those ionised. Even with their electrons kept at the defect, the nine fell by 25% on average (17% in HSE06 at those structures), and two by over 75%. Nothing that this method gives for defects in this film has been checked against measurements. Against six measured amorphous oxides with Sn or Mg, HSE06's gaps were on average 31% too narrow, and HISS's and DD-PBE0's 12 and 15% off (root mean squares). What follows is of the same method in oxides of In, Ga and Zn alone. We found no measured barrier or rate that is known to be this defect's, so these values are unchecked. Models of films' anneals and transistors' drift that were built on like calculations have missed their tests against measurements."}], "members": [{"member": "In₂O₃, in cells of 150 atoms, cooled at 30 K/ps", "note": "Over 5 of 12 sites, with a standard error of about 1.06. In r²SCAN the defect would probably ionise first at 2 of them.", "r²SCAN": 6.6, "HSE06": 6.0, "DD-PBE0": 6.0, "HISS": 4.1, "HSE06, relaxed": 6.0}, {"member": "In:Mg = 5:1, in cells of 145 atoms, cooled at 30 K/ps", "note": "Over 7 of 12 sites, with a standard error of about 0.56.", "r²SCAN": 5.5, "HSE06": 5.4, "DD-PBE0": 5.2, "HISS": 3.8, "HSE06, relaxed": 5.4}, {"member": "In:Zn = 5:1, in cells of 174 atoms, cooled at 30 K/ps", "note": "Over 15 of 21 sites, with a standard error of about 0.68. In r²SCAN the defect would probably ionise first at 7 of them.", "r²SCAN": 5.7, "HSE06": 5.3, "DD-PBE0": 5.2, "HISS": 3.5, "HSE06, relaxed": 5.3}, {"member": "In:Y = 5:1, in cells of 150 atoms, cooled at 30 K/ps", "note": "Over 6 of 6 sites, with a standard error of about 1.34. In r²SCAN the defect would probably ionise first at 2 of them.", "r²SCAN": 5.1, "HSE06": 5.1, "DD-PBE0": 5.0, "HISS": 3.8, "HSE06, relaxed": 5.1}, {"member": "In:La = 5:1, in cells of 150 atoms, cooled at 30 K/ps", "note": "Over 5 of 6 sites, with a standard error of about 0.89. In r²SCAN the defect would probably ionise first at 1 of them.", "r²SCAN": 4.4, "HSE06": 4.2, "DD-PBE0": 4.1, "HISS": 2.6, "HSE06, relaxed": 4.2}, {"member": "In:Si = 5:1, in cells of 155 atoms, cooled at 30 K/ps", "note": "Over 11 of 12 sites, with a standard error of about 1.04. In r²SCAN the defect would probably ionise first at 2 of them.", "r²SCAN": 5.1, "HSE06": 4.8, "DD-PBE0": 4.5, "HISS": 3.2, "HSE06, relaxed": 4.8}, {"member": "In:Ge = 5:1, in cells of 155 atoms, cooled at 30 K/ps", "note": "Over 12 of 12 sites, with a standard error of about 0.65. In r²SCAN the defect would probably ionise first at 3 of them.", "r²SCAN": 5.9, "HSE06": 5.8, "DD-PBE0": 5.6, "HISS": 4.4, "HSE06, relaxed": 5.8}, {"member": "In:Sn = 5:1, in cells of 155 atoms, cooled at 30 K/ps", "note": "Over 9 of 12 sites, with a standard error of about 0.90. In r²SCAN the defect would probably ionise first at 3 of them.", "r²SCAN": 5.3, "HSE06": 5.0, "DD-PBE0": 5.0, "HISS": 3.6, "HSE06, relaxed": 5.1}, {"member": "In:Ti = 5:1, in cells of 155 atoms, cooled at 30 K/ps", "note": "Over 11 of 12 sites, with a standard error of about 1.11. In r²SCAN the defect would probably ionise first at 2 of them.", "r²SCAN": 5.6, "HSE06": 5.4, "DD-PBE0": 5.4, "HISS": 4.1, "HSE06, relaxed": 5.4}, {"member": "In:Hf = 5:1, in cells of 155 atoms, cooled at 30 K/ps", "note": "Over 10 of 12 sites, with a standard error of about 0.84. In r²SCAN the defect would probably ionise first at 3 of them.", "r²SCAN": 4.4, "HSE06": 4.4, "DD-PBE0": 4.3, "HISS": 2.9, "HSE06, relaxed": 4.4}, {"member": "In:Sb = 5:1, in cells of 160 atoms, cooled at 30 K/ps", "note": "Over 6 of 6 sites, with a standard error of about 1.69. In r²SCAN the defect would probably ionise first at 2 of them.", "r²SCAN": 7.1, "HSE06": 6.7, "DD-PBE0": 6.6, "HISS": 5.3, "HSE06, relaxed": 6.8}, {"member": "In:Nb = 5:1, in cells of 160 atoms, cooled at 30 K/ps", "note": "Over 5 of 6 sites, with a standard error of about 2.75.", "r²SCAN": 4.5, "HSE06": 4.5, "DD-PBE0": 4.4, "HISS": 2.9, "HSE06, relaxed": 4.4}, {"member": "In:Ta = 5:1, in cells of 160 atoms, cooled at 30 K/ps", "note": "Over 6 of 6 sites, with a standard error of about 0.59. In r²SCAN the defect would probably ionise first at 1 of them.", "r²SCAN": 4.7, "HSE06": 4.6, "DD-PBE0": 4.6, "HISS": 3.4, "HSE06, relaxed": 4.6}, {"member": "In:W = 5:1, in cells of 165 atoms, cooled at 30 K/ps", "note": "Over 11 of 12 sites, with a standard error of about 0.66. In r²SCAN the defect would probably ionise first at 1 of them.", "r²SCAN": 5.2, "HSE06": 5.0, "DD-PBE0": 4.8, "HISS": 3.6, "HSE06, relaxed": 5.0}], "agreement": {"margin": 3.9, "all methods": {"on_each_member's_sign": {"agree": 4, "disagree": 0, "too_close_to_tell": 10}, "on_each_pair's_order": {"agree": 0, "disagree": 0, "too_close_to_tell": 91}}, "HSE06 against r²SCAN": {"on_each_member's_sign": {"agree": 14, "disagree": 0}, "on_each_pair's_order": {"agree": 0, "disagree": 0, "too_close_to_tell": 91}, "mean_difference": -0.207, "mean_absolute_difference_as_percent_of_the_mean_size": 3.9, "mean_absolute_difference_in_changes_between_members_as_percent_of_their_mean_size": null}, "DD-PBE0 against r²SCAN": {"on_each_member's_sign": {"agree": 14, "disagree": 0}, "on_each_pair's_order": {"agree": 0, "disagree": 0, "too_close_to_tell": 91}, "mean_difference": -0.314, "mean_absolute_difference_as_percent_of_the_mean_size": 5.9, "mean_absolute_difference_in_changes_between_members_as_percent_of_their_mean_size": null}, "HISS against r²SCAN": {"on_each_member's_sign": {"agree": 4, "disagree": 0, "too_close_to_tell": 10}, "on_each_pair's_order": {"agree": 0, "disagree": 0, "too_close_to_tell": 91}, "mean_difference": -1.71, "mean_absolute_difference_as_percent_of_the_mean_size": 31.8, "mean_absolute_difference_in_changes_between_members_as_percent_of_their_mean_size": null}, "HSE06, relaxed against r²SCAN": {"on_each_member's_sign": {"agree": 14, "disagree": 0}, "on_each_pair's_order": {"agree": 0, "disagree": 0, "too_close_to_tell": 91}, "mean_difference": -0.2, "mean_absolute_difference_as_percent_of_the_mean_size": 3.7, "mean_absolute_difference_in_changes_between_members_as_percent_of_their_mean_size": null}}}, {"quantity": "the mean over sites of the barrier of the lowest hop found at charge +1 (H moves among the metals), in eV", "methods_and_checks": [{"for": ["In₂O₃, in cells of 150 atoms, cooled at 30 K/ps", "In:Mg = 5:1, in cells of 145 atoms, cooled at 30 K/ps", "In:Y = 5:1, in cells of 150 atoms, cooled at 30 K/ps", "In:La = 5:1, in cells of 150 atoms, cooled at 30 K/ps", "In:Si = 5:1, in cells of 155 atoms, cooled at 30 K/ps", "In:Ge = 5:1, in cells of 155 atoms, cooled at 30 K/ps", "In:Sn = 5:1, in cells of 155 atoms, cooled at 30 K/ps", "In:Hf = 5:1, in cells of 155 atoms, cooled at 30 K/ps", "In:Sb = 5:1, in cells of 160 atoms, cooled at 30 K/ps"], "about": "Plane-wave PAW DFT, in periodic amorphous cells of 52 to 72 metal atoms that a learned potential quenched and r²SCAN relaxed. r²SCAN found the structures, and the hybrids are single points there. DD-PBE0 has 1/ε∞ of exact exchange, and HISS is a double range-separated hybrid. \"HSE06, relaxed\" is no single point, but has each structure converged again in HSE06. At each charge DFT relaxed starting structures about the site, and for a full shell that stayed there a learned potential proposed more. The lowest form at the site was taken, which needn't be the lowest in the cell. Where hops were searched, it then settled, step by step, into any lower minimum that it reaches with its electrons kept, either over less than 0.2 eV or, if that minimum is no hop away, by a way no higher than its lowest hop. Values are for the settled form unless they say otherwise. Only forms with the H on metal were searched, and a hydroxyl beside trapped electrons may lie lower, as one did by 1.1 eV in r²SCAN in a cell of amorphous SnO₂. Further electrons count as the defect's if a metal within 4.2 Å of the H has a good share of them, so their trap may be a new bond beside it. Some starts at −1 moved metals, an O or the H by 1 to 3 Å to make room for one, and how fast such a form arises is unknown. The learned potential followed up only the first round of those starts, and only where that gave a new or lower form. A hop moves an O or H by over 1.5 Å to another site, or changes what an H is bonded to. It keeps any trapped electrons at every minimum and saddle on its way, and in r²SCAN has a barrier back of at least 0.15 eV. Its barrier is r²SCAN's highest saddle over the start, with no zero-point energy or correction for images. Where it has several, those within 0.1 eV of that one were tested too, and some lower ones, as where its prefactor is large. Its rate adds the waiting time over any of them that lengthens the wait by a quarter or more in some method. An untested one may still be the slowest. A rate is along that one way, and counts no time in any minimum but the start. A hop's end may fall further. A single hop may be undone, so these aren't the activation energies of diffusion. A hop is a site's lowest of its sort in r²SCAN, even where the defect would sooner ionise. A site has no value where none of that sort was converged, and may have none where its search suggests a lower one, so those that have one needn't be typical. Nor has it one in a method in which the hop is shallow, with a filled level at its start or a counted saddle over the conduction edge or within 0.3 eV of it. Two sites of a cell that give the same values, as where they lead to one form, count once. The methods share their sites, so they can agree on a difference that is only the sites' scatter, and the margin is only about one standard error of a difference. A random sample of defects was repeated, across some tens of amorphous oxides of In or Sn with various other cations. Against the RPA at the same structures, 227 barriers differed by 14% of their mean in r²SCAN, 8% in HSE06, 7% in DD-PBE0 and 18% in HISS (root mean squares). On average r²SCAN's were 7% lower, and HISS's 7% higher. The following tests are of the same methods in amorphous In–Ga–Zn oxides, and not in this film. Converged again in cells eight times as large, in r²SCAN at the lower cutoff, 61 barriers moved by 0.10 eV (root mean square; 12% of their mean), and most where the defect rearranges the film widely. Nine more had saddles whose filled level lay over r²SCAN's conduction edge or within 0.3 eV of it, and at least four of those ionised. Even with their electrons kept at the defect, the nine fell by 25% on average (17% in HSE06 at those structures), and two by over 75%. Nothing that this method gives for defects in this film has been checked against measurements. Against six measured amorphous oxides with Sn or Mg, HSE06's gaps were on average 31% too narrow, and HISS's and DD-PBE0's 12 and 15% off (root mean squares). What follows is of the same method in oxides of In, Ga and Zn alone. We found no measured barrier or rate that is known to be this defect's, so these values are unchecked. Models of films' anneals and transistors' drift that were built on like calculations have missed their tests against measurements."}, {"for": ["In:Zn = 5:1, in cells of 174 atoms, cooled at 30 K/ps"], "about": "Plane-wave PAW DFT, in periodic amorphous cells of about 72 metal atoms that a learned potential quenched and r²SCAN relaxed. r²SCAN found the structures, and the hybrids are single points there. DD-PBE0 has 1/ε∞ of exact exchange, and HISS is a double range-separated hybrid. \"HSE06, relaxed\" is no single point, but has each structure converged again in HSE06. At each charge DFT relaxed starting structures about the site, and for a full shell that stayed there a learned potential proposed more. The lowest form at the site was taken, which needn't be the lowest in the cell. Where hops were searched, it then settled, step by step, into any lower minimum that it reaches with its electrons kept, either over less than 0.2 eV or, if that minimum is no hop away, by a way no higher than its lowest hop. Values are for the settled form unless they say otherwise. Only forms with the H on metal were searched, and a hydroxyl beside trapped electrons may lie lower. Further electrons count as the defect's if a metal within 4.2 Å of the H has a good share of them, so their trap may be a new bond beside it. Some starts at −1 moved metals or an O by 1 to 3 Å to make room for one, and how fast such a form arises is unknown. The learned potential followed up only the first round of those starts, and only where that gave a new or lower form. A hop moves an O or H by over 1.5 Å to another site, or changes what an H is bonded to. It keeps any trapped electrons at every minimum and saddle on its way, and in r²SCAN has a barrier back of at least 0.15 eV. Its barrier is r²SCAN's highest saddle over the start, with no zero-point energy or correction for images. Where it has several, those within 0.1 eV of that one were tested too, and some lower ones, as where its prefactor is large. Its rate adds the waiting time over any of them that lengthens the wait by a quarter or more in some method. An untested one may still be the slowest. A rate is along that one way, and counts no time in any minimum but the start. A hop's end may fall further. A single hop may be undone, so these aren't the activation energies of diffusion. A hop is a site's lowest of its sort in r²SCAN, even where the defect would sooner ionise. A site has no value where none of that sort was converged, and may have none where its search suggests a lower one, so those that have one needn't be typical. Nor has it one in a method in which the hop is shallow, with a filled level at its start or a counted saddle over the conduction edge or within 0.3 eV of it. Two sites of a cell that give the same values, as where they lead to one form, count once. The methods share their sites, so they can agree on a difference that is only the sites' scatter, and the margin is only about one standard error of a difference. Against the RPA at the same structures, 36 barriers of defects with H were on average 12% lower in r²SCAN, and 7 to 8% in HSE06 and DD-PBE0, while HISS's scattered by 12%. For 24 of bare vacancies, the root mean square difference was 5% in HSE06 and DD-PBE0, 10% in r²SCAN and 14% in HISS. Converged again in cells eight times as large, in r²SCAN at the lower cutoff, 61 barriers moved by 0.10 eV (root mean square; 12% of their mean), and most where the defect rearranges the film widely. Nine more had saddles whose filled level lay over r²SCAN's conduction edge or within 0.3 eV of it, and at least four of those ionised. Even with their electrons kept at the defect, the nine fell by 25% on average (17% in HSE06 at those structures), and two by over 75%. We found no measured barrier or rate that is known to be this defect's, so these values are unchecked. Models of films' anneals and transistors' drift that were built on like calculations have missed their tests against measurements."}, {"for": ["In:Ti = 5:1, in cells of 155 atoms, cooled at 30 K/ps"], "about": "Plane-wave PAW DFT, in periodic amorphous cells of 52 to 72 metal atoms that a learned potential quenched and r²SCAN relaxed. r²SCAN found the structures, and the hybrids are single points there. DD-PBE0 has 1/ε∞ of exact exchange, and HISS is a double range-separated hybrid. \"HSE06, relaxed\" is no single point, but has each structure converged again in HSE06. At each charge DFT relaxed starting structures about the site, and for a full shell that stayed there a learned potential proposed more. The lowest form at the site was taken, which needn't be the lowest in the cell. Where hops were searched, it then settled, step by step, into any lower minimum that it reaches with its electrons kept, either over less than 0.2 eV or, if that minimum is no hop away, by a way no higher than its lowest hop. Values are for the settled form unless they say otherwise. No search was made for single electrons on one or two Ti ions, which r²SCAN may not hold. Only forms with the H on metal were searched, and a hydroxyl beside trapped electrons may lie lower, as one did by 1.1 eV in r²SCAN in a cell of amorphous SnO₂. Further electrons count as the defect's if a metal within 4.2 Å of the H has a good share of them, so their trap may be a new bond beside it. Some starts at −1 moved metals, an O or the H by 1 to 3 Å to make room for one, and how fast such a form arises is unknown. The learned potential followed up only the first round of those starts, and only where that gave a new or lower form. A hop moves an O or H by over 1.5 Å to another site, or changes what an H is bonded to. It keeps any trapped electrons at every minimum and saddle on its way, and in r²SCAN has a barrier back of at least 0.15 eV. Its barrier is r²SCAN's highest saddle over the start, with no zero-point energy or correction for images. Where it has several, those within 0.1 eV of that one were tested too, and some lower ones, as where its prefactor is large. Its rate adds the waiting time over any of them that lengthens the wait by a quarter or more in some method. An untested one may still be the slowest. A rate is along that one way, and counts no time in any minimum but the start. A hop's end may fall further. A single hop may be undone, so these aren't the activation energies of diffusion. A hop is a site's lowest of its sort in r²SCAN, even where the defect would sooner ionise. A site has no value where none of that sort was converged, and may have none where its search suggests a lower one, so those that have one needn't be typical. Nor has it one in a method in which the hop is shallow, with a filled level at its start or a counted saddle over the conduction edge or within 0.3 eV of it. Two sites of a cell that give the same values, as where they lead to one form, count once. The methods share their sites, so they can agree on a difference that is only the sites' scatter, and the margin is only about one standard error of a difference. A random sample of defects was repeated, across some tens of amorphous oxides of In or Sn with various other cations. Against the RPA at the same structures, 227 barriers differed by 14% of their mean in r²SCAN, 8% in HSE06, 7% in DD-PBE0 and 18% in HISS (root mean squares). On average r²SCAN's were 7% lower, and HISS's 7% higher. The following tests are of the same methods in amorphous In–Ga–Zn oxides, and not in this film. Converged again in cells eight times as large, in r²SCAN at the lower cutoff, 61 barriers moved by 0.10 eV (root mean square; 12% of their mean), and most where the defect rearranges the film widely. Nine more had saddles whose filled level lay over r²SCAN's conduction edge or within 0.3 eV of it, and at least four of those ionised. Even with their electrons kept at the defect, the nine fell by 25% on average (17% in HSE06 at those structures), and two by over 75%. Nothing that this method gives for defects in this film has been checked against measurements. Against six measured amorphous oxides with Sn or Mg, HSE06's gaps were on average 31% too narrow, and HISS's and DD-PBE0's 12 and 15% off (root mean squares). What follows is of the same method in oxides of In, Ga and Zn alone. We found no measured barrier or rate that is known to be this defect's, so these values are unchecked. Models of films' anneals and transistors' drift that were built on like calculations have missed their tests against measurements."}, {"for": ["In:Nb = 5:1, in cells of 160 atoms, cooled at 30 K/ps"], "about": "Plane-wave PAW DFT, in periodic amorphous cells of 52 to 72 metal atoms that a learned potential quenched and r²SCAN relaxed. r²SCAN found the structures, and the hybrids are single points there. DD-PBE0 has 1/ε∞ of exact exchange, and HISS is a double range-separated hybrid. \"HSE06, relaxed\" is no single point, but has each structure converged again in HSE06. At each charge DFT relaxed starting structures about the site, and for a full shell that stayed there a learned potential proposed more. The lowest form at the site was taken, which needn't be the lowest in the cell. Where hops were searched, it then settled, step by step, into any lower minimum that it reaches with its electrons kept, either over less than 0.2 eV or, if that minimum is no hop away, by a way no higher than its lowest hop. Values are for the settled form unless they say otherwise. No search was made for single electrons on one or two Nb ions, which r²SCAN may not hold. Only forms with the H on metal were searched, and a hydroxyl beside trapped electrons may lie lower, as one did by 1.1 eV in r²SCAN in a cell of amorphous SnO₂. Further electrons count as the defect's if a metal within 4.2 Å of the H has a good share of them, so their trap may be a new bond beside it. Some starts at −1 moved metals, an O or the H by 1 to 3 Å to make room for one, and how fast such a form arises is unknown. The learned potential followed up only the first round of those starts, and only where that gave a new or lower form. A hop moves an O or H by over 1.5 Å to another site, or changes what an H is bonded to. It keeps any trapped electrons at every minimum and saddle on its way, and in r²SCAN has a barrier back of at least 0.15 eV. Its barrier is r²SCAN's highest saddle over the start, with no zero-point energy or correction for images. Where it has several, those within 0.1 eV of that one were tested too, and some lower ones, as where its prefactor is large. Its rate adds the waiting time over any of them that lengthens the wait by a quarter or more in some method. An untested one may still be the slowest. A rate is along that one way, and counts no time in any minimum but the start. A hop's end may fall further. A single hop may be undone, so these aren't the activation energies of diffusion. A hop is a site's lowest of its sort in r²SCAN, even where the defect would sooner ionise. A site has no value where none of that sort was converged, and may have none where its search suggests a lower one, so those that have one needn't be typical. Nor has it one in a method in which the hop is shallow, with a filled level at its start or a counted saddle over the conduction edge or within 0.3 eV of it. Two sites of a cell that give the same values, as where they lead to one form, count once. The methods share their sites, so they can agree on a difference that is only the sites' scatter, and the margin is only about one standard error of a difference. A random sample of defects was repeated, across some tens of amorphous oxides of In or Sn with various other cations. Against the RPA at the same structures, 227 barriers differed by 14% of their mean in r²SCAN, 8% in HSE06, 7% in DD-PBE0 and 18% in HISS (root mean squares). On average r²SCAN's were 7% lower, and HISS's 7% higher. The following tests are of the same methods in amorphous In–Ga–Zn oxides, and not in this film. Converged again in cells eight times as large, in r²SCAN at the lower cutoff, 61 barriers moved by 0.10 eV (root mean square; 12% of their mean), and most where the defect rearranges the film widely. Nine more had saddles whose filled level lay over r²SCAN's conduction edge or within 0.3 eV of it, and at least four of those ionised. Even with their electrons kept at the defect, the nine fell by 25% on average (17% in HSE06 at those structures), and two by over 75%. Nothing that this method gives for defects in this film has been checked against measurements. Against six measured amorphous oxides with Sn or Mg, HSE06's gaps were on average 31% too narrow, and HISS's and DD-PBE0's 12 and 15% off (root mean squares). What follows is of the same method in oxides of In, Ga and Zn alone. We found no measured barrier or rate that is known to be this defect's, so these values are unchecked. Models of films' anneals and transistors' drift that were built on like calculations have missed their tests against measurements."}, {"for": ["In:Ta = 5:1, in cells of 160 atoms, cooled at 30 K/ps"], "about": "Plane-wave PAW DFT, in periodic amorphous cells of 52 to 72 metal atoms that a learned potential quenched and r²SCAN relaxed. r²SCAN found the structures, and the hybrids are single points there. DD-PBE0 has 1/ε∞ of exact exchange, and HISS is a double range-separated hybrid. \"HSE06, relaxed\" is no single point, but has each structure converged again in HSE06. At each charge DFT relaxed starting structures about the site, and for a full shell that stayed there a learned potential proposed more. The lowest form at the site was taken, which needn't be the lowest in the cell. Where hops were searched, it then settled, step by step, into any lower minimum that it reaches with its electrons kept, either over less than 0.2 eV or, if that minimum is no hop away, by a way no higher than its lowest hop. Values are for the settled form unless they say otherwise. No search was made for single electrons on one or two Ta ions, which r²SCAN may not hold. Only forms with the H on metal were searched, and a hydroxyl beside trapped electrons may lie lower, as one did by 1.1 eV in r²SCAN in a cell of amorphous SnO₂. Further electrons count as the defect's if a metal within 4.2 Å of the H has a good share of them, so their trap may be a new bond beside it. Some starts at −1 moved metals, an O or the H by 1 to 3 Å to make room for one, and how fast such a form arises is unknown. The learned potential followed up only the first round of those starts, and only where that gave a new or lower form. A hop moves an O or H by over 1.5 Å to another site, or changes what an H is bonded to. It keeps any trapped electrons at every minimum and saddle on its way, and in r²SCAN has a barrier back of at least 0.15 eV. Its barrier is r²SCAN's highest saddle over the start, with no zero-point energy or correction for images. Where it has several, those within 0.1 eV of that one were tested too, and some lower ones, as where its prefactor is large. Its rate adds the waiting time over any of them that lengthens the wait by a quarter or more in some method. An untested one may still be the slowest. A rate is along that one way, and counts no time in any minimum but the start. A hop's end may fall further. A single hop may be undone, so these aren't the activation energies of diffusion. A hop is a site's lowest of its sort in r²SCAN, even where the defect would sooner ionise. A site has no value where none of that sort was converged, and may have none where its search suggests a lower one, so those that have one needn't be typical. Nor has it one in a method in which the hop is shallow, with a filled level at its start or a counted saddle over the conduction edge or within 0.3 eV of it. Two sites of a cell that give the same values, as where they lead to one form, count once. The methods share their sites, so they can agree on a difference that is only the sites' scatter, and the margin is only about one standard error of a difference. A random sample of defects was repeated, across some tens of amorphous oxides of In or Sn with various other cations. Against the RPA at the same structures, 227 barriers differed by 14% of their mean in r²SCAN, 8% in HSE06, 7% in DD-PBE0 and 18% in HISS (root mean squares). On average r²SCAN's were 7% lower, and HISS's 7% higher. The following tests are of the same methods in amorphous In–Ga–Zn oxides, and not in this film. Converged again in cells eight times as large, in r²SCAN at the lower cutoff, 61 barriers moved by 0.10 eV (root mean square; 12% of their mean), and most where the defect rearranges the film widely. Nine more had saddles whose filled level lay over r²SCAN's conduction edge or within 0.3 eV of it, and at least four of those ionised. Even with their electrons kept at the defect, the nine fell by 25% on average (17% in HSE06 at those structures), and two by over 75%. Nothing that this method gives for defects in this film has been checked against measurements. Against six measured amorphous oxides with Sn or Mg, HSE06's gaps were on average 31% too narrow, and HISS's and DD-PBE0's 12 and 15% off (root mean squares). What follows is of the same method in oxides of In, Ga and Zn alone. We found no measured barrier or rate that is known to be this defect's, so these values are unchecked. Models of films' anneals and transistors' drift that were built on like calculations have missed their tests against measurements."}, {"for": ["In:W = 5:1, in cells of 165 atoms, cooled at 30 K/ps"], "about": "Plane-wave PAW DFT, in periodic amorphous cells of 52 to 72 metal atoms that a learned potential quenched and r²SCAN relaxed. r²SCAN found the structures, and the hybrids are single points there. DD-PBE0 has 1/ε∞ of exact exchange, and HISS is a double range-separated hybrid. \"HSE06, relaxed\" is no single point, but has each structure converged again in HSE06. At each charge DFT relaxed starting structures about the site, and for a full shell that stayed there a learned potential proposed more. The lowest form at the site was taken, which needn't be the lowest in the cell. Where hops were searched, it then settled, step by step, into any lower minimum that it reaches with its electrons kept, either over less than 0.2 eV or, if that minimum is no hop away, by a way no higher than its lowest hop. Values are for the settled form unless they say otherwise. No search was made for single electrons on one or two W ions, which r²SCAN may not hold. Only forms with the H on metal were searched, and a hydroxyl beside trapped electrons may lie lower, as one did by 1.1 eV in r²SCAN in a cell of amorphous SnO₂. Further electrons count as the defect's if a metal within 4.2 Å of the H has a good share of them, so their trap may be a new bond beside it. Some starts at −1 moved metals, an O or the H by 1 to 3 Å to make room for one, and how fast such a form arises is unknown. The learned potential followed up only the first round of those starts, and only where that gave a new or lower form. A hop moves an O or H by over 1.5 Å to another site, or changes what an H is bonded to. It keeps any trapped electrons at every minimum and saddle on its way, and in r²SCAN has a barrier back of at least 0.15 eV. Its barrier is r²SCAN's highest saddle over the start, with no zero-point energy or correction for images. Where it has several, those within 0.1 eV of that one were tested too, and some lower ones, as where its prefactor is large. Its rate adds the waiting time over any of them that lengthens the wait by a quarter or more in some method. An untested one may still be the slowest. A rate is along that one way, and counts no time in any minimum but the start. A hop's end may fall further. A single hop may be undone, so these aren't the activation energies of diffusion. A hop is a site's lowest of its sort in r²SCAN, even where the defect would sooner ionise. A site has no value where none of that sort was converged, and may have none where its search suggests a lower one, so those that have one needn't be typical. Nor has it one in a method in which the hop is shallow, with a filled level at its start or a counted saddle over the conduction edge or within 0.3 eV of it. Two sites of a cell that give the same values, as where they lead to one form, count once. The methods share their sites, so they can agree on a difference that is only the sites' scatter, and the margin is only about one standard error of a difference. A random sample of defects was repeated, across some tens of amorphous oxides of In or Sn with various other cations. Against the RPA at the same structures, 227 barriers differed by 14% of their mean in r²SCAN, 8% in HSE06, 7% in DD-PBE0 and 18% in HISS (root mean squares). On average r²SCAN's were 7% lower, and HISS's 7% higher. The following tests are of the same methods in amorphous In–Ga–Zn oxides, and not in this film. Converged again in cells eight times as large, in r²SCAN at the lower cutoff, 61 barriers moved by 0.10 eV (root mean square; 12% of their mean), and most where the defect rearranges the film widely. Nine more had saddles whose filled level lay over r²SCAN's conduction edge or within 0.3 eV of it, and at least four of those ionised. Even with their electrons kept at the defect, the nine fell by 25% on average (17% in HSE06 at those structures), and two by over 75%. Nothing that this method gives for defects in this film has been checked against measurements. Against six measured amorphous oxides with Sn or Mg, HSE06's gaps were on average 31% too narrow, and HISS's and DD-PBE0's 12 and 15% off (root mean squares). What follows is of the same method in oxides of In, Ga and Zn alone. We found no measured barrier or rate that is known to be this defect's, so these values are unchecked. Models of films' anneals and transistors' drift that were built on like calculations have missed their tests against measurements."}], "members": [{"member": "In₂O₃, in cells of 150 atoms, cooled at 30 K/ps", "note": "Over 8 of 12 sites, with a standard error of about 0.19. In r²SCAN the defect would probably ionise first at 4 of them.", "r²SCAN": 1.26, "HSE06": 1.27, "DD-PBE0": 1.27, "HISS": 1.36, "HSE06, relaxed": 1.27}, {"member": "In:Mg = 5:1, in cells of 145 atoms, cooled at 30 K/ps", "note": "Over 7 of 12 sites, with a standard error of about 0.21. In r²SCAN the defect would probably ionise first at 3 of them.", "r²SCAN": 1.23, "HSE06": 1.22, "DD-PBE0": 1.22, "HISS": 1.27, "HSE06, relaxed": 1.22}, {"member": "In:Zn = 5:1, in cells of 174 atoms, cooled at 30 K/ps", "note": "Over 10 of 21 sites, with a standard error of about 0.19. In r²SCAN the defect would probably ionise first at 6 of them.", "r²SCAN": 1.53, "HSE06": 1.53, "DD-PBE0": 1.53, "HISS": 1.58, "HSE06, relaxed": 1.52}, {"member": "In:Y = 5:1, in cells of 150 atoms, cooled at 30 K/ps", "note": "Over 4 of 6 sites, with a standard error of about 0.37. In r²SCAN the defect would probably ionise first at 2 of them.", "r²SCAN": 1.35, "HSE06": 1.33, "DD-PBE0": 1.33, "HISS": 1.39, "HSE06, relaxed": 1.33}, {"member": "In:La = 5:1, in cells of 150 atoms, cooled at 30 K/ps", "note": "Over 4 of 6 sites, with a standard error of about 0.22. In r²SCAN the defect would probably ionise first at 1 of them.", "r²SCAN": 2.2, "HSE06": 2.28, "DD-PBE0": 2.28, "HISS": 2.47, "HSE06, relaxed": 2.27}, {"member": "In:Si = 5:1, in cells of 155 atoms, cooled at 30 K/ps", "note": "Over 8 of 12 sites, with a standard error of about 0.19. In r²SCAN the defect would probably ionise first at 2 of them.", "r²SCAN": 1.34, "HSE06": 1.36, "DD-PBE0": 1.37, "HISS": 1.46, "HSE06, relaxed": 1.36}, {"member": "In:Ge = 5:1, in cells of 155 atoms, cooled at 30 K/ps", "note": "Over 10 of 12 sites, with a standard error of about 0.21. In r²SCAN the defect would probably ionise first at 3 of them.", "r²SCAN": 1.44, "HSE06": 1.39, "DD-PBE0": 1.39, "HISS": 1.4, "HSE06, relaxed": 1.39}, {"member": "In:Sn = 5:1, in cells of 155 atoms, cooled at 30 K/ps", "note": "Over 8 of 12 sites, with a standard error of about 0.20. In r²SCAN the defect would probably ionise first at 5 of them.", "r²SCAN": 1.69, "HSE06": 1.62, "DD-PBE0": 1.63, "HISS": 1.61}, {"member": "In:Ti = 5:1, in cells of 155 atoms, cooled at 30 K/ps", "note": "Over 9 of 12 sites, with a standard error of about 0.24. In r²SCAN the defect would probably ionise first at 2 of them.", "r²SCAN": 1.41, "HSE06": 1.37, "DD-PBE0": 1.38, "HISS": 1.43, "HSE06, relaxed": 1.37}, {"member": "In:Hf = 5:1, in cells of 155 atoms, cooled at 30 K/ps", "note": "Over 9 of 12 sites, with a standard error of about 0.15. In r²SCAN the defect would probably ionise first at 2 of them.", "r²SCAN": 1.18, "HSE06": 1.19, "DD-PBE0": 1.19, "HISS": 1.27}, {"member": "In:Sb = 5:1, in cells of 160 atoms, cooled at 30 K/ps", "note": "Over 4 of 6 sites, with a standard error of about 0.32. In r²SCAN the defect would probably ionise first at 1 of them.", "r²SCAN": 1.75, "HSE06": 1.75, "DD-PBE0": 1.75, "HISS": 1.9, "HSE06, relaxed": 1.71}, {"member": "In:Nb = 5:1, in cells of 160 atoms, cooled at 30 K/ps", "note": "Over 4 of 6 sites, with a standard error of about 0.32.", "r²SCAN": 1.42, "HSE06": 1.48, "DD-PBE0": 1.48, "HISS": 1.57, "HSE06, relaxed": 1.49}, {"member": "In:Ta = 5:1, in cells of 160 atoms, cooled at 30 K/ps", "note": "Over 5 of 6 sites, with a standard error of about 0.24. In r²SCAN the defect would probably ionise first at 1 of them.", "r²SCAN": 1.17, "HSE06": 1.18, "DD-PBE0": 1.18, "HISS": 1.26, "HSE06, relaxed": 1.18}, {"member": "In:W = 5:1, in cells of 165 atoms, cooled at 30 K/ps", "note": "Over 10 of 12 sites, with a standard error of about 0.23. In r²SCAN the defect would probably ionise first at 1 of them.", "r²SCAN": 1.22, "HSE06": 1.26, "DD-PBE0": 1.26, "HISS": 1.35, "HSE06, relaxed": 1.25}], "agreement": {"margin": 0.53, "all methods": {"on_each_member's_sign": {"agree": 14, "disagree": 0}, "on_each_pair's_order": {"agree": 12, "disagree": 0, "too_close_to_tell": 79}}, "HSE06 against r²SCAN": {"on_each_member's_sign": {"agree": 14, "disagree": 0}, "on_each_pair's_order": {"agree": 13, "disagree": 0, "too_close_to_tell": 78}, "mean_difference": 0.00286, "mean_absolute_difference_as_percent_of_the_mean_size": 2.1, "mean_absolute_difference_in_changes_between_members_as_percent_of_their_mean_size": null}, "DD-PBE0 against r²SCAN": {"on_each_member's_sign": {"agree": 14, "disagree": 0}, "on_each_pair's_order": {"agree": 13, "disagree": 0, "too_close_to_tell": 78}, "mean_difference": 0.005, "mean_absolute_difference_as_percent_of_the_mean_size": 2.0, "mean_absolute_difference_in_changes_between_members_as_percent_of_their_mean_size": null}, "HISS against r²SCAN": {"on_each_member's_sign": {"agree": 14, "disagree": 0}, "on_each_pair's_order": {"agree": 13, "disagree": 0, "too_close_to_tell": 78}, "mean_difference": 0.0807, "mean_absolute_difference_as_percent_of_the_mean_size": 6.8, "mean_absolute_difference_in_changes_between_members_as_percent_of_their_mean_size": null}, "HSE06, relaxed against r²SCAN": {"on_each_member's_sign": {"agree": 12, "disagree": 0}, "on_each_pair's_order": {"agree": 10, "disagree": 0, "too_close_to_tell": 56}, "mean_difference": 0.00333, "mean_absolute_difference_as_percent_of_the_mean_size": 2.2, "mean_absolute_difference_in_changes_between_members_as_percent_of_their_mean_size": null}}}, {"quantity": "the mean over sites of log10 of the rate per second of the lowest hop found at charge +1 (H moves among the metals), at 400 °C", "methods_and_checks": [{"for": ["In₂O₃, in cells of 150 atoms, cooled at 30 K/ps", "In:Mg = 5:1, in cells of 145 atoms, cooled at 30 K/ps", "In:Y = 5:1, in cells of 150 atoms, cooled at 30 K/ps", "In:La = 5:1, in cells of 150 atoms, cooled at 30 K/ps", "In:Si = 5:1, in cells of 155 atoms, cooled at 30 K/ps", "In:Ge = 5:1, in cells of 155 atoms, cooled at 30 K/ps", "In:Sn = 5:1, in cells of 155 atoms, cooled at 30 K/ps", "In:Hf = 5:1, in cells of 155 atoms, cooled at 30 K/ps", "In:Sb = 5:1, in cells of 160 atoms, cooled at 30 K/ps"], "about": "Plane-wave PAW DFT, in periodic amorphous cells of 52 to 72 metal atoms that a learned potential quenched and r²SCAN relaxed. r²SCAN found the structures, and the hybrids are single points there. DD-PBE0 has 1/ε∞ of exact exchange, and HISS is a double range-separated hybrid. \"HSE06, relaxed\" is no single point, but has each structure converged again in HSE06. At each charge DFT relaxed starting structures about the site, and for a full shell that stayed there a learned potential proposed more. The lowest form at the site was taken, which needn't be the lowest in the cell. Where hops were searched, it then settled, step by step, into any lower minimum that it reaches with its electrons kept, either over less than 0.2 eV or, if that minimum is no hop away, by a way no higher than its lowest hop. Values are for the settled form unless they say otherwise. Only forms with the H on metal were searched, and a hydroxyl beside trapped electrons may lie lower, as one did by 1.1 eV in r²SCAN in a cell of amorphous SnO₂. Further electrons count as the defect's if a metal within 4.2 Å of the H has a good share of them, so their trap may be a new bond beside it. Some starts at −1 moved metals, an O or the H by 1 to 3 Å to make room for one, and how fast such a form arises is unknown. The learned potential followed up only the first round of those starts, and only where that gave a new or lower form. A hop moves an O or H by over 1.5 Å to another site, or changes what an H is bonded to. It keeps any trapped electrons at every minimum and saddle on its way, and in r²SCAN has a barrier back of at least 0.15 eV. Its barrier is r²SCAN's highest saddle over the start, with no zero-point energy or correction for images. Where it has several, those within 0.1 eV of that one were tested too, and some lower ones, as where its prefactor is large. Its rate adds the waiting time over any of them that lengthens the wait by a quarter or more in some method. An untested one may still be the slowest. A rate is along that one way, and counts no time in any minimum but the start. A hop's end may fall further. A single hop may be undone, so these aren't the activation energies of diffusion. A hop is a site's lowest of its sort in r²SCAN, even where the defect would sooner ionise. A site has no value where none of that sort was converged, and may have none where its search suggests a lower one, so those that have one needn't be typical. Nor has it one in a method in which the hop is shallow, with a filled level at its start or a counted saddle over the conduction edge or within 0.3 eV of it. Rates are from harmonic transition-state theory with quantum modes and no thermal expansion, times Skodje and Truhlar's tunnelling factor for a parabolic barrier. A prefactor is one saddle's rate divided by exp(−barrier/kT), so it includes the zero-point energy, which the barrier leaves out. Every method's rate has r²SCAN's prefactor, in which any other mode within 15 cm⁻¹ of zero counts as 15. Two sites of a cell that give the same values, as where they lead to one form, count once. The methods share their sites, so they can agree on a difference that is only the sites' scatter, and the margin is only about one standard error of a difference. A random sample of defects was repeated, across some tens of amorphous oxides of In or Sn with various other cations. Against the RPA at the same structures, 227 barriers differed by 14% of their mean in r²SCAN, 8% in HSE06, 7% in DD-PBE0 and 18% in HISS (root mean squares). On average r²SCAN's were 7% lower, and HISS's 7% higher. The following tests are of the same methods in amorphous In–Ga–Zn oxides, and not in this film. Converged again in cells eight times as large, in r²SCAN at the lower cutoff, 61 barriers moved by 0.10 eV (root mean square; 12% of their mean), and most where the defect rearranges the film widely. Nine more had saddles whose filled level lay over r²SCAN's conduction edge or within 0.3 eV of it, and at least four of those ionised. Even with their electrons kept at the defect, the nine fell by 25% on average (17% in HSE06 at those structures), and two by over 75%. Nothing that this method gives for defects in this film has been checked against measurements. Against six measured amorphous oxides with Sn or Mg, HSE06's gaps were on average 31% too narrow, and HISS's and DD-PBE0's 12 and 15% off (root mean squares). What follows is of the same method in oxides of In, Ga and Zn alone. We found no measured barrier or rate that is known to be this defect's, so these values are unchecked. Models of films' anneals and transistors' drift that were built on like calculations have missed their tests against measurements."}, {"for": ["In:Zn = 5:1, in cells of 174 atoms, cooled at 30 K/ps"], "about": "Plane-wave PAW DFT, in periodic amorphous cells of about 72 metal atoms that a learned potential quenched and r²SCAN relaxed. r²SCAN found the structures, and the hybrids are single points there. DD-PBE0 has 1/ε∞ of exact exchange, and HISS is a double range-separated hybrid. \"HSE06, relaxed\" is no single point, but has each structure converged again in HSE06. At each charge DFT relaxed starting structures about the site, and for a full shell that stayed there a learned potential proposed more. The lowest form at the site was taken, which needn't be the lowest in the cell. Where hops were searched, it then settled, step by step, into any lower minimum that it reaches with its electrons kept, either over less than 0.2 eV or, if that minimum is no hop away, by a way no higher than its lowest hop. Values are for the settled form unless they say otherwise. Only forms with the H on metal were searched, and a hydroxyl beside trapped electrons may lie lower. Further electrons count as the defect's if a metal within 4.2 Å of the H has a good share of them, so their trap may be a new bond beside it. Some starts at −1 moved metals or an O by 1 to 3 Å to make room for one, and how fast such a form arises is unknown. The learned potential followed up only the first round of those starts, and only where that gave a new or lower form. A hop moves an O or H by over 1.5 Å to another site, or changes what an H is bonded to. It keeps any trapped electrons at every minimum and saddle on its way, and in r²SCAN has a barrier back of at least 0.15 eV. Its barrier is r²SCAN's highest saddle over the start, with no zero-point energy or correction for images. Where it has several, those within 0.1 eV of that one were tested too, and some lower ones, as where its prefactor is large. Its rate adds the waiting time over any of them that lengthens the wait by a quarter or more in some method. An untested one may still be the slowest. A rate is along that one way, and counts no time in any minimum but the start. A hop's end may fall further. A single hop may be undone, so these aren't the activation energies of diffusion. A hop is a site's lowest of its sort in r²SCAN, even where the defect would sooner ionise. A site has no value where none of that sort was converged, and may have none where its search suggests a lower one, so those that have one needn't be typical. Nor has it one in a method in which the hop is shallow, with a filled level at its start or a counted saddle over the conduction edge or within 0.3 eV of it. Rates are from harmonic transition-state theory with quantum modes and no thermal expansion, times Skodje and Truhlar's tunnelling factor for a parabolic barrier. A prefactor is one saddle's rate divided by exp(−barrier/kT), so it includes the zero-point energy, which the barrier leaves out. Every method's rate has r²SCAN's prefactor, in which any other mode within 15 cm⁻¹ of zero counts as 15. Two sites of a cell that give the same values, as where they lead to one form, count once. The methods share their sites, so they can agree on a difference that is only the sites' scatter, and the margin is only about one standard error of a difference. Against the RPA at the same structures, 36 barriers of defects with H were on average 12% lower in r²SCAN, and 7 to 8% in HSE06 and DD-PBE0, while HISS's scattered by 12%. For 24 of bare vacancies, the root mean square difference was 5% in HSE06 and DD-PBE0, 10% in r²SCAN and 14% in HISS. Converged again in cells eight times as large, in r²SCAN at the lower cutoff, 61 barriers moved by 0.10 eV (root mean square; 12% of their mean), and most where the defect rearranges the film widely. Nine more had saddles whose filled level lay over r²SCAN's conduction edge or within 0.3 eV of it, and at least four of those ionised. Even with their electrons kept at the defect, the nine fell by 25% on average (17% in HSE06 at those structures), and two by over 75%. We found no measured barrier or rate that is known to be this defect's, so these values are unchecked. Models of films' anneals and transistors' drift that were built on like calculations have missed their tests against measurements."}, {"for": ["In:Ti = 5:1, in cells of 155 atoms, cooled at 30 K/ps"], "about": "Plane-wave PAW DFT, in periodic amorphous cells of 52 to 72 metal atoms that a learned potential quenched and r²SCAN relaxed. r²SCAN found the structures, and the hybrids are single points there. DD-PBE0 has 1/ε∞ of exact exchange, and HISS is a double range-separated hybrid. \"HSE06, relaxed\" is no single point, but has each structure converged again in HSE06. At each charge DFT relaxed starting structures about the site, and for a full shell that stayed there a learned potential proposed more. The lowest form at the site was taken, which needn't be the lowest in the cell. Where hops were searched, it then settled, step by step, into any lower minimum that it reaches with its electrons kept, either over less than 0.2 eV or, if that minimum is no hop away, by a way no higher than its lowest hop. Values are for the settled form unless they say otherwise. No search was made for single electrons on one or two Ti ions, which r²SCAN may not hold. Only forms with the H on metal were searched, and a hydroxyl beside trapped electrons may lie lower, as one did by 1.1 eV in r²SCAN in a cell of amorphous SnO₂. Further electrons count as the defect's if a metal within 4.2 Å of the H has a good share of them, so their trap may be a new bond beside it. Some starts at −1 moved metals, an O or the H by 1 to 3 Å to make room for one, and how fast such a form arises is unknown. The learned potential followed up only the first round of those starts, and only where that gave a new or lower form. A hop moves an O or H by over 1.5 Å to another site, or changes what an H is bonded to. It keeps any trapped electrons at every minimum and saddle on its way, and in r²SCAN has a barrier back of at least 0.15 eV. Its barrier is r²SCAN's highest saddle over the start, with no zero-point energy or correction for images. Where it has several, those within 0.1 eV of that one were tested too, and some lower ones, as where its prefactor is large. Its rate adds the waiting time over any of them that lengthens the wait by a quarter or more in some method. An untested one may still be the slowest. A rate is along that one way, and counts no time in any minimum but the start. A hop's end may fall further. A single hop may be undone, so these aren't the activation energies of diffusion. A hop is a site's lowest of its sort in r²SCAN, even where the defect would sooner ionise. A site has no value where none of that sort was converged, and may have none where its search suggests a lower one, so those that have one needn't be typical. Nor has it one in a method in which the hop is shallow, with a filled level at its start or a counted saddle over the conduction edge or within 0.3 eV of it. Rates are from harmonic transition-state theory with quantum modes and no thermal expansion, times Skodje and Truhlar's tunnelling factor for a parabolic barrier. A prefactor is one saddle's rate divided by exp(−barrier/kT), so it includes the zero-point energy, which the barrier leaves out. Every method's rate has r²SCAN's prefactor, in which any other mode within 15 cm⁻¹ of zero counts as 15. Two sites of a cell that give the same values, as where they lead to one form, count once. The methods share their sites, so they can agree on a difference that is only the sites' scatter, and the margin is only about one standard error of a difference. A random sample of defects was repeated, across some tens of amorphous oxides of In or Sn with various other cations. Against the RPA at the same structures, 227 barriers differed by 14% of their mean in r²SCAN, 8% in HSE06, 7% in DD-PBE0 and 18% in HISS (root mean squares). On average r²SCAN's were 7% lower, and HISS's 7% higher. The following tests are of the same methods in amorphous In–Ga–Zn oxides, and not in this film. Converged again in cells eight times as large, in r²SCAN at the lower cutoff, 61 barriers moved by 0.10 eV (root mean square; 12% of their mean), and most where the defect rearranges the film widely. Nine more had saddles whose filled level lay over r²SCAN's conduction edge or within 0.3 eV of it, and at least four of those ionised. Even with their electrons kept at the defect, the nine fell by 25% on average (17% in HSE06 at those structures), and two by over 75%. Nothing that this method gives for defects in this film has been checked against measurements. Against six measured amorphous oxides with Sn or Mg, HSE06's gaps were on average 31% too narrow, and HISS's and DD-PBE0's 12 and 15% off (root mean squares). What follows is of the same method in oxides of In, Ga and Zn alone. We found no measured barrier or rate that is known to be this defect's, so these values are unchecked. Models of films' anneals and transistors' drift that were built on like calculations have missed their tests against measurements."}, {"for": ["In:Nb = 5:1, in cells of 160 atoms, cooled at 30 K/ps"], "about": "Plane-wave PAW DFT, in periodic amorphous cells of 52 to 72 metal atoms that a learned potential quenched and r²SCAN relaxed. r²SCAN found the structures, and the hybrids are single points there. DD-PBE0 has 1/ε∞ of exact exchange, and HISS is a double range-separated hybrid. \"HSE06, relaxed\" is no single point, but has each structure converged again in HSE06. At each charge DFT relaxed starting structures about the site, and for a full shell that stayed there a learned potential proposed more. The lowest form at the site was taken, which needn't be the lowest in the cell. Where hops were searched, it then settled, step by step, into any lower minimum that it reaches with its electrons kept, either over less than 0.2 eV or, if that minimum is no hop away, by a way no higher than its lowest hop. Values are for the settled form unless they say otherwise. No search was made for single electrons on one or two Nb ions, which r²SCAN may not hold. Only forms with the H on metal were searched, and a hydroxyl beside trapped electrons may lie lower, as one did by 1.1 eV in r²SCAN in a cell of amorphous SnO₂. Further electrons count as the defect's if a metal within 4.2 Å of the H has a good share of them, so their trap may be a new bond beside it. Some starts at −1 moved metals, an O or the H by 1 to 3 Å to make room for one, and how fast such a form arises is unknown. The learned potential followed up only the first round of those starts, and only where that gave a new or lower form. A hop moves an O or H by over 1.5 Å to another site, or changes what an H is bonded to. It keeps any trapped electrons at every minimum and saddle on its way, and in r²SCAN has a barrier back of at least 0.15 eV. Its barrier is r²SCAN's highest saddle over the start, with no zero-point energy or correction for images. Where it has several, those within 0.1 eV of that one were tested too, and some lower ones, as where its prefactor is large. Its rate adds the waiting time over any of them that lengthens the wait by a quarter or more in some method. An untested one may still be the slowest. A rate is along that one way, and counts no time in any minimum but the start. A hop's end may fall further. A single hop may be undone, so these aren't the activation energies of diffusion. A hop is a site's lowest of its sort in r²SCAN, even where the defect would sooner ionise. A site has no value where none of that sort was converged, and may have none where its search suggests a lower one, so those that have one needn't be typical. Nor has it one in a method in which the hop is shallow, with a filled level at its start or a counted saddle over the conduction edge or within 0.3 eV of it. Rates are from harmonic transition-state theory with quantum modes and no thermal expansion, times Skodje and Truhlar's tunnelling factor for a parabolic barrier. A prefactor is one saddle's rate divided by exp(−barrier/kT), so it includes the zero-point energy, which the barrier leaves out. Every method's rate has r²SCAN's prefactor, in which any other mode within 15 cm⁻¹ of zero counts as 15. Two sites of a cell that give the same values, as where they lead to one form, count once. The methods share their sites, so they can agree on a difference that is only the sites' scatter, and the margin is only about one standard error of a difference. A random sample of defects was repeated, across some tens of amorphous oxides of In or Sn with various other cations. Against the RPA at the same structures, 227 barriers differed by 14% of their mean in r²SCAN, 8% in HSE06, 7% in DD-PBE0 and 18% in HISS (root mean squares). On average r²SCAN's were 7% lower, and HISS's 7% higher. The following tests are of the same methods in amorphous In–Ga–Zn oxides, and not in this film. Converged again in cells eight times as large, in r²SCAN at the lower cutoff, 61 barriers moved by 0.10 eV (root mean square; 12% of their mean), and most where the defect rearranges the film widely. Nine more had saddles whose filled level lay over r²SCAN's conduction edge or within 0.3 eV of it, and at least four of those ionised. Even with their electrons kept at the defect, the nine fell by 25% on average (17% in HSE06 at those structures), and two by over 75%. Nothing that this method gives for defects in this film has been checked against measurements. Against six measured amorphous oxides with Sn or Mg, HSE06's gaps were on average 31% too narrow, and HISS's and DD-PBE0's 12 and 15% off (root mean squares). What follows is of the same method in oxides of In, Ga and Zn alone. We found no measured barrier or rate that is known to be this defect's, so these values are unchecked. Models of films' anneals and transistors' drift that were built on like calculations have missed their tests against measurements."}, {"for": ["In:Ta = 5:1, in cells of 160 atoms, cooled at 30 K/ps"], "about": "Plane-wave PAW DFT, in periodic amorphous cells of 52 to 72 metal atoms that a learned potential quenched and r²SCAN relaxed. r²SCAN found the structures, and the hybrids are single points there. DD-PBE0 has 1/ε∞ of exact exchange, and HISS is a double range-separated hybrid. \"HSE06, relaxed\" is no single point, but has each structure converged again in HSE06. At each charge DFT relaxed starting structures about the site, and for a full shell that stayed there a learned potential proposed more. The lowest form at the site was taken, which needn't be the lowest in the cell. Where hops were searched, it then settled, step by step, into any lower minimum that it reaches with its electrons kept, either over less than 0.2 eV or, if that minimum is no hop away, by a way no higher than its lowest hop. Values are for the settled form unless they say otherwise. No search was made for single electrons on one or two Ta ions, which r²SCAN may not hold. Only forms with the H on metal were searched, and a hydroxyl beside trapped electrons may lie lower, as one did by 1.1 eV in r²SCAN in a cell of amorphous SnO₂. Further electrons count as the defect's if a metal within 4.2 Å of the H has a good share of them, so their trap may be a new bond beside it. Some starts at −1 moved metals, an O or the H by 1 to 3 Å to make room for one, and how fast such a form arises is unknown. The learned potential followed up only the first round of those starts, and only where that gave a new or lower form. A hop moves an O or H by over 1.5 Å to another site, or changes what an H is bonded to. It keeps any trapped electrons at every minimum and saddle on its way, and in r²SCAN has a barrier back of at least 0.15 eV. Its barrier is r²SCAN's highest saddle over the start, with no zero-point energy or correction for images. Where it has several, those within 0.1 eV of that one were tested too, and some lower ones, as where its prefactor is large. Its rate adds the waiting time over any of them that lengthens the wait by a quarter or more in some method. An untested one may still be the slowest. A rate is along that one way, and counts no time in any minimum but the start. A hop's end may fall further. A single hop may be undone, so these aren't the activation energies of diffusion. A hop is a site's lowest of its sort in r²SCAN, even where the defect would sooner ionise. A site has no value where none of that sort was converged, and may have none where its search suggests a lower one, so those that have one needn't be typical. Nor has it one in a method in which the hop is shallow, with a filled level at its start or a counted saddle over the conduction edge or within 0.3 eV of it. Rates are from harmonic transition-state theory with quantum modes and no thermal expansion, times Skodje and Truhlar's tunnelling factor for a parabolic barrier. A prefactor is one saddle's rate divided by exp(−barrier/kT), so it includes the zero-point energy, which the barrier leaves out. Every method's rate has r²SCAN's prefactor, in which any other mode within 15 cm⁻¹ of zero counts as 15. Two sites of a cell that give the same values, as where they lead to one form, count once. The methods share their sites, so they can agree on a difference that is only the sites' scatter, and the margin is only about one standard error of a difference. A random sample of defects was repeated, across some tens of amorphous oxides of In or Sn with various other cations. Against the RPA at the same structures, 227 barriers differed by 14% of their mean in r²SCAN, 8% in HSE06, 7% in DD-PBE0 and 18% in HISS (root mean squares). On average r²SCAN's were 7% lower, and HISS's 7% higher. The following tests are of the same methods in amorphous In–Ga–Zn oxides, and not in this film. Converged again in cells eight times as large, in r²SCAN at the lower cutoff, 61 barriers moved by 0.10 eV (root mean square; 12% of their mean), and most where the defect rearranges the film widely. Nine more had saddles whose filled level lay over r²SCAN's conduction edge or within 0.3 eV of it, and at least four of those ionised. Even with their electrons kept at the defect, the nine fell by 25% on average (17% in HSE06 at those structures), and two by over 75%. Nothing that this method gives for defects in this film has been checked against measurements. Against six measured amorphous oxides with Sn or Mg, HSE06's gaps were on average 31% too narrow, and HISS's and DD-PBE0's 12 and 15% off (root mean squares). What follows is of the same method in oxides of In, Ga and Zn alone. We found no measured barrier or rate that is known to be this defect's, so these values are unchecked. Models of films' anneals and transistors' drift that were built on like calculations have missed their tests against measurements."}, {"for": ["In:W = 5:1, in cells of 165 atoms, cooled at 30 K/ps"], "about": "Plane-wave PAW DFT, in periodic amorphous cells of 52 to 72 metal atoms that a learned potential quenched and r²SCAN relaxed. r²SCAN found the structures, and the hybrids are single points there. DD-PBE0 has 1/ε∞ of exact exchange, and HISS is a double range-separated hybrid. \"HSE06, relaxed\" is no single point, but has each structure converged again in HSE06. At each charge DFT relaxed starting structures about the site, and for a full shell that stayed there a learned potential proposed more. The lowest form at the site was taken, which needn't be the lowest in the cell. Where hops were searched, it then settled, step by step, into any lower minimum that it reaches with its electrons kept, either over less than 0.2 eV or, if that minimum is no hop away, by a way no higher than its lowest hop. Values are for the settled form unless they say otherwise. No search was made for single electrons on one or two W ions, which r²SCAN may not hold. Only forms with the H on metal were searched, and a hydroxyl beside trapped electrons may lie lower, as one did by 1.1 eV in r²SCAN in a cell of amorphous SnO₂. Further electrons count as the defect's if a metal within 4.2 Å of the H has a good share of them, so their trap may be a new bond beside it. Some starts at −1 moved metals, an O or the H by 1 to 3 Å to make room for one, and how fast such a form arises is unknown. The learned potential followed up only the first round of those starts, and only where that gave a new or lower form. A hop moves an O or H by over 1.5 Å to another site, or changes what an H is bonded to. It keeps any trapped electrons at every minimum and saddle on its way, and in r²SCAN has a barrier back of at least 0.15 eV. Its barrier is r²SCAN's highest saddle over the start, with no zero-point energy or correction for images. Where it has several, those within 0.1 eV of that one were tested too, and some lower ones, as where its prefactor is large. Its rate adds the waiting time over any of them that lengthens the wait by a quarter or more in some method. An untested one may still be the slowest. A rate is along that one way, and counts no time in any minimum but the start. A hop's end may fall further. A single hop may be undone, so these aren't the activation energies of diffusion. A hop is a site's lowest of its sort in r²SCAN, even where the defect would sooner ionise. A site has no value where none of that sort was converged, and may have none where its search suggests a lower one, so those that have one needn't be typical. Nor has it one in a method in which the hop is shallow, with a filled level at its start or a counted saddle over the conduction edge or within 0.3 eV of it. Rates are from harmonic transition-state theory with quantum modes and no thermal expansion, times Skodje and Truhlar's tunnelling factor for a parabolic barrier. A prefactor is one saddle's rate divided by exp(−barrier/kT), so it includes the zero-point energy, which the barrier leaves out. Every method's rate has r²SCAN's prefactor, in which any other mode within 15 cm⁻¹ of zero counts as 15. Two sites of a cell that give the same values, as where they lead to one form, count once. The methods share their sites, so they can agree on a difference that is only the sites' scatter, and the margin is only about one standard error of a difference. A random sample of defects was repeated, across some tens of amorphous oxides of In or Sn with various other cations. Against the RPA at the same structures, 227 barriers differed by 14% of their mean in r²SCAN, 8% in HSE06, 7% in DD-PBE0 and 18% in HISS (root mean squares). On average r²SCAN's were 7% lower, and HISS's 7% higher. The following tests are of the same methods in amorphous In–Ga–Zn oxides, and not in this film. Converged again in cells eight times as large, in r²SCAN at the lower cutoff, 61 barriers moved by 0.10 eV (root mean square; 12% of their mean), and most where the defect rearranges the film widely. Nine more had saddles whose filled level lay over r²SCAN's conduction edge or within 0.3 eV of it, and at least four of those ionised. Even with their electrons kept at the defect, the nine fell by 25% on average (17% in HSE06 at those structures), and two by over 75%. Nothing that this method gives for defects in this film has been checked against measurements. Against six measured amorphous oxides with Sn or Mg, HSE06's gaps were on average 31% too narrow, and HISS's and DD-PBE0's 12 and 15% off (root mean squares). What follows is of the same method in oxides of In, Ga and Zn alone. We found no measured barrier or rate that is known to be this defect's, so these values are unchecked. Models of films' anneals and transistors' drift that were built on like calculations have missed their tests against measurements."}], "members": [{"member": "In₂O₃, in cells of 150 atoms, cooled at 30 K/ps", "note": "Over 8 of 12 sites, with a standard error of about 1.41. In r²SCAN the defect would probably ionise first at 4 of them.", "r²SCAN": 3.8, "HSE06": 3.7, "DD-PBE0": 3.7, "HISS": 3.0, "HSE06, relaxed": 3.7}, {"member": "In:Mg = 5:1, in cells of 145 atoms, cooled at 30 K/ps", "note": "Over 7 of 12 sites, with a standard error of about 1.50. In r²SCAN the defect would probably ionise first at 3 of them.", "r²SCAN": 3.4, "HSE06": 3.6, "DD-PBE0": 3.5, "HISS": 3.1, "HSE06, relaxed": 3.5}, {"member": "In:Zn = 5:1, in cells of 174 atoms, cooled at 30 K/ps", "note": "Over 10 of 21 sites, with a standard error of about 1.45. In r²SCAN the defect would probably ionise first at 6 of them.", "r²SCAN": 1.4, "HSE06": 1.4, "DD-PBE0": 1.4, "HISS": 1.0, "HSE06, relaxed": 1.5}, {"member": "In:Y = 5:1, in cells of 150 atoms, cooled at 30 K/ps", "note": "Over 4 of 6 sites, with a standard error of about 2.72. In r²SCAN the defect would probably ionise first at 2 of them.", "r²SCAN": 3.3, "HSE06": 3.5, "DD-PBE0": 3.5, "HISS": 3.1, "HSE06, relaxed": 3.5}, {"member": "In:La = 5:1, in cells of 150 atoms, cooled at 30 K/ps", "note": "Over 4 of 6 sites, with a standard error of about 1.27. In r²SCAN the defect would probably ionise first at 1 of them.", "r²SCAN": -3.1, "HSE06": -3.6, "DD-PBE0": -3.6, "HISS": -5.0, "HSE06, relaxed": -3.5}, {"member": "In:Si = 5:1, in cells of 155 atoms, cooled at 30 K/ps", "note": "Over 8 of 12 sites, with a standard error of about 1.39. In r²SCAN the defect would probably ionise first at 2 of them.", "r²SCAN": 3.3, "HSE06": 3.2, "DD-PBE0": 3.1, "HISS": 2.5, "HSE06, relaxed": 3.2}, {"member": "In:Ge = 5:1, in cells of 155 atoms, cooled at 30 K/ps", "note": "Over 10 of 12 sites, with a standard error of about 1.29. In r²SCAN the defect would probably ionise first at 3 of them.", "r²SCAN": 1.7, "HSE06": 2.0, "DD-PBE0": 2.0, "HISS": 1.9, "HSE06, relaxed": 2.0}, {"member": "In:Sn = 5:1, in cells of 155 atoms, cooled at 30 K/ps", "note": "Over 8 of 12 sites, with a standard error of about 1.36. In r²SCAN the defect would probably ionise first at 5 of them.", "r²SCAN": 0.3, "HSE06": 0.8, "DD-PBE0": 0.7, "HISS": 0.7}, {"member": "In:Ti = 5:1, in cells of 155 atoms, cooled at 30 K/ps", "note": "Over 9 of 12 sites, with a standard error of about 1.75. In r²SCAN the defect would probably ionise first at 2 of them.", "r²SCAN": 2.6, "HSE06": 2.9, "DD-PBE0": 2.9, "HISS": 2.4, "HSE06, relaxed": 2.9}, {"member": "In:Hf = 5:1, in cells of 155 atoms, cooled at 30 K/ps", "note": "Over 9 of 12 sites, with a standard error of about 1.09. In r²SCAN the defect would probably ionise first at 2 of them.", "r²SCAN": 3.6, "HSE06": 3.6, "DD-PBE0": 3.5, "HISS": 2.9}, {"member": "In:Sb = 5:1, in cells of 160 atoms, cooled at 30 K/ps", "note": "Over 4 of 6 sites, with a standard error of about 1.84. In r²SCAN the defect would probably ionise first at 1 of them.", "r²SCAN": 0.7, "HSE06": 0.7, "DD-PBE0": 0.7, "HISS": -0.4, "HSE06, relaxed": 1.0}, {"member": "In:Nb = 5:1, in cells of 160 atoms, cooled at 30 K/ps", "note": "Over 4 of 6 sites, with a standard error of about 2.07.", "r²SCAN": 2.3, "HSE06": 1.8, "DD-PBE0": 1.9, "HISS": 1.2, "HSE06, relaxed": 1.8}, {"member": "In:Ta = 5:1, in cells of 160 atoms, cooled at 30 K/ps", "note": "Over 5 of 6 sites, with a standard error of about 1.90. In r²SCAN the defect would probably ionise first at 1 of them.", "r²SCAN": 4.5, "HSE06": 4.4, "DD-PBE0": 4.4, "HISS": 3.8, "HSE06, relaxed": 4.4}, {"member": "In:W = 5:1, in cells of 165 atoms, cooled at 30 K/ps", "note": "Over 10 of 12 sites, with a standard error of about 1.54. In r²SCAN the defect would probably ionise first at 1 of them.", "r²SCAN": 4.4, "HSE06": 4.1, "DD-PBE0": 4.0, "HISS": 3.3, "HSE06, relaxed": 4.1}], "agreement": {"margin": 3.85, "all methods": {"on_each_member's_sign": {"agree": 0, "disagree": 0, "too_close_to_tell": 14}, "on_each_pair's_order": {"agree": 11, "disagree": 0, "too_close_to_tell": 80}}, "HSE06 against r²SCAN": {"on_each_member's_sign": {"agree": 2, "disagree": 0, "too_close_to_tell": 12}, "on_each_pair's_order": {"agree": 11, "disagree": 0, "too_close_to_tell": 80}, "mean_difference": -0.00714, "mean_absolute_difference_as_percent_of_the_mean_size": null, "mean_absolute_difference_in_changes_between_members_as_percent_of_their_mean_size": null}, "DD-PBE0 against r²SCAN": {"on_each_member's_sign": {"agree": 2, "disagree": 0, "too_close_to_tell": 12}, "on_each_pair's_order": {"agree": 11, "disagree": 0, "too_close_to_tell": 80}, "mean_difference": -0.0357, "mean_absolute_difference_as_percent_of_the_mean_size": null, "mean_absolute_difference_in_changes_between_members_as_percent_of_their_mean_size": null}, "HISS against r²SCAN": {"on_each_member's_sign": {"agree": 0, "disagree": 0, "too_close_to_tell": 14}, "on_each_pair's_order": {"agree": 11, "disagree": 0, "too_close_to_tell": 80}, "mean_difference": -0.621, "mean_absolute_difference_as_percent_of_the_mean_size": null, "mean_absolute_difference_in_changes_between_members_as_percent_of_their_mean_size": null}, "HSE06, relaxed against r²SCAN": {"on_each_member's_sign": {"agree": 2, "disagree": 0, "too_close_to_tell": 10}, "on_each_pair's_order": {"agree": 10, "disagree": 0, "too_close_to_tell": 56}, "mean_difference": -0.0167, "mean_absolute_difference_as_percent_of_the_mean_size": null, "mean_absolute_difference_in_changes_between_members_as_percent_of_their_mean_size": null}}}]}